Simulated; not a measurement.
{"material": "O in Pd at 750 K", "family": "solutes at the grain boundaries of liners, plugs and other chip metals", "design": {"metal": "Pd", "solute": "O", "kelvin": 750}, "subject": "A solute's segregation to high-angle grain boundaries of a metal", "method": "The DFT code: r²SCAN with PAW at 420 eV and Gaussian smearing of 0.2 eV, extrapolated to none, with spin where the host is Co, and a starting spin on solutes that may keep one. One solute lies in a crystal of 96 to 128 atoms, or at one of three high-angle boundaries in a periodic bicrystal of 80 to 112. The learned potential PET-OMat (or PET-MAD, for Ti, and for O and F in Co, Mo and W) picks up to four sites at each, and DFT relaxes them. The boundaries' widths, the harmonic vibrations and the thermal expansion come from such a potential. White and Coghlan's isotherm combines the sites. Each energy is corrected, from DFT's stress, for the strain that the cell would release if the grain could swell or the boundary widen. The boundary's stiffness is the potential's.", "check_against_measurements": {"summary": "No usable free energy of one solute was found measured in any of these metals, so the checks are on others. On fourteen pairs in Cu, Ni, Al, Pt and Nb, the change between two solutes was 0.28 eV off, against 0.46 for predicting no change, and on ten in Fe it was 0.55 against 0.35, mostly since P and S were 1.1 and 0.7 eV too strong, with nearly every large change in the right direction. The measured values were about 0.6 of ours, so the error grows with the strength. Four pairs in hcp metals were checked, which is too few for a verdict. Ca and Y in Mg (−0.37 and −0.25 eV) were near the −0.32 and −0.27 that we derived from single boundaries' profiles (Mouhib 2024, whose own value from the peak is about −0.16, and Robson 2016). Co and Cr in Zr were too strong by 1.2 and 0.5 eV, against tracer diffusion's −0.07 and 0 (Corvalán Moya 2007), and the cause is unchecked. In an as-grown Ru film, which needn't be at equilibrium, one impurity that segregates in our calculation wasn't enriched at the boundaries (Wang and co-workers). Nothing checks the deepest site or the added volume, and the clean boundaries' energies, which the reports print, failed a check against hot metals, by threefold in W and Mo.", "properties": {"free energy of segregation to the boundaries": {"bar": "unchecked", "least_change_taken_as_resolved": "0.7 eV"}}, "failed": {"a clean boundary's energy": "an error in a change of 0.60 in the logarithm, against a bar of 0.30 and 0.50 for predicting no change"}}, "limits": "Three ordered boundaries stand for a polycrystal's. The sites fill independently, so solutes neither attract nor repel one another, beyond their own images 5 to 10 Å away. Whether the solute would dissolve or precipitate isn't tested. A site is set aside if the boundary rebuilds around it and stays so without the solute. In the small cell one grain can slide about 1 Å towards a solute. Such sites are kept, and their number is rough. A solute with no preference comes out near −0.05 eV, since the sites that are counted can make several monolayers. The boundaries in Ti, hcp Co and Au include twins or other boundaries of low energy, since some that are more general rebuild in the potential. r²SCAN in the DFT code gives hcp Co a fault of −75 mJ/m², against a measured 27 (Korner 1983), and magnetises Pd, which is held nonmagnetic here. The causes are unchecked. A solute with spin starts from one state in each cell, and no lower one is sought. In test cells of non-magnetic metals, of which only Cu's had a grain boundary, other starts lowered none by more than 0.13 eV, except Co in Au (0.7 eV). At the twist boundaries of Ti and hcp Co, the k-mesh lacks some of the cell's symmetry along its long axis, which the DFT code may warn of. The effect wasn't measured.", "values": [{"property": "volume that one dissolved atom adds", "value": 12.903, "unit": "Å³"}, {"property": "free energy of segregation to the boundaries", "value": -0.588, "unit": "eV"}, {"property": "segregation energy at the deepest site that was calculated", "value": -0.946, "unit": "eV"}], "free_energy_of_segregation_eV_by_kelvin": {"400": -0.659, "500": -0.639, "600": -0.618, "700": -0.598, "800": -0.578, "900": -0.559}, "report": "Pd is fcc here, with a = 3.908 Å and a bulk modulus of 184 GPa.\nIn the grain, O (interstitial, 4 neighbours at 1.95 Å and the next at 3.25) changes the volume by +12.90 Å³, or +86% of one Pd atom's. The learned potential PET-OMat relaxed that cell, and r²SCAN relaxed it further.\nAnother site there (in place of one Pd, 3 neighbours at 1.98 Å and the next at 3.01) is 0.49 eV higher.\nAnother site there (interstitial, 6 neighbours at 2.10 Å and the next at 3.41) is 0.54 eV higher.\nThe energy to move one O from the grain to each site, without vibrations, so that a negative one attracts it. The learned potential PET-OMat picked and first relaxed these sites, and r²SCAN in the DFT code relaxed them further wherever its forces asked for that. A site's number names a place in that clean boundary, and is the same for every solute in this metal. Its count can take in other sites that are nearly alike.\n  Σ5(210) tilt, clean 0.96 J/m² at 0 K:\n    -0.95 eV, counted as 5.9 sites/nm² (interstitial, 5 neighbours at 2.03–2.19 Å and the next at 3.19)\n    -0.79 eV, counted as 5.9 sites/nm² (interstitial, 4 neighbours at 1.98–2.01 Å and the next at 2.89)\n    -0.63 eV, counted as 5.9 sites/nm² (in place of one Pd, 1.2 Å from site 1, 4 neighbours at 2.01–2.11 Å and the next at 2.86)\n    Sites set aside, since the metal stayed rebuilt in the potential once the solute was gone: 1.\n  Σ9(221) tilt, clean 0.80 J/m² at 0 K:\n    -0.60 eV, counted as 8.7 sites/nm² (interstitial, with like sites only 2.75 Å apart, 4 neighbours at 2.02–2.14 Å and the next at 2.66)\n    -0.52 eV, counted as 4.4 sites/nm² (interstitial, with like sites only 2.75 Å apart, 5 neighbours at 2.08–2.19 Å and the next at 2.85)\n    -0.44 eV, counted as 8.7 sites/nm² (interstitial, with like sites only 2.75 Å apart, 5 neighbours at 2.07–2.15 Å and the next at 3.15)\n    -0.24 eV, counted as 8.7 sites/nm² (in place of one Pd, 1.0 Å from site 1, with like sites only 2.76 Å apart, 3 neighbours at 2.01–2.02 Å and the next at 2.68)\n  Σ5(100) twist, clean 0.73 J/m² at 0 K:\n    -0.79 eV, counted as 5.2 sites/nm² (interstitial, 4 neighbours at 1.99 Å and the next at 3.28)\n    -0.68 eV, counted as 21.0 sites/nm² (interstitial, with like sites only 2.14 Å apart, 4 neighbours at 2.01–2.02 Å and the next at 2.99)\n    -0.63 eV, counted as 7.9 sites/nm² (interstitial, with like sites only 2.69 Å apart, 4 neighbours at 1.97–2.00 Å and the next at 3.11)\n    -0.46 eV, counted as 10.5 sites/nm² (in place of one Pd, with the grains slid, 4 neighbours at 2.01–2.10 Å and the next at 2.96)\nTo the three boundaries together, at 750 K and a quarter of a monolayer, the free energy of segregation is -0.59 eV. It would be -0.72 without the vibrations and thermal expansion, which are the learned potential's, on the structures that it relaxed.", "cells": [{"cell": "clean grain", "k_mesh": [6, 6, 6], "energy_eV": -754458.8097940629, "stress_GPa": [[-0.1881, 0.0, 0.0], [0.0, -0.1881, -0.0], [0.0, -0.0, -0.1881]], "total_site_moment_bohr_magnetons": 0.0, "start_made_by": "the ideal lattice", "start_angstrom": {"symbols": ["Pd", "Pd", "Pd", "Pd", "Pd", "Pd", "Pd", "Pd", "Pd", "Pd", "Pd", "Pd", "Pd", "Pd", "Pd", "Pd", "Pd", "Pd", "Pd", "Pd", "Pd", "Pd", "Pd", "Pd", "Pd", "Pd", "Pd", "Pd", "Pd", "Pd", "Pd", "Pd", "Pd", "Pd", "Pd", "Pd", "Pd", "Pd", "Pd", "Pd", "Pd", "Pd", "Pd", "Pd", "Pd", "Pd", "Pd", "Pd", "Pd", "Pd", "Pd", "Pd", "Pd", "Pd", "Pd", "Pd", "Pd", "Pd", "Pd", "Pd", "Pd", "Pd", "Pd", "Pd", "Pd", "Pd", "Pd", "Pd", "Pd", "Pd", "Pd", "Pd", "Pd", "Pd", "Pd", "Pd", "Pd", "Pd", "Pd", "Pd", "Pd", "Pd", "Pd", "Pd", "Pd", "Pd", "Pd", "Pd", "Pd", "Pd", "Pd", "Pd", "Pd", "Pd", "Pd", "Pd", "Pd", "Pd", "Pd", "Pd", "Pd", "Pd", "Pd", "Pd", "Pd", "Pd", "Pd", "Pd"], "cell": [[11.7243, 0.0, 0.0], [0.0, 11.7243, 0.0], [0.0, 0.0, 11.7243]], "positions": [[0.0, 0.0, 0.0], [0.0, 1.95405, 1.95405], [1.95405, 0.0, 1.95405], [1.95405, 1.95405, 0.0], [0.0, 0.0, 3.9081], [0.0, 1.95405, 5.86215], [1.95405, 0.0, 5.86215], [1.95405, 1.95405, 3.9081], [0.0, 0.0, 7.8162], [0.0, 1.95405, 9.77025], [1.95405, 0.0, 9.77025], [1.95405, 1.95405, 7.8162], [0.0, 3.9081, 0.0], [0.0, 5.86215, 1.95405], [1.95405, 3.9081, 1.95405], [1.95405, 5.86215, 0.0], [0.0, 3.9081, 3.9081], [0.0, 5.86215, 5.86215], [1.95405, 3.9081, 5.86215], [1.95405, 5.86215, 3.9081], [0.0, 3.9081, 7.8162], [0.0, 5.86215, 9.77025], [1.95405, 3.9081, 9.77025], [1.95405, 5.86215, 7.8162], [0.0, 7.8162, 0.0], [0.0, 9.77025, 1.95405], [1.95405, 7.8162, 1.95405], [1.95405, 9.77025, 0.0], [0.0, 7.8162, 3.9081], [0.0, 9.77025, 5.86215], [1.95405, 7.8162, 5.86215], [1.95405, 9.77025, 3.9081], [0.0, 7.8162, 7.8162], [0.0, 9.77025, 9.77025], [1.95405, 7.8162, 9.77025], [1.95405, 9.77025, 7.8162], [3.9081, 0.0, 0.0], [3.9081, 1.95405, 1.95405], [5.86215, 0.0, 1.95405], [5.86215, 1.95405, 0.0], [3.9081, 0.0, 3.9081], [3.9081, 1.95405, 5.86215], [5.86215, 0.0, 5.86215], [5.86215, 1.95405, 3.9081], [3.9081, 0.0, 7.8162], [3.9081, 1.95405, 9.77025], [5.86215, 0.0, 9.77025], [5.86215, 1.95405, 7.8162], [3.9081, 3.9081, 0.0], [3.9081, 5.86215, 1.95405], [5.86215, 3.9081, 1.95405], [5.86215, 5.86215, 0.0], [3.9081, 3.9081, 3.9081], [3.9081, 5.86215, 5.86215], [5.86215, 3.9081, 5.86215], [5.86215, 5.86215, 3.9081], [3.9081, 3.9081, 7.8162], [3.9081, 5.86215, 9.77025], [5.86215, 3.9081, 9.77025], [5.86215, 5.86215, 7.8162], [3.9081, 7.8162, 0.0], [3.9081, 9.77025, 1.95405], [5.86215, 7.8162, 1.95405], [5.86215, 9.77025, 0.0], [3.9081, 7.8162, 3.9081], [3.9081, 9.77025, 5.86215], [5.86215, 7.8162, 5.86215], [5.86215, 9.77025, 3.9081], [3.9081, 7.8162, 7.8162], [3.9081, 9.77025, 9.77025], [5.86215, 7.8162, 9.77025], [5.86215, 9.77025, 7.8162], [7.8162, 0.0, 0.0], [7.8162, 1.95405, 1.95405], [9.77025, 0.0, 1.95405], [9.77025, 1.95405, 0.0], [7.8162, 0.0, 3.9081], [7.8162, 1.95405, 5.86215], [9.77025, 0.0, 5.86215], [9.77025, 1.95405, 3.9081], [7.8162, 0.0, 7.8162], [7.8162, 1.95405, 9.77025], [9.77025, 0.0, 9.77025], [9.77025, 1.95405, 7.8162], [7.8162, 3.9081, 0.0], [7.8162, 5.86215, 1.95405], [9.77025, 3.9081, 1.95405], [9.77025, 5.86215, 0.0], [7.8162, 3.9081, 3.9081], [7.8162, 5.86215, 5.86215], [9.77025, 3.9081, 5.86215], [9.77025, 5.86215, 3.9081], [7.8162, 3.9081, 7.8162], [7.8162, 5.86215, 9.77025], [9.77025, 3.9081, 9.77025], [9.77025, 5.86215, 7.8162], [7.8162, 7.8162, 0.0], [7.8162, 9.77025, 1.95405], [9.77025, 7.8162, 1.95405], [9.77025, 9.77025, 0.0], [7.8162, 7.8162, 3.9081], [7.8162, 9.77025, 5.86215], [9.77025, 7.8162, 5.86215], [9.77025, 9.77025, 3.9081], [7.8162, 7.8162, 7.8162], [7.8162, 9.77025, 9.77025], [9.77025, 7.8162, 9.77025], [9.77025, 9.77025, 7.8162]]}, "relaxed_by_dft_angstrom": {"symbols": ["Pd", "Pd", "Pd", "Pd", "Pd", "Pd", "Pd", "Pd", "Pd", "Pd", "Pd", "Pd", "Pd", "Pd", "Pd", "Pd", "Pd", "Pd", "Pd", "Pd", "Pd", "Pd", "Pd", "Pd", "Pd", "Pd", "Pd", "Pd", "Pd", "Pd", "Pd", "Pd", "Pd", "Pd", "Pd", "Pd", "Pd", "Pd", "Pd", "Pd", "Pd", "Pd", "Pd", "Pd", "Pd", "Pd", "Pd", "Pd", "Pd", "Pd", "Pd", "Pd", "Pd", "Pd", "Pd", "Pd", "Pd", "Pd", "Pd", "Pd", "Pd", "Pd", "Pd", "Pd", "Pd", "Pd", "Pd", "Pd", "Pd", "Pd", "Pd", "Pd", "Pd", "Pd", "Pd", "Pd", "Pd", "Pd", "Pd", "Pd", "Pd", "Pd", "Pd", "Pd", "Pd", "Pd", "Pd", "Pd", "Pd", "Pd", "Pd", "Pd", "Pd", "Pd", "Pd", "Pd", "Pd", "Pd", "Pd", "Pd", "Pd", "Pd", "Pd", "Pd", "Pd", "Pd", "Pd", "Pd"], "cell": [[11.7243, 0.0, 0.0], [0.0, 11.7243, 0.0], [0.0, 0.0, 11.7243]], "positions": [[0.0, 0.0, 0.0], [0.0, 1.95405, 1.95405], [1.95405, 0.0, 1.95405], [1.95405, 1.95405, 0.0], [0.0, 0.0, 3.9081], [0.0, 1.95405, 5.86215], [1.95405, 0.0, 5.86215], [1.95405, 1.95405, 3.9081], [0.0, 0.0, 7.8162], [0.0, 1.95405, 9.77025], [1.95405, 0.0, 9.77025], [1.95405, 1.95405, 7.8162], [0.0, 3.9081, 0.0], [0.0, 5.86215, 1.95405], [1.95405, 3.9081, 1.95405], [1.95405, 5.86215, 0.0], [0.0, 3.9081, 3.9081], [0.0, 5.86215, 5.86215], [1.95405, 3.9081, 5.86215], [1.95405, 5.86215, 3.9081], [0.0, 3.9081, 7.8162], [0.0, 5.86215, 9.77025], [1.95405, 3.9081, 9.77025], [1.95405, 5.86215, 7.8162], [0.0, 7.8162, 0.0], [0.0, 9.77025, 1.95405], [1.95405, 7.8162, 1.95405], [1.95405, 9.77025, 0.0], [0.0, 7.8162, 3.9081], [0.0, 9.77025, 5.86215], [1.95405, 7.8162, 5.86215], [1.95405, 9.77025, 3.9081], [0.0, 7.8162, 7.8162], [0.0, 9.77025, 9.77025], [1.95405, 7.8162, 9.77025], [1.95405, 9.77025, 7.8162], [3.9081, 0.0, 0.0], [3.9081, 1.95405, 1.95405], [5.86215, 0.0, 1.95405], [5.86215, 1.95405, 0.0], [3.9081, 0.0, 3.9081], [3.9081, 1.95405, 5.86215], [5.86215, 0.0, 5.86215], [5.86215, 1.95405, 3.9081], [3.9081, 0.0, 7.8162], [3.9081, 1.95405, 9.77025], [5.86215, 0.0, 9.77025], [5.86215, 1.95405, 7.8162], [3.9081, 3.9081, 0.0], [3.9081, 5.86215, 1.95405], [5.86215, 3.9081, 1.95405], [5.86215, 5.86215, 0.0], [3.9081, 3.9081, 3.9081], [3.9081, 5.86215, 5.86215], [5.86215, 3.9081, 5.86215], [5.86215, 5.86215, 3.9081], [3.9081, 3.9081, 7.8162], [3.9081, 5.86215, 9.77025], [5.86215, 3.9081, 9.77025], [5.86215, 5.86215, 7.8162], [3.9081, 7.8162, 0.0], [3.9081, 9.77025, 1.95405], [5.86215, 7.8162, 1.95405], [5.86215, 9.77025, 0.0], [3.9081, 7.8162, 3.9081], [3.9081, 9.77025, 5.86215], [5.86215, 7.8162, 5.86215], [5.86215, 9.77025, 3.9081], [3.9081, 7.8162, 7.8162], [3.9081, 9.77025, 9.77025], [5.86215, 7.8162, 9.77025], [5.86215, 9.77025, 7.8162], [7.8162, 0.0, 0.0], [7.8162, 1.95405, 1.95405], [9.77025, 0.0, 1.95405], [9.77025, 1.95405, 0.0], [7.8162, 0.0, 3.9081], [7.8162, 1.95405, 5.86215], [9.77025, 0.0, 5.86215], [9.77025, 1.95405, 3.9081], [7.8162, 0.0, 7.8162], [7.8162, 1.95405, 9.77025], [9.77025, 0.0, 9.77025], [9.77025, 1.95405, 7.8162], [7.8162, 3.9081, 0.0], [7.8162, 5.86215, 1.95405], [9.77025, 3.9081, 1.95405], [9.77025, 5.86215, 0.0], [7.8162, 3.9081, 3.9081], [7.8162, 5.86215, 5.86215], [9.77025, 3.9081, 5.86215], [9.77025, 5.86215, 3.9081], [7.8162, 3.9081, 7.8162], [7.8162, 5.86215, 9.77025], [9.77025, 3.9081, 9.77025], [9.77025, 5.86215, 7.8162], [7.8162, 7.8162, 0.0], [7.8162, 9.77025, 1.95405], [9.77025, 7.8162, 1.95405], [9.77025, 9.77025, 0.0], [7.8162, 7.8162, 3.9081], [7.8162, 9.77025, 5.86215], [9.77025, 7.8162, 5.86215], [9.77025, 9.77025, 3.9081], [7.8162, 7.8162, 7.8162], [7.8162, 9.77025, 9.77025], [9.77025, 7.8162, 9.77025], [9.77025, 9.77025, 7.8162]]}}, {"cell": "grain with one O", "site": "interstitial, 4 neighbours at 1.95 Å and the next at 3.25", "energy_from_the_grain_eV": 0.0, "k_mesh": [6, 6, 6], "energy_eV": -755024.2525902617, "stress_GPa": [[-1.6653, 0.0, 0.0], [0.0, -1.6653, -0.0], [0.0, -0.0, -1.6653]], "total_site_moment_bohr_magnetons": 0.0, "start_made_by": "relaxation in the learned potential PET-OMat", "start_angstrom": {"symbols": ["Pd", "Pd", "Pd", "Pd", "Pd", "Pd", "Pd", "Pd", "Pd", "Pd", "Pd", "Pd", "Pd", "Pd", "Pd", "Pd", "Pd", "Pd", "Pd", "Pd", "Pd", "Pd", "Pd", "Pd", "Pd", "Pd", "Pd", "Pd", "Pd", "Pd", "Pd", "Pd", "Pd", "Pd", "Pd", "Pd", "Pd", "Pd", "Pd", "Pd", "Pd", "Pd", "Pd", "Pd", "Pd", "Pd", "Pd", "Pd", "Pd", "Pd", "Pd", "Pd", "Pd", "Pd", "Pd", "Pd", "Pd", "Pd", "Pd", "Pd", "Pd", "Pd", "Pd", "Pd", "Pd", "Pd", "Pd", "Pd", "Pd", "Pd", "Pd", "Pd", "Pd", "Pd", "Pd", "Pd", "Pd", "Pd", "Pd", "Pd", "Pd", "Pd", "Pd", "Pd", "Pd", "Pd", "Pd", "Pd", "Pd", "Pd", "Pd", "Pd", "Pd", "Pd", "Pd", "Pd", "Pd", "Pd", "Pd", "Pd", "Pd", "Pd", "Pd", "Pd", "Pd", "Pd", "Pd", "Pd", "O"], "cell": [[11.7243, 0.0, 0.0], [0.0, 11.7243, 0.0], [0.0, 0.0, 11.7243]], "positions": [[-0.14236, -0.140888, -0.138256], [-0.14236, 2.1006, 2.103232], [2.099128, -0.140888, 2.103232], [2.099128, 2.1006, -0.138256], [-0.004732, -0.00326, 3.929368], [-0.001124, 1.959364, 5.869608], [1.957892, 0.000348, 5.869608], [1.9615, 1.962972, 3.929368], [-0.001124, 0.000348, 7.819668], [-0.004732, 1.962972, 9.759909], [1.9615, -0.00326, 9.759909], [1.957892, 1.959364, 7.819668], [-0.004732, 3.926735, -0.000628], [-0.001124, 5.866976, 1.961996], [1.9615, 3.926735, 1.965604], [1.957892, 5.866976, 0.00298], [-0.014757, 3.961458, 3.96409], [-0.00232, 5.876556, 5.879188], [1.959069, 3.916576, 5.873456], [1.959069, 5.870824, 3.919208], [-0.002301, 3.916576, 7.815821], [-0.002301, 5.870824, 9.770068], [1.971525, 3.961458, 9.725186], [1.959088, 5.876556, 7.810088], [-0.001124, 7.817036, 0.00298], [-0.004732, 9.757277, 1.965604], [1.957892, 7.817036, 1.961996], [1.9615, 9.757277, -0.000628], [-0.002301, 7.813188, 3.919208], [-0.002301, 9.767436, 5.873456], [1.959088, 7.807456, 5.879188], [1.971525, 9.722554, 3.96409], [-0.00232, 7.807456, 7.810088], [-0.014757, 9.722554, 9.725186], [1.959069, 7.813188, 9.770068], [1.959069, 9.767436, 7.815821], [3.925263, -0.00326, -0.000628], [3.925263, 1.962972, 1.965604], [5.865504, 0.000348, 1.961996], [5.865504, 1.959364, 0.00298], [3.959986, -0.013285, 3.96409], [3.915104, 1.960541, 5.873456], [5.875084, -0.000848, 5.879188], [5.869352, 1.960541, 3.919208], [3.915104, -0.000829, 7.815821], [3.959986, 1.972997, 9.725186], [5.869352, -0.000829, 9.770068], [5.875084, 1.96056, 7.810088], [3.959986, 3.961458, -0.010653], [3.915104, 5.870824, 1.963173], [5.869352, 3.916576, 1.963173], [5.875084, 5.876556, 0.001784], [3.911363, 3.912835, 3.915467], [3.914724, 5.864957, 5.867589], [5.863485, 3.916196, 5.867589], [5.863485, 5.864957, 3.918828], [3.922364, 3.923836, 7.80611], [3.922364, 5.880534, 9.762808], [5.879062, 3.923836, 9.762808], [5.868228, 5.8697, 7.816944], [3.915104, 7.813188, 0.001803], [3.959986, 9.722554, 1.975629], [5.875084, 7.807456, 1.963192], [5.869352, 9.767436, 0.001803], [3.922364, 7.803478, 3.926468], [3.922364, 9.760176, 5.883166], [5.868228, 7.814312, 5.872332], [5.879062, 9.760176, 3.926468], [3.914724, 7.819055, 7.821687], [3.911363, 9.771177, 9.773809], [5.863485, 7.819055, 9.770448], [5.863485, 9.767816, 7.821687], [7.815564, 0.000348, 0.00298], [7.815564, 1.959364, 1.961996], [9.755805, -0.00326, 1.965604], [9.755805, 1.962972, -0.000628], [7.811716, -0.000829, 3.919208], [7.805984, 1.96056, 5.879188], [9.765964, -0.000829, 5.873456], [9.721082, 1.972997, 3.96409], [7.805984, -0.000848, 7.810088], [7.811716, 1.960541, 9.770068], [9.721082, -0.013285, 9.725186], [9.765964, 1.960541, 7.815821], [7.811716, 3.916576, 0.001803], [7.805984, 5.876556, 1.963192], [9.721082, 3.961458, 1.975629], [9.765964, 5.870824, 0.001803], [7.802006, 3.923836, 3.926468], [7.81284, 5.8697, 5.872332], [9.758704, 3.923836, 5.883166], [9.758704, 5.880534, 3.926468], [7.817583, 3.916196, 7.821687], [7.817583, 5.864957, 9.770448], [9.769705, 3.912835, 9.773809], [9.766344, 5.864957, 7.821687], [7.805984, 7.807456, 0.001784], [7.811716, 9.767436, 1.963173], [9.765964, 7.813188, 1.963173], [9.721082, 9.722554, -0.010653], [7.817583, 7.819055, 3.918828], [7.817583, 9.767816, 5.867589], [9.766344, 7.819055, 5.867589], [9.769705, 9.771177, 3.915467], [7.81284, 7.814312, 7.816944], [7.802006, 9.760176, 9.762808], [9.758704, 7.803478, 9.762808], [9.758704, 9.760176, 7.80611], [0.978384, 0.979856, 0.982488]]}, "relaxed_by_dft_angstrom": {"symbols": ["Pd", "Pd", "Pd", "Pd", "Pd", "Pd", "Pd", "Pd", "Pd", "Pd", "Pd", "Pd", "Pd", "Pd", "Pd", "Pd", "Pd", "Pd", "Pd", "Pd", "Pd", "Pd", "Pd", "Pd", "Pd", "Pd", "Pd", "Pd", "Pd", "Pd", "Pd", "Pd", "Pd", "Pd", "Pd", "Pd", "Pd", "Pd", "Pd", "Pd", "Pd", "Pd", "Pd", "Pd", "Pd", "Pd", "Pd", "Pd", "Pd", "Pd", "Pd", "Pd", "Pd", "Pd", "Pd", "Pd", "Pd", "Pd", "Pd", "Pd", "Pd", "Pd", "Pd", "Pd", "Pd", "Pd", "Pd", "Pd", "Pd", "Pd", "Pd", "Pd", "Pd", "Pd", "Pd", "Pd", "Pd", "Pd", "Pd", "Pd", "Pd", "Pd", "Pd", "Pd", "Pd", "Pd", "Pd", "Pd", "Pd", "Pd", "Pd", "Pd", "Pd", "Pd", "Pd", "Pd", "Pd", "Pd", "Pd", "Pd", "Pd", "Pd", "Pd", "Pd", "Pd", "Pd", "Pd", "Pd", "O"], "cell": [[11.7243, 0.0, 0.0], [0.0, 11.7243, 0.0], [0.0, 0.0, 11.7243]], "positions": [[-0.147286, -0.145814, -0.143182], [-0.147286, 2.105526, 2.108158], [2.104054, -0.145814, 2.108158], [2.104054, 2.105526, -0.143182], [-0.003765, -0.002293, 3.924871], [-0.001064, 1.959304, 5.8682], [1.957832, 0.000408, 5.8682], [1.960533, 1.962005, 3.924871], [-0.001064, 0.000408, 7.821076], [-0.003765, 1.962005, 9.764405], [1.960533, -0.002293, 9.764405], [1.957832, 1.959304, 7.821076], [-0.003765, 3.922239, 0.000339], [-0.001064, 5.865568, 1.961936], [1.960533, 3.922239, 1.964637], [1.957832, 5.865568, 0.00304], [-0.022464, 3.965997, 3.968629], [-0.002976, 5.87708, 5.879712], [1.957881, 3.916057, 5.872436], [1.957881, 5.869804, 3.918689], [-0.001113, 3.916057, 7.81684], [-0.001113, 5.869804, 9.770587], [1.979232, 3.965997, 9.720647], [1.959744, 5.87708, 7.809564], [-0.001064, 7.818444, 0.00304], [-0.003765, 9.761773, 1.964637], [1.957832, 7.818444, 1.961936], [1.960533, 9.761773, 0.000339], [-0.001113, 7.814208, 3.918689], [-0.001113, 9.767955, 5.872436], [1.959744, 7.806932, 5.879712], [1.979232, 9.718015, 3.968629], [-0.002976, 7.806932, 7.809564], [-0.022464, 9.718015, 9.720647], [1.957881, 7.814208, 9.770587], [1.957881, 9.767955, 7.81684], [3.920767, -0.002293, 0.000339], [3.920767, 1.962005, 1.964637], [5.864096, 0.000408, 1.961936], [5.864096, 1.959304, 0.00304], [3.964525, -0.020992, 3.968629], [3.914585, 1.959353, 5.872436], [5.875608, -0.001504, 5.879712], [5.868332, 1.959353, 3.918689], [3.914585, 0.000359, 7.81684], [3.964525, 1.980704, 9.720647], [5.868332, 0.000359, 9.770587], [5.875608, 1.961216, 7.809564], [3.964525, 3.965997, -0.01836], [3.914585, 5.869804, 1.961985], [5.868332, 3.916057, 1.961985], [5.875608, 5.87708, 0.001128], [3.91075, 3.912222, 3.914854], [3.914513, 5.864265, 5.866897], [5.862793, 3.915985, 5.866897], [5.862793, 5.864265, 3.918617], [3.9244, 3.925872, 7.802618], [3.9244, 5.884026, 9.760772], [5.882554, 3.925872, 9.760772], [5.869399, 5.870871, 7.815773], [3.914585, 7.814208, 0.002991], [3.964525, 9.718015, 1.983336], [5.875608, 7.806932, 1.963848], [5.868332, 9.767955, 0.002991], [3.9244, 7.799986, 3.928504], [3.9244, 9.75814, 5.886658], [5.869399, 7.813141, 5.873503], [5.882554, 9.75814, 3.928504], [3.914513, 7.819747, 7.822379], [3.91075, 9.77179, 9.774422], [5.862793, 7.819747, 9.77066], [5.862793, 9.768027, 7.822379], [7.816972, 0.000408, 0.00304], [7.816972, 1.959304, 1.961936], [9.760301, -0.002293, 1.964637], [9.760301, 1.962005, 0.000339], [7.812736, 0.000359, 3.918689], [7.80546, 1.961216, 5.879712], [9.766483, 0.000359, 5.872436], [9.716543, 1.980704, 3.968629], [7.80546, -0.001504, 7.809564], [7.812736, 1.959353, 9.770587], [9.716543, -0.020992, 9.720647], [9.766483, 1.959353, 7.81684], [7.812736, 3.916057, 0.002991], [7.80546, 5.87708, 1.963848], [9.716543, 3.965997, 1.983336], [9.766483, 5.869804, 0.002991], [7.798514, 3.925872, 3.928504], [7.811669, 5.870871, 5.873503], [9.756668, 3.925872, 5.886658], [9.756668, 5.884026, 3.928504], [7.818275, 3.915985, 7.822379], [7.818275, 5.864265, 9.77066], [9.770318, 3.912222, 9.774422], [9.766555, 5.864265, 7.822379], [7.80546, 7.806932, 0.001128], [7.812736, 9.767955, 1.961985], [9.766483, 7.814208, 1.961985], [9.716543, 9.718015, -0.01836], [7.818275, 7.819747, 3.918617], [7.818275, 9.768027, 5.866897], [9.766555, 7.819747, 5.866897], [9.770318, 9.77179, 3.914854], [7.811669, 7.813141, 7.815773], [7.798514, 9.75814, 9.760772], [9.756668, 7.799986, 9.760772], [9.756668, 9.75814, 7.802618], [0.978384, 0.979856, 0.982488]]}}, {"cell": "grain with one O", "site": "in place of one Pd, 3 neighbours at 1.98 Å and the next at 3.01", "energy_from_the_grain_eV": 0.486, "k_mesh": [6, 6, 6], "energy_eV": -748038.095830081, "stress_GPa": [[-0.2652, -0.1141, -0.1141], [-0.1141, -0.2652, 0.1141], [-0.1141, 0.1141, -0.2652]], "total_site_moment_bohr_magnetons": 0.0, "start_made_by": "relaxation in the learned potential PET-OMat", "start_angstrom": {"symbols": ["O", "Pd", "Pd", "Pd", "Pd", "Pd", "Pd", "Pd", "Pd", "Pd", "Pd", "Pd", "Pd", "Pd", "Pd", "Pd", "Pd", "Pd", "Pd", "Pd", "Pd", "Pd", "Pd", "Pd", "Pd", "Pd", "Pd", "Pd", "Pd", "Pd", "Pd", "Pd", "Pd", "Pd", "Pd", "Pd", "Pd", "Pd", "Pd", "Pd", "Pd", "Pd", "Pd", "Pd", "Pd", "Pd", "Pd", "Pd", "Pd", "Pd", "Pd", "Pd", "Pd", "Pd", "Pd", "Pd", "Pd", "Pd", "Pd", "Pd", "Pd", "Pd", "Pd", "Pd", "Pd", "Pd", "Pd", "Pd", "Pd", "Pd", "Pd", "Pd", "Pd", "Pd", "Pd", "Pd", "Pd", "Pd", "Pd", "Pd", "Pd", "Pd", "Pd", "Pd", "Pd", "Pd", "Pd", "Pd", "Pd", "Pd", "Pd", "Pd", "Pd", "Pd", "Pd", "Pd", "Pd", "Pd", "Pd", "Pd", "Pd", "Pd", "Pd", "Pd", "Pd", "Pd", "Pd", "Pd"], "cell": [[11.7243, 0.0, 0.0], [0.0, 11.7243, 0.0], [0.0, 0.0, 11.7243]], "positions": [[0.703603, -0.699959, -0.696687], [0.000361, 1.923665, 1.926936], [1.940543, 0.019708, 1.974046], [1.940543, 1.970774, 0.02298], [-0.004919, 0.008563, 3.915558], [-0.009085, 1.966716, 5.86829], [1.947277, 0.013323, 5.876536], [1.942443, 1.960333, 3.913636], [-0.016557, 0.020201, 7.817255], [-0.016064, 1.970774, 9.790673], [1.977205, 0.085339, 9.754011], [1.945129, 1.988482, 7.814184], [-0.004919, 3.912287, 0.011835], [-0.009085, 5.865018, 1.969988], [1.942443, 3.910364, 1.963605], [1.947277, 5.873265, 0.016595], [-0.008631, 3.91005, 3.913322], [-0.011207, 5.870025, 5.873297], [1.946538, 3.92114, 5.865923], [1.946538, 5.862651, 3.924412], [-0.010219, 3.927372, 7.820098], [-0.009679, 5.873265, 9.783939], [1.944613, 3.919852, 9.786603], [1.945146, 5.872761, 7.827471], [-0.016557, 7.813983, 0.023473], [-0.016064, 9.787401, 1.974046], [1.945129, 7.810912, 1.991754], [1.977205, 9.750739, 0.088611], [-0.010219, 7.816826, 3.930643], [-0.009679, 9.780667, 5.876536], [1.945146, 7.824199, 5.876033], [1.944613, 9.783331, 3.923124], [-0.018236, 7.833712, 7.836983], [-0.081695, 9.750739, 9.754011], [1.949357, 7.822767, 9.781859], [1.949357, 9.778587, 7.826039], [3.913961, 0.020201, 0.023473], [3.902021, 1.963377, 1.966649], [5.862926, 0.012729, 1.969988], [5.862926, 1.966716, 0.016001], [3.911118, 0.013863, 3.930643], [3.903305, 1.968688, 5.872786], [5.857919, 0.014852, 5.873297], [5.863185, 1.964508, 3.916059], [3.894233, 0.02188, 7.836983], [3.917032, 1.988482, 9.786087], [5.854679, 0.013323, 9.783939], [5.85843, 1.968688, 7.827911], [3.911118, 3.927372, 0.017135], [3.903305, 5.869514, 1.97196], [5.863185, 3.912787, 1.96778], [5.857919, 5.870025, 0.018123], [3.903495, 3.914214, 3.917486], [3.903993, 5.870296, 5.873568], [5.86091, 3.916289, 5.870306], [5.86091, 5.867034, 3.91956], [3.904749, 3.924808, 7.826466], [3.903745, 5.872761, 9.786069], [5.865293, 3.92114, 9.784678], [5.857648, 5.870296, 7.827223], [3.894233, 7.833712, 0.025152], [3.917032, 9.782815, 1.991754], [5.85843, 7.824639, 1.97196], [5.854679, 9.780667, 0.016595], [3.904749, 7.823195, 3.92808], [3.903745, 9.782798, 5.876033], [5.857648, 7.823951, 5.873568], [5.865293, 9.781406, 3.924412], [3.903036, 7.824908, 7.82818], [3.905177, 9.778587, 9.781859], [5.855183, 7.824199, 9.786069], [5.855183, 9.782798, 7.827471], [7.815658, 0.008563, 0.011835], [7.828732, 1.951716, 1.954988], [9.80428, 0.003283, 1.926936], [9.80428, 1.923665, 0.006555], [7.817894, 0.012275, 3.913322], [7.815157, 1.964508, 5.868031], [9.761228, 0.012729, 5.86829], [9.776228, 1.951716, 3.902484], [7.800572, 0.013863, 7.820098], [7.81758, 1.960333, 9.788773], [9.75717, 0.019708, 9.790673], [9.764567, 1.963377, 7.829195], [7.817894, 3.91005, 0.015547], [7.815157, 5.864759, 1.96778], [9.776228, 3.899212, 1.954988], [9.761228, 5.865018, 0.016001], [7.819478, 3.908466, 3.911738], [7.811655, 5.867034, 5.870306], [9.763436, 3.912787, 5.868031], [9.763436, 5.864759, 3.916059], [7.81373, 3.914214, 7.82772], [7.806804, 5.862651, 9.784678], [9.767611, 3.910364, 9.788773], [9.759256, 5.869514, 7.827911], [7.800572, 7.816826, 0.017135], [7.81758, 9.785501, 1.963605], [9.764567, 7.825923, 1.966649], [9.75717, 9.787401, 0.02298], [7.81373, 7.824449, 3.917486], [7.806804, 9.781406, 5.865923], [9.759256, 7.824639, 5.872786], [9.767611, 9.785501, 3.913636], [7.803136, 7.823195, 7.826466], [7.808092, 9.783331, 9.786603], [9.739462, 7.810912, 9.786087], [9.739462, 9.782815, 7.814184]]}, "relaxed_by_dft_angstrom": {"symbols": ["O", "Pd", "Pd", "Pd", "Pd", "Pd", "Pd", "Pd", "Pd", "Pd", "Pd", "Pd", "Pd", "Pd", "Pd", "Pd", "Pd", "Pd", "Pd", "Pd", "Pd", "Pd", "Pd", "Pd", "Pd", "Pd", "Pd", "Pd", "Pd", "Pd", "Pd", "Pd", "Pd", "Pd", "Pd", "Pd", "Pd", "Pd", "Pd", "Pd", "Pd", "Pd", "Pd", "Pd", "Pd", "Pd", "Pd", "Pd", "Pd", "Pd", "Pd", "Pd", "Pd", "Pd", "Pd", "Pd", "Pd", "Pd", "Pd", "Pd", "Pd", "Pd", "Pd", "Pd", "Pd", "Pd", "Pd", "Pd", "Pd", "Pd", "Pd", "Pd", "Pd", "Pd", "Pd", "Pd", "Pd", "Pd", "Pd", "Pd", "Pd", "Pd", "Pd", "Pd", "Pd", "Pd", "Pd", "Pd", "Pd", "Pd", "Pd", "Pd", "Pd", "Pd", "Pd", "Pd", "Pd", "Pd", "Pd", "Pd", "Pd", "Pd", "Pd", "Pd", "Pd", "Pd", "Pd", "Pd"], "cell": [[11.7243, 0.0, 0.0], [0.0, 11.7243, 0.0], [0.0, 0.0, 11.7243]], "positions": [[0.684071, -0.680427, -0.677155], [0.001252, 1.922235, 1.925507], [1.942404, 0.016089, 1.969614], [1.942404, 1.966342, 0.01936], [-0.004622, 0.008266, 3.915487], [-0.010165, 1.967905, 5.869653], [1.946658, 0.013325, 5.878087], [1.93904, 1.959446, 3.911608], [-0.014559, 0.018203, 7.817907], [-0.012444, 1.966342, 9.788812], [1.974734, 0.07968, 9.756482], [1.945968, 1.989938, 7.814181], [-0.004622, 3.912216, 0.011538], [-0.010165, 5.866381, 1.971177], [1.93904, 3.908336, 1.962718], [1.946658, 5.874815, 0.016597], [-0.010976, 3.909625, 3.912897], [-0.013947, 5.869946, 5.873218], [1.945696, 3.921643, 5.86467], [1.945696, 5.861398, 3.924915], [-0.011184, 3.927612, 7.822828], [-0.009681, 5.874815, 9.784558], [1.944129, 3.920516, 9.787087], [1.944364, 5.872012, 7.826295], [-0.014559, 7.814635, 0.021475], [-0.012444, 9.78554, 1.969614], [1.945968, 7.810909, 1.99321], [1.974734, 9.75321, 0.082952], [-0.011184, 7.819556, 3.930884], [-0.009681, 9.781286, 5.878087], [1.944364, 7.823023, 5.875284], [1.944129, 9.783816, 3.923787], [-0.019615, 7.834857, 7.838128], [-0.076036, 9.75321, 9.756482], [1.953649, 7.820943, 9.777567], [1.953649, 9.774295, 7.824214], [3.913309, 0.018203, 0.021475], [3.899297, 1.962848, 1.96612], [5.861563, 0.013809, 1.971177], [5.861563, 1.967905, 0.01708], [3.908388, 0.014828, 3.930884], [3.900741, 1.968715, 5.87403], [5.857998, 0.017591, 5.873218], [5.861975, 1.965388, 3.91562], [3.893088, 0.023259, 7.838128], [3.917035, 1.989938, 9.785248], [5.853129, 0.013325, 9.784558], [5.857186, 1.968715, 7.830475], [3.908388, 3.927612, 0.0181], [3.900741, 5.870758, 1.971987], [5.861975, 3.912348, 1.96866], [5.857998, 5.869946, 0.020863], [3.901457, 3.912936, 3.916208], [3.904832, 5.8685, 5.871772], [5.8623, 3.915062, 5.868916], [5.8623, 5.865644, 3.918334], [3.904903, 3.924932, 7.826313], [3.904921, 5.872012, 9.786852], [5.866546, 3.921643, 9.78552], [5.859444, 5.8685, 7.826384], [3.893088, 7.834857, 0.026531], [3.917035, 9.781976, 1.99321], [5.857186, 7.827203, 1.971987], [5.853129, 9.781286, 0.016597], [3.904903, 7.823041, 3.928204], [3.904921, 9.78358, 5.875284], [5.859444, 7.823112, 5.871772], [5.866546, 9.782248, 3.924915], [3.907028, 7.820916, 7.824188], [3.907001, 9.774295, 9.777567], [5.855932, 7.823023, 9.786852], [5.855932, 9.78358, 7.826295], [7.815728, 0.008266, 0.011538], [7.831234, 1.949661, 1.952933], [9.805709, 0.002392, 1.925507], [9.805709, 1.922235, 0.005664], [7.818319, 0.01462, 3.912897], [7.815596, 1.965388, 5.869241], [9.760039, 0.013809, 5.869653], [9.778283, 1.949661, 3.899982], [7.800332, 0.014828, 7.822828], [7.819608, 1.959446, 9.792176], [9.761602, 0.016089, 9.788812], [9.765096, 1.962848, 7.831919], [7.818319, 3.909625, 0.017892], [7.815596, 5.865969, 1.96866], [9.778283, 3.89671, 1.952933], [9.760039, 5.866381, 0.01708], [7.822152, 3.905792, 3.909064], [7.812882, 5.865644, 5.868916], [9.762556, 3.912348, 5.869241], [9.762556, 5.865969, 3.91562], [7.815008, 3.912936, 7.829759], [7.806301, 5.861398, 9.78552], [9.768498, 3.908336, 9.792176], [9.759229, 5.870758, 7.830475], [7.800332, 7.819556, 0.0181], [7.819608, 9.788904, 1.962718], [9.765096, 7.828647, 1.96612], [9.761602, 9.78554, 0.01936], [7.815008, 7.826487, 3.916208], [7.806301, 9.782248, 5.86467], [9.759229, 7.827203, 5.87403], [9.768498, 9.788904, 3.911608], [7.803012, 7.823041, 7.826313], [7.807429, 9.783816, 9.787087], [9.738006, 7.810909, 9.785248], [9.738006, 9.781976, 7.814181]]}}, {"cell": "grain with one O", "site": "interstitial, 6 neighbours at 2.10 Å and the next at 3.41", "energy_from_the_grain_eV": 0.538, "k_mesh": [6, 6, 6], "energy_eV": -755023.7268075347, "stress_GPa": [[-1.5081, -0.0, -0.0], [-0.0, -1.5081, -0.0], [-0.0, -0.0, -1.5081]], "total_site_moment_bohr_magnetons": 0.0, "start_made_by": "relaxation in the learned potential PET-OMat", "start_angstrom": {"symbols": ["Pd", "Pd", "Pd", "Pd", "Pd", "Pd", "Pd", "Pd", "Pd", "Pd", "Pd", "Pd", "Pd", "Pd", "Pd", "Pd", "Pd", "Pd", "Pd", "Pd", "Pd", "Pd", "Pd", "Pd", "Pd", "Pd", "Pd", "Pd", "Pd", "Pd", "Pd", "Pd", "Pd", "Pd", "Pd", "Pd", "Pd", "Pd", "Pd", "Pd", "Pd", "Pd", "Pd", "Pd", "Pd", "Pd", "Pd", "Pd", "Pd", "Pd", "Pd", "Pd", "Pd", "Pd", "Pd", "Pd", "Pd", "Pd", "Pd", "Pd", "Pd", "Pd", "Pd", "Pd", "Pd", "Pd", "Pd", "Pd", "Pd", "Pd", "Pd", "Pd", "Pd", "Pd", "Pd", "Pd", "Pd", "Pd", "Pd", "Pd", "Pd", "Pd", "Pd", "Pd", "Pd", "Pd", "Pd", "Pd", "Pd", "Pd", "Pd", "Pd", "Pd", "Pd", "Pd", "Pd", "Pd", "Pd", "Pd", "Pd", "Pd", "Pd", "Pd", "Pd", "Pd", "Pd", "Pd", "Pd", "O"], "cell": [[11.7243, 0.0, 0.0], [0.0, 11.7243, 0.0], [0.0, 0.0, 11.7243]], "positions": [[-0.132179, 0.002831, 0.005463], [-0.012464, 1.970704, 1.973336], [1.955409, 0.002831, 2.093051], [1.955409, 2.090419, 0.005463], [-0.019614, 0.002831, 3.939096], [-0.007415, 1.965655, 5.867613], [1.955409, 0.002831, 5.867613], [1.955409, 1.977854, 3.939096], [-0.019614, 0.002831, 7.79613], [-0.012464, 1.970704, 9.76189], [1.955409, 0.002831, 9.642175], [1.955409, 1.977854, 7.79613], [-0.019614, 3.936464, 0.005463], [-0.007415, 5.864981, 1.968287], [1.955409, 3.936464, 1.980486], [1.955409, 5.864981, 0.005463], [-0.005593, 3.917647, 3.920279], [-0.005842, 5.864981, 5.867613], [1.955409, 3.923026, 5.867613], [1.955409, 5.864981, 3.925658], [-0.005593, 3.917647, 7.814947], [-0.007415, 5.864981, 9.766939], [1.955409, 3.936464, 9.75474], [1.955409, 5.864981, 7.809568], [-0.019614, 7.793498, 0.005463], [-0.012464, 9.759258, 1.973336], [1.955409, 7.793498, 1.980486], [1.955409, 9.639543, 0.005463], [-0.005593, 7.812315, 3.920279], [-0.007415, 9.764307, 5.867613], [1.955409, 7.806936, 5.867613], [1.955409, 9.752108, 3.939096], [-0.005593, 7.812315, 7.814947], [-0.012464, 9.759258, 9.76189], [1.955409, 7.793498, 9.75474], [1.955409, 9.752108, 7.79613], [4.042997, 0.002831, 0.005463], [3.923282, 1.970704, 1.973336], [5.889042, 0.002831, 1.980486], [5.889042, 1.977854, 0.005463], [3.930432, 0.002831, 3.939096], [3.918233, 1.965655, 5.867613], [5.875604, 0.002831, 5.867613], [5.870225, 1.963833, 3.920279], [3.930432, 0.002831, 7.79613], [3.923282, 1.970704, 9.76189], [5.889042, 0.002831, 9.75474], [5.870225, 1.963833, 7.814947], [3.930432, 3.936464, 0.005463], [3.918233, 5.864981, 1.968287], [5.870225, 3.917647, 1.966465], [5.875604, 5.864981, 0.005463], [3.91641, 3.917647, 3.920279], [3.91666, 5.864981, 5.867613], [5.868257, 3.915679, 5.867613], [5.868257, 5.864981, 3.918311], [3.91641, 3.917647, 7.814947], [3.918233, 5.864981, 9.766939], [5.870225, 3.917647, 9.768762], [5.868257, 5.864981, 7.816915], [3.930432, 7.793498, 0.005463], [3.923282, 9.759258, 1.973336], [5.870225, 7.812315, 1.966465], [5.889042, 9.752108, 0.005463], [3.91641, 7.812315, 3.920279], [3.918233, 9.764307, 5.867613], [5.868257, 7.814283, 5.867613], [5.870225, 9.76613, 3.920279], [3.91641, 7.812315, 7.814947], [3.923282, 9.759258, 9.76189], [5.870225, 7.812315, 9.768762], [5.870225, 9.76613, 7.814947], [7.817559, 0.002831, 0.005463], [7.817559, 1.965655, 1.968287], [9.746076, 0.002831, 1.980486], [9.746076, 1.977854, 0.005463], [7.817559, 0.002831, 3.925658], [7.817559, 1.964082, 5.867613], [9.759514, 0.002831, 5.867613], [9.764893, 1.963833, 3.920279], [7.817559, 0.002831, 7.809568], [7.817559, 1.965655, 9.766939], [9.746076, 0.002831, 9.75474], [9.764893, 1.963833, 7.814947], [7.817559, 3.923026, 0.005463], [7.817559, 5.864981, 1.966714], [9.764893, 3.917647, 1.966465], [9.759514, 5.864981, 0.005463], [7.817559, 3.915679, 3.918311], [7.817559, 5.864981, 5.867613], [9.766861, 3.915679, 5.867613], [9.766861, 5.864981, 3.918311], [7.817559, 3.915679, 7.816915], [7.817559, 5.864981, 9.768512], [9.764893, 3.917647, 9.768762], [9.766861, 5.864981, 7.816915], [7.817559, 7.806936, 0.005463], [7.817559, 9.764307, 1.968287], [9.764893, 7.812315, 1.966465], [9.746076, 9.752108, 0.005463], [7.817559, 7.814283, 3.918311], [7.817559, 9.76588, 5.867613], [9.766861, 7.814283, 5.867613], [9.764893, 9.76613, 3.920279], [7.817559, 7.814283, 7.816915], [7.817559, 9.764307, 9.766939], [9.764893, 7.812315, 9.768762], [9.764893, 9.76613, 7.814947], [1.955409, 0.002831, 0.005463]]}, "relaxed_by_dft_angstrom": {"symbols": ["Pd", "Pd", "Pd", "Pd", "Pd", "Pd", "Pd", "Pd", "Pd", "Pd", "Pd", "Pd", "Pd", "Pd", "Pd", "Pd", "Pd", "Pd", "Pd", "Pd", "Pd", "Pd", "Pd", "Pd", "Pd", "Pd", "Pd", "Pd", "Pd", "Pd", "Pd", "Pd", "Pd", "Pd", "Pd", "Pd", "Pd", "Pd", "Pd", "Pd", "Pd", "Pd", "Pd", "Pd", "Pd", "Pd", "Pd", "Pd", "Pd", "Pd", "Pd", "Pd", "Pd", "Pd", "Pd", "Pd", "Pd", "Pd", "Pd", "Pd", "Pd", "Pd", "Pd", "Pd", "Pd", "Pd", "Pd", "Pd", "Pd", "Pd", "Pd", "Pd", "Pd", "Pd", "Pd", "Pd", "Pd", "Pd", "Pd", "Pd", "Pd", "Pd", "Pd", "Pd", "Pd", "Pd", "Pd", "Pd", "Pd", "Pd", "Pd", "Pd", "Pd", "Pd", "Pd", "Pd", "Pd", "Pd", "Pd", "Pd", "Pd", "Pd", "Pd", "Pd", "Pd", "Pd", "Pd", "Pd", "O"], "cell": [[11.7243, 0.0, 0.0], [0.0, 11.7243, 0.0], [0.0, 0.0, 11.7243]], "positions": [[-0.139803, 0.002831, 0.005463], [-0.015707, 1.973947, 1.976579], [1.955409, 0.002831, 2.100675], [1.955409, 2.098043, 0.005463], [-0.023269, 0.002831, 3.944066], [-0.008894, 1.967134, 5.867613], [1.955409, 0.002831, 5.867613], [1.955409, 1.981509, 3.944066], [-0.023269, 0.002831, 7.791161], [-0.015707, 1.973947, 9.758647], [1.955409, 0.002831, 9.634552], [1.955409, 1.981509, 7.791161], [-0.023269, 3.941434, 0.005463], [-0.008894, 5.864981, 1.969766], [1.955409, 3.941434, 1.984141], [1.955409, 5.864981, 0.005463], [-0.007045, 3.918514, 3.921146], [-0.008793, 5.864981, 5.867613], [1.955409, 3.926413, 5.867613], [1.955409, 5.864981, 3.929045], [-0.007045, 3.918514, 7.81408], [-0.008894, 5.864981, 9.76546], [1.955409, 3.941434, 9.751085], [1.955409, 5.864981, 7.806181], [-0.023269, 7.788529, 0.005463], [-0.015707, 9.756015, 1.976579], [1.955409, 7.788529, 1.984141], [1.955409, 9.63192, 0.005463], [-0.007045, 7.811448, 3.921146], [-0.008894, 9.762828, 5.867613], [1.955409, 7.803549, 5.867613], [1.955409, 9.748453, 3.944066], [-0.007045, 7.811448, 7.81408], [-0.015707, 9.756015, 9.758647], [1.955409, 7.788529, 9.751085], [1.955409, 9.748453, 7.791161], [4.05062, 0.002831, 0.005463], [3.926525, 1.973947, 1.976579], [5.894011, 0.002831, 1.984141], [5.894011, 1.981509, 0.005463], [3.934087, 0.002831, 3.944066], [3.919712, 1.967134, 5.867613], [5.878991, 0.002831, 5.867613], [5.871092, 1.965285, 3.921146], [3.934087, 0.002831, 7.791161], [3.926525, 1.973947, 9.758647], [5.894011, 0.002831, 9.751085], [5.871092, 1.965285, 7.81408], [3.934087, 3.941434, 0.005463], [3.919712, 5.864981, 1.969766], [5.871092, 3.918514, 1.967917], [5.878991, 5.864981, 0.005463], [3.917863, 3.918514, 3.921146], [3.919611, 5.864981, 5.867613], [5.869449, 3.916871, 5.867613], [5.869449, 5.864981, 3.919503], [3.917863, 3.918514, 7.81408], [3.919712, 5.864981, 9.76546], [5.871092, 3.918514, 9.767309], [5.869449, 5.864981, 7.815723], [3.934087, 7.788529, 0.005463], [3.926525, 9.756015, 1.976579], [5.871092, 7.811448, 1.967917], [5.894011, 9.748453, 0.005463], [3.917863, 7.811448, 3.921146], [3.919712, 9.762828, 5.867613], [5.869449, 7.813091, 5.867613], [5.871092, 9.764677, 3.921146], [3.917863, 7.811448, 7.81408], [3.926525, 9.756015, 9.758647], [5.871092, 7.811448, 9.767309], [5.871092, 9.764677, 7.81408], [7.817559, 0.002831, 0.005463], [7.817559, 1.967134, 1.969766], [9.741106, 0.002831, 1.984141], [9.741106, 1.981509, 0.005463], [7.817559, 0.002831, 3.929045], [7.817559, 1.967033, 5.867613], [9.756127, 0.002831, 5.867613], [9.764026, 1.965285, 3.921146], [7.817559, 0.002831, 7.806181], [7.817559, 1.967134, 9.76546], [9.741106, 0.002831, 9.751085], [9.764026, 1.965285, 7.81408], [7.817559, 3.926413, 0.005463], [7.817559, 5.864981, 1.969665], [9.764026, 3.918514, 1.967917], [9.756127, 5.864981, 0.005463], [7.817559, 3.916871, 3.919503], [7.817559, 5.864981, 5.867613], [9.765669, 3.916871, 5.867613], [9.765669, 5.864981, 3.919503], [7.817559, 3.916871, 7.815723], [7.817559, 5.864981, 9.765561], [9.764026, 3.918514, 9.767309], [9.765669, 5.864981, 7.815723], [7.817559, 7.803549, 0.005463], [7.817559, 9.762828, 1.969766], [9.764026, 7.811448, 1.967917], [9.741106, 9.748453, 0.005463], [7.817559, 7.813091, 3.919503], [7.817559, 9.762929, 5.867613], [9.765669, 7.813091, 5.867613], [9.764026, 9.764677, 3.921146], [7.817559, 7.813091, 7.815723], [7.817559, 9.762828, 9.76546], [9.764026, 7.811448, 9.767309], [9.764026, 9.764677, 7.81408], [1.955409, 0.002831, 0.005463]]}}, {"cell": "clean Σ5(210) tilt boundary", "k_mesh": [4, 4, 2], "energy_eV": -614736.0621304845, "stress_GPa": [[2.4553, -0.009, 0.0613], [-0.009, 2.2455, 0.0176], [0.0613, 0.0176, -0.5007]], "total_site_moment_bohr_magnetons": 0.0, "start_made_by": "relaxation in the learned potential PET-OMat", "start_angstrom": {"symbols": ["Pd", "Pd", "Pd", "Pd", "Pd", "Pd", "Pd", "Pd", "Pd", "Pd", "Pd", "Pd", "Pd", "Pd", "Pd", "Pd", "Pd", "Pd", "Pd", "Pd", "Pd", "Pd", "Pd", "Pd", "Pd", "Pd", "Pd", "Pd", "Pd", "Pd", "Pd", "Pd", "Pd", "Pd", "Pd", "Pd", "Pd", "Pd", "Pd", "Pd", "Pd", "Pd", "Pd", "Pd", "Pd", "Pd", "Pd", "Pd", "Pd", "Pd", "Pd", "Pd", "Pd", "Pd", "Pd", "Pd", "Pd", "Pd", "Pd", "Pd", "Pd", "Pd", "Pd", "Pd", "Pd", "Pd", "Pd", "Pd", "Pd", "Pd", "Pd", "Pd", "Pd", "Pd", "Pd", "Pd", "Pd", "Pd", "Pd", "Pd", "Pd", "Pd", "Pd", "Pd", "Pd", "Pd", "Pd", "Pd"], "cell": [[7.8162, 0.0, 0.0], [0.0, 8.738777, 0.0], [-1.921483, 1.092347, 19.982565]], "positions": [[0.003328, 1.117722, 15.437052], [1.962753, 2.862383, 16.657819], [0.008077, 4.580934, 17.268816], [0.009167, 1.916829, 18.228467], [1.964155, 3.718393, 19.146506], [5.872721, 1.090583, 19.993841], [1.932519, 1.739813, 0.858611], [3.887507, 3.541377, 1.77665], [3.888597, 0.877273, 2.736301], [1.933921, 2.595823, 3.347298], [1.939297, 8.709873, 4.568064], [1.952086, 2.765202, 14.203869], [3.906492, 4.481781, 13.620165], [-0.002989, 1.815455, 12.638717], [1.949822, 3.610019, 11.7161], [1.949211, 0.979267, 10.899016], [-0.005713, 2.729103, 10.002558], [1.947464, 4.47894, 9.1061], [1.946852, 1.848188, 8.289016], [3.899663, 3.642751, 7.3664], [-0.009818, 0.976425, 6.384951], [1.944588, 2.693004, 5.801248], [1.957378, 5.48711, 15.437052], [3.916803, 7.231772, 16.657819], [1.962127, 8.950322, 17.268816], [1.963217, 6.286218, 18.228467], [3.918205, 8.087782, 19.146506], [0.010571, 5.459971, 19.993841], [3.886569, 6.109202, 0.858611], [5.841557, 7.910766, 1.77665], [5.842647, 5.246661, 2.736301], [3.887971, 6.965212, 3.347298], [3.893347, 4.340485, 4.568064], [3.906136, 7.134591, 14.203869], [5.860542, 8.85117, 13.620165], [1.951061, 6.184844, 12.638717], [3.903872, 7.979407, 11.7161], [3.903261, 5.348656, 10.899016], [1.948337, 7.098492, 10.002558], [3.901514, 8.848328, 9.1061], [3.900902, 6.217576, 8.289016], [5.853713, 8.01214, 7.3664], [1.944232, 5.345814, 6.384951], [3.898638, 7.062393, 5.801248], [3.911428, 1.117722, 15.437052], [5.870853, 2.862383, 16.657819], [3.916177, 4.580934, 17.268816], [3.917267, 1.916829, 18.228467], [5.872255, 3.718393, 19.146506], [1.964621, 1.090583, 19.993841], [5.840619, 1.739813, 0.858611], [-0.020593, 3.541377, 1.77665], [-0.019503, 0.877273, 2.736301], [5.842021, 2.595823, 3.347298], [5.847397, 8.709873, 4.568064], [5.860186, 2.765202, 14.203869], [-0.001608, 4.481781, 13.620165], [3.905111, 1.815455, 12.638717], [5.857922, 3.610019, 11.7161], [5.857311, 0.979267, 10.899016], [3.902387, 2.729103, 10.002558], [5.855564, 4.47894, 9.1061], [5.854952, 1.848188, 8.289016], [-0.008437, 3.642751, 7.3664], [3.898282, 0.976425, 6.384951], [5.852688, 2.693004, 5.801248], [5.865478, 5.48711, 15.437052], [0.008703, 7.231772, 16.657819], [5.870227, 8.950322, 17.268816], [5.871317, 6.286218, 18.228467], [0.010105, 8.087782, 19.146506], [3.918671, 5.459971, 19.993841], [-0.021531, 6.109202, 0.858611], [1.933457, 7.910766, 1.77665], [1.934547, 5.246661, 2.736301], [-0.020129, 6.965212, 3.347298], [-0.014753, 4.340485, 4.568064], [-0.001964, 7.134591, 14.203869], [1.952442, 8.85117, 13.620165], [5.859161, 6.184844, 12.638717], [-0.004228, 7.979407, 11.7161], [-0.004839, 5.348656, 10.899016], [5.856437, 7.098492, 10.002558], [-0.006586, 8.848328, 9.1061], [-0.007198, 6.217576, 8.289016], [1.945613, 8.01214, 7.3664], [5.852332, 5.345814, 6.384951], [-0.009462, 7.062393, 5.801248]]}, "relaxed_by_dft_angstrom": {"symbols": ["Pd", "Pd", "Pd", "Pd", "Pd", "Pd", "Pd", "Pd", "Pd", "Pd", "Pd", "Pd", "Pd", "Pd", "Pd", "Pd", "Pd", "Pd", "Pd", "Pd", "Pd", "Pd", "Pd", "Pd", "Pd", "Pd", "Pd", "Pd", "Pd", "Pd", "Pd", "Pd", "Pd", "Pd", "Pd", "Pd", "Pd", "Pd", "Pd", "Pd", "Pd", "Pd", "Pd", "Pd", "Pd", "Pd", "Pd", "Pd", "Pd", "Pd", "Pd", "Pd", "Pd", "Pd", "Pd", "Pd", "Pd", "Pd", "Pd", "Pd", "Pd", "Pd", "Pd", "Pd", "Pd", "Pd", "Pd", "Pd", "Pd", "Pd", "Pd", "Pd", "Pd", "Pd", "Pd", "Pd", "Pd", "Pd", "Pd", "Pd", "Pd", "Pd", "Pd", "Pd", "Pd", "Pd", "Pd", "Pd"], "cell": [[7.8162, 0.0, 0.0], [0.0, 8.738777, 0.0], [-1.921483, 1.092347, 19.982565]], "positions": [[0.003328, 1.117722, 15.437052], [1.962753, 2.862383, 16.657819], [0.008077, 4.580934, 17.268816], [0.009167, 1.916829, 18.228467], [1.964155, 3.718393, 19.146506], [5.872721, 1.090583, 19.993841], [1.932519, 1.739813, 0.858611], [3.887507, 3.541377, 1.77665], [3.888597, 0.877273, 2.736301], [1.933921, 2.595823, 3.347298], [1.939297, 8.709873, 4.568064], [1.952086, 2.765202, 14.203869], [3.906492, 4.481781, 13.620165], [-0.002989, 1.815455, 12.638717], [1.949822, 3.610019, 11.7161], [1.949211, 0.979267, 10.899016], [-0.005713, 2.729103, 10.002558], [1.947464, 4.47894, 9.1061], [1.946852, 1.848188, 8.289016], [3.899663, 3.642751, 7.3664], [-0.009818, 0.976425, 6.384951], [1.944588, 2.693004, 5.801248], [1.957378, 5.48711, 15.437052], [3.916803, 7.231772, 16.657819], [1.962127, 8.950322, 17.268816], [1.963217, 6.286218, 18.228467], [3.918205, 8.087782, 19.146506], [0.010571, 5.459971, 19.993841], [3.886569, 6.109202, 0.858611], [5.841557, 7.910766, 1.77665], [5.842647, 5.246661, 2.736301], [3.887971, 6.965212, 3.347298], [3.893347, 4.340485, 4.568064], [3.906136, 7.134591, 14.203869], [5.860542, 8.85117, 13.620165], [1.951061, 6.184844, 12.638717], [3.903872, 7.979407, 11.7161], [3.903261, 5.348656, 10.899016], [1.948337, 7.098492, 10.002558], [3.901514, 8.848328, 9.1061], [3.900902, 6.217576, 8.289016], [5.853713, 8.01214, 7.3664], [1.944232, 5.345814, 6.384951], [3.898638, 7.062393, 5.801248], [3.911428, 1.117722, 15.437052], [5.870853, 2.862383, 16.657819], [3.916177, 4.580934, 17.268816], [3.917267, 1.916829, 18.228467], [5.872255, 3.718393, 19.146506], [1.964621, 1.090583, 19.993841], [5.840619, 1.739813, 0.858611], [-0.020593, 3.541377, 1.77665], [-0.019503, 0.877273, 2.736301], [5.842021, 2.595823, 3.347298], [5.847397, 8.709873, 4.568064], [5.860186, 2.765202, 14.203869], [-0.001608, 4.481781, 13.620165], [3.905111, 1.815455, 12.638717], [5.857922, 3.610019, 11.7161], [5.857311, 0.979267, 10.899016], [3.902387, 2.729103, 10.002558], [5.855564, 4.47894, 9.1061], [5.854952, 1.848188, 8.289016], [-0.008437, 3.642751, 7.3664], [3.898282, 0.976425, 6.384951], [5.852688, 2.693004, 5.801248], [5.865478, 5.48711, 15.437052], [0.008703, 7.231772, 16.657819], [5.870227, 8.950322, 17.268816], [5.871317, 6.286218, 18.228467], [0.010105, 8.087782, 19.146506], [3.918671, 5.459971, 19.993841], [-0.021531, 6.109202, 0.858611], [1.933457, 7.910766, 1.77665], [1.934547, 5.246661, 2.736301], [-0.020129, 6.965212, 3.347298], [-0.014753, 4.340485, 4.568064], [-0.001964, 7.134591, 14.203869], [1.952442, 8.85117, 13.620165], [5.859161, 6.184844, 12.638717], [-0.004228, 7.979407, 11.7161], [-0.004839, 5.348656, 10.899016], [5.856437, 7.098492, 10.002558], [-0.006586, 8.848328, 9.1061], [-0.007198, 6.217576, 8.289016], [1.945613, 8.01214, 7.3664], [5.852332, 5.345814, 6.384951], [-0.009462, 7.062393, 5.801248]]}}, {"cell": "Σ5(210) tilt boundary with one O", "site": "interstitial, 5 neighbours at 2.03–2.19 Å and the next at 3.19", "energy_from_the_grain_eV": -0.946, "k_mesh": [4, 4, 2], "energy_eV": -615302.502980152, "stress_GPa": [[1.4674, 0.0961, 0.0434], [0.0961, 1.2007, -0.0239], [0.0434, -0.0239, -1.0847]], "total_site_moment_bohr_magnetons": 0.0, "start_made_by": "relaxation in the learned potential PET-OMat", "start_angstrom": {"symbols": ["Pd", "Pd", "Pd", "Pd", "Pd", "Pd", "Pd", "Pd", "Pd", "Pd", "Pd", "Pd", "Pd", "Pd", "Pd", "Pd", "Pd", "Pd", "Pd", "Pd", "Pd", "Pd", "Pd", "Pd", "Pd", "Pd", "Pd", "Pd", "Pd", "Pd", "Pd", "Pd", "Pd", "Pd", "Pd", "Pd", "Pd", "Pd", "Pd", "Pd", "Pd", "Pd", "Pd", "Pd", "Pd", "Pd", "Pd", "Pd", "Pd", "Pd", "Pd", "Pd", "Pd", "Pd", "Pd", "Pd", "Pd", "Pd", "Pd", "Pd", "Pd", "Pd", "Pd", "Pd", "Pd", "Pd", "Pd", "Pd", "Pd", "Pd", "Pd", "Pd", "Pd", "Pd", "Pd", "Pd", "Pd", "Pd", "Pd", "Pd", "Pd", "Pd", "Pd", "Pd", "Pd", "Pd", "Pd", "Pd", "O"], "cell": [[7.8162, 0.0, 0.0], [0.0, 8.738777, 0.0], [-1.921483, 1.092347, 19.982565]], "positions": [[0.023821, 1.036154, 15.441667], [2.012017, 2.801794, 16.671062], [0.072897, 4.544757, 17.290932], [0.017479, 1.875953, 18.24596], [1.976053, 3.666175, 19.166953], [5.882215, 1.043755, 20.01945], [1.93703, 1.6923, 0.875492], [3.888853, 3.491081, 1.793046], [3.892252, 0.832155, 2.752598], [1.93809, 2.548443, 3.361496], [1.94326, 8.7017, 4.576266], [1.997947, 2.780635, 14.208246], [3.894226, 4.543587, 13.577119], [0.005188, 1.857849, 12.635938], [1.959815, 3.641498, 11.712205], [1.948769, 1.014595, 10.877387], [-0.000378, 2.766647, 10.000016], [1.949109, 4.516017, 9.102475], [1.948725, 1.886838, 8.28342], [3.903043, 3.686737, 7.367982], [-0.006456, 1.02258, 6.371612], [1.948735, 2.739582, 5.806803], [2.028019, 5.514772, 15.443715], [3.887868, 7.24255, 16.685845], [1.950119, 8.921373, 17.315013], [1.976853, 6.259181, 18.269879], [3.921599, 8.036805, 19.191148], [0.018209, 5.402371, 19.992076], [3.883527, 6.059922, 0.888484], [5.847632, 7.863503, 1.8019], [5.846167, 5.200863, 2.7499], [3.891181, 6.920797, 3.365986], [3.896024, 4.336065, 4.574346], [3.879192, 7.22484, 14.193794], [5.871005, 8.869258, 13.58652], [1.963654, 6.242968, 12.613622], [3.907079, 8.012392, 11.688536], [3.906979, 5.384165, 10.879099], [1.946885, 7.135474, 9.988348], [3.907352, 8.888079, 9.093615], [3.905765, 6.255763, 8.287848], [5.85802, 8.054826, 7.366269], [1.946335, 5.390904, 6.379877], [3.902076, 7.105432, 5.811384], [3.890167, 1.072597, 15.440496], [5.795561, 2.750423, 16.705247], [3.907664, 4.562385, 17.313319], [3.923959, 1.850076, 18.272577], [5.872628, 3.677461, 19.170915], [1.964418, 1.041304, 20.028989], [5.845381, 1.690018, 0.885609], [-0.012646, 3.491955, 1.792964], [-0.015808, 0.832523, 2.754372], [5.84586, 2.553129, 3.362905], [5.850125, 8.703762, 4.575626], [5.79229, 2.743888, 14.173056], [0.064315, 4.526749, 13.603655], [3.912407, 1.835071, 12.611122], [5.859679, 3.651653, 11.706006], [5.866746, 1.016743, 10.885656], [3.905784, 2.765258, 9.990793], [5.863204, 4.516148, 9.103141], [5.860221, 1.888289, 8.285113], [-0.004446, 3.683821, 7.367438], [3.901692, 1.021807, 6.374086], [5.854327, 2.739272, 5.807914], [5.70153, 5.696824, 15.436698], [0.031088, 7.19071, 16.674771], [5.881034, 8.883641, 17.306381], [5.86923, 6.247962, 18.251889], [0.013996, 8.040529, 19.173154], [3.923502, 5.412033, 20.027498], [-0.009227, 6.057345, 0.881544], [1.932942, 7.865041, 1.802674], [1.93878, 5.198243, 2.745636], [-0.016548, 6.916514, 3.36489], [-0.010262, 4.332591, 4.573532], [0.018312, 7.173853, 14.206206], [1.939835, 8.9014, 13.57514], [5.856671, 6.23144, 12.62949], [-0.001217, 8.014058, 11.705811], [0.002019, 5.376427, 10.910366], [5.866194, 7.132485, 9.995227], [-0.00621, 8.887451, 9.094219], [-0.003823, 6.252402, 8.290369], [1.948193, 8.055392, 7.365866], [5.857391, 5.389966, 6.37982], [-0.007114, 7.106658, 5.809531], [-0.90772, 4.056144, 15.457085]]}, "relaxed_by_dft_angstrom": {"symbols": ["Pd", "Pd", "Pd", "Pd", "Pd", "Pd", "Pd", "Pd", "Pd", "Pd", "Pd", "Pd", "Pd", "Pd", "Pd", "Pd", "Pd", "Pd", "Pd", "Pd", "Pd", "Pd", "Pd", "Pd", "Pd", "Pd", "Pd", "Pd", "Pd", "Pd", "Pd", "Pd", "Pd", "Pd", "Pd", "Pd", "Pd", "Pd", "Pd", "Pd", "Pd", "Pd", "Pd", "Pd", "Pd", "Pd", "Pd", "Pd", "Pd", "Pd", "Pd", "Pd", "Pd", "Pd", "Pd", "Pd", "Pd", "Pd", "Pd", "Pd", "Pd", "Pd", "Pd", "Pd", "Pd", "Pd", "Pd", "Pd", "Pd", "Pd", "Pd", "Pd", "Pd", "Pd", "Pd", "Pd", "Pd", "Pd", "Pd", "Pd", "Pd", "Pd", "Pd", "Pd", "Pd", "Pd", "Pd", "Pd", "O"], "cell": [[7.8162, 0.0, 0.0], [0.0, 8.738777, 0.0], [-1.921483, 1.092347, 19.982565]], "positions": [[0.018825, 1.03292, 15.44371], [1.999199, 2.807854, 16.66949], [0.079906, 4.550777, 17.30394], [0.017978, 1.874166, 18.25175], [1.983627, 3.663678, 19.168616], [5.881945, 1.04379, 20.019799], [1.937334, 1.692946, 0.872761], [3.892363, 3.48765, 1.793935], [3.893817, 0.827958, 2.761412], [1.940595, 2.544028, 3.358953], [1.944313, 8.700758, 4.576295], [1.984636, 2.785003, 14.203446], [3.893729, 4.538895, 13.590741], [0.003544, 1.849984, 12.629547], [1.964168, 3.632781, 11.705715], [1.949383, 1.004848, 10.878281], [-0.000748, 2.767321, 10.002106], [1.949226, 4.523892, 9.099199], [1.949517, 1.896282, 8.28559], [3.902644, 3.694178, 7.369073], [-0.005455, 1.026941, 6.358168], [1.951279, 2.744133, 5.809433], [2.026475, 5.521, 15.445494], [3.877077, 7.253272, 16.683466], [1.945062, 8.925553, 17.313948], [1.983651, 6.2591, 18.277064], [3.922505, 8.038494, 19.190182], [0.019297, 5.400861, 19.998037], [3.885548, 6.057191, 0.890405], [5.848236, 7.86085, 1.805382], [5.849074, 5.196914, 2.763124], [3.888671, 6.915029, 3.366818], [3.897618, 4.335886, 4.573574], [3.86636, 7.231433, 14.191369], [5.868581, 8.858099, 13.591494], [1.967854, 6.235634, 12.60693], [3.90691, 8.005867, 11.684573], [3.906908, 5.375253, 10.877167], [1.946662, 7.134474, 9.987004], [3.906649, 8.897192, 9.089343], [3.907144, 6.265157, 8.288554], [5.860563, 8.062259, 7.370039], [1.947539, 5.395983, 6.367713], [3.904378, 7.112477, 5.81596], [3.891877, 1.083087, 15.440013], [5.805495, 2.745335, 16.700922], [3.908421, 4.560593, 17.303876], [3.92427, 1.847511, 18.265196], [5.867017, 3.678533, 19.169435], [1.966548, 1.038359, 20.032471], [5.847137, 1.686366, 0.885161], [-0.013168, 3.488487, 1.795072], [-0.012727, 0.827395, 2.763288], [5.846371, 2.546097, 3.363509], [5.853041, 8.699385, 4.575067], [5.79988, 2.73674, 14.166923], [0.069519, 4.526827, 13.598033], [3.91084, 1.824311, 12.615496], [5.852263, 3.646114, 11.699867], [5.866, 1.008606, 10.888521], [3.9051, 2.762946, 9.991518], [5.862626, 4.523518, 9.096802], [5.862521, 1.896467, 8.287231], [-0.002266, 3.691066, 7.370005], [3.90496, 1.025799, 6.36202], [5.856842, 2.745523, 5.812679], [5.688448, 5.70458, 15.43643], [0.029495, 7.18928, 16.674988], [5.878734, 8.87677, 17.3083], [5.861703, 6.245708, 18.252948], [0.013891, 8.033514, 19.173111], [3.923905, 5.410884, 20.033309], [-0.010651, 6.055884, 0.882096], [1.935521, 7.865018, 1.800484], [1.939983, 5.192456, 2.749049], [-0.01061, 6.910776, 3.362272], [-0.006991, 4.330087, 4.573211], [0.016448, 7.16962, 14.202252], [1.932256, 8.902533, 13.583084], [5.848359, 6.223148, 12.629356], [-0.00219, 8.000797, 11.702302], [0.000253, 5.367577, 10.909941], [5.866111, 7.132205, 9.994915], [-0.00495, 8.896797, 9.091986], [-0.003918, 6.259332, 8.293316], [1.947198, 8.063963, 7.366634], [5.85875, 5.394276, 6.365788], [-0.006498, 7.111253, 5.8117], [-0.896051, 4.092292, 15.463948]]}}, {"cell": "Σ5(210) tilt boundary with one O", "site": "interstitial, 4 neighbours at 1.98–2.01 Å and the next at 2.89", "energy_from_the_grain_eV": -0.793, "k_mesh": [4, 4, 2], "energy_eV": -615302.3215001626, "stress_GPa": [[1.0519, -0.0116, -0.2608], [-0.0116, 0.8397, -0.0684], [-0.2608, -0.0684, -1.764]], "total_site_moment_bohr_magnetons": 0.0, "start_made_by": "relaxation in the learned potential PET-OMat", "start_angstrom": {"symbols": ["Pd", "Pd", "Pd", "Pd", "Pd", "Pd", "Pd", "Pd", "Pd", "Pd", "Pd", "Pd", "Pd", "Pd", "Pd", "Pd", "Pd", "Pd", "Pd", "Pd", "Pd", "Pd", "Pd", "Pd", "Pd", "Pd", "Pd", "Pd", "Pd", "Pd", "Pd", "Pd", "Pd", "Pd", "Pd", "Pd", "Pd", "Pd", "Pd", "Pd", "Pd", "Pd", "Pd", "Pd", "Pd", "Pd", "Pd", "Pd", "Pd", "Pd", "Pd", "Pd", "Pd", "Pd", "Pd", "Pd", "Pd", "Pd", "Pd", "Pd", "Pd", "Pd", "Pd", "Pd", "Pd", "Pd", "Pd", "Pd", "Pd", "Pd", "Pd", "Pd", "Pd", "Pd", "Pd", "Pd", "Pd", "Pd", "Pd", "Pd", "Pd", "Pd", "Pd", "Pd", "Pd", "Pd", "Pd", "Pd", "O"], "cell": [[7.8162, 0.0, 0.0], [0.0, 8.738777, 0.0], [-1.921483, 1.092347, 19.982565]], "positions": [[0.012185, 1.212809, 15.441824], [2.107294, 2.854147, 16.654443], [0.1709, 4.478959, 17.322579], [0.070813, 1.910456, 18.249743], [2.020124, 3.713178, 19.185089], [5.926919, 1.103374, 20.028228], [1.971984, 1.75655, 0.883956], [3.916436, 3.557905, 1.816492], [3.918019, 0.904848, 2.772251], [1.964299, 2.617608, 3.369555], [1.939865, 8.724567, 4.587346], [1.917888, 2.759604, 14.199118], [3.835634, 4.446544, 13.492786], [-0.037298, 1.792422, 12.630061], [1.899336, 3.58122, 11.691754], [1.907185, 0.956581, 10.890635], [-0.04979, 2.70896, 9.99462], [1.908607, 4.465625, 9.094175], [1.91373, 1.840457, 8.29337], [3.870348, 3.639022, 7.372819], [-0.033982, 0.980733, 6.39099], [1.917749, 2.695279, 5.817362], [2.023826, 5.44829, 15.417066], [3.903556, 7.25947, 16.666689], [2.070491, 9.039254, 17.345041], [2.009053, 6.308152, 18.286289], [3.943746, 8.119053, 19.200458], [0.061362, 5.477408, 20.036072], [3.918799, 6.128605, 0.90539], [5.88044, 7.935442, 1.816275], [5.871108, 5.274291, 2.782716], [3.918887, 6.994294, 3.371225], [3.893543, 4.351387, 4.58868], [3.841778, 7.140293, 14.183835], [5.843143, 8.816647, 13.610401], [1.906283, 6.172611, 12.601563], [3.856369, 7.959712, 11.695051], [3.854816, 5.334724, 10.854422], [1.907857, 7.087409, 9.98155], [3.86547, 8.838545, 9.099681], [3.866727, 6.210892, 8.279027], [5.823674, 8.013447, 7.366173], [1.920666, 5.348401, 6.386196], [3.871828, 7.068734, 5.813572], [3.935933, 1.083451, 15.43451], [5.908792, 2.859931, 16.668831], [3.951506, 4.615711, 17.350611], [4.000106, 1.951193, 18.292259], [5.931162, 3.745536, 19.173494], [2.009723, 1.111674, 20.052408], [5.894304, 1.758066, 0.89789], [0.020179, 3.563906, 1.80611], [0.013372, 0.905154, 2.766699], [5.878459, 2.621681, 3.369004], [5.851033, 8.727292, 4.586939], [5.801187, 2.708026, 14.185336], [-0.042412, 4.448183, 13.566024], [3.853022, 1.765884, 12.630548], [5.817659, 3.586508, 11.699367], [5.816757, 0.957739, 10.896173], [3.864518, 2.710159, 10.002739], [5.819873, 4.467442, 9.098621], [5.817804, 1.839113, 8.293222], [-0.039373, 3.639581, 7.369612], [3.873766, 0.980804, 6.389276], [5.824414, 2.695042, 5.816419], [5.590458, 5.286821, 15.217837], [0.257034, 7.463106, 16.603856], [5.904486, 8.974348, 17.303843], [5.843168, 6.373016, 18.346036], [0.062787, 8.102107, 19.183984], [3.943987, 5.474546, 20.069347], [0.013886, 6.128238, 0.905622], [1.964538, 7.933594, 1.81173], [1.960546, 5.27385, 2.778562], [0.012993, 6.999485, 3.378485], [-0.011966, 4.351102, 4.587676], [-0.037492, 7.084619, 14.162955], [1.890208, 8.838884, 13.634456], [5.804256, 6.183198, 12.583962], [-0.042819, 7.962671, 11.694113], [-0.0454, 5.331951, 10.875664], [5.818848, 7.089517, 9.981713], [-0.042302, 8.839124, 9.098507], [-0.042162, 6.208838, 8.28668], [1.916768, 8.013607, 7.366054], [5.826843, 5.347906, 6.386158], [-0.03718, 7.064552, 5.822087], [-1.008238, 5.922583, 16.652623]]}, "relaxed_by_dft_angstrom": {"symbols": ["Pd", "Pd", "Pd", "Pd", "Pd", "Pd", "Pd", "Pd", "Pd", "Pd", "Pd", "Pd", "Pd", "Pd", "Pd", "Pd", "Pd", "Pd", "Pd", "Pd", "Pd", "Pd", "Pd", "Pd", "Pd", "Pd", "Pd", "Pd", "Pd", "Pd", "Pd", "Pd", "Pd", "Pd", "Pd", "Pd", "Pd", "Pd", "Pd", "Pd", "Pd", "Pd", "Pd", "Pd", "Pd", "Pd", "Pd", "Pd", "Pd", "Pd", "Pd", "Pd", "Pd", "Pd", "Pd", "Pd", "Pd", "Pd", "Pd", "Pd", "Pd", "Pd", "Pd", "Pd", "Pd", "Pd", "Pd", "Pd", "Pd", "Pd", "Pd", "Pd", "Pd", "Pd", "Pd", "Pd", "Pd", "Pd", "Pd", "Pd", "Pd", "Pd", "Pd", "Pd", "Pd", "Pd", "Pd", "Pd", "O"], "cell": [[7.8162, 0.0, 0.0], [0.0, 8.738777, 0.0], [-1.921483, 1.092347, 19.982565]], "positions": [[0.015299, 1.225299, 15.44446], [2.113779, 2.862985, 16.655273], [0.180802, 4.487239, 17.310833], [0.080031, 1.91045, 18.253331], [2.024569, 3.711499, 19.188309], [5.92751, 1.1024, 20.028065], [1.971798, 1.759308, 0.883928], [3.916723, 3.556328, 1.821826], [3.917183, 0.900152, 2.778066], [1.960347, 2.611672, 3.369306], [1.941396, 8.722794, 4.587167], [1.921483, 2.751651, 14.197486], [3.831727, 4.441146, 13.497089], [-0.040454, 1.785176, 12.630163], [1.896803, 3.570982, 11.690009], [1.905073, 0.945587, 10.894401], [-0.051962, 2.70586, 9.994871], [1.909368, 4.472843, 9.090873], [1.913523, 1.847752, 8.296053], [3.871774, 3.64654, 7.37481], [-0.033099, 0.983159, 6.379322], [1.921566, 2.696766, 5.822218], [2.011025, 5.451509, 15.418997], [3.906909, 7.259357, 16.654419], [2.079451, 9.049514, 17.337653], [2.01146, 6.309889, 18.283619], [3.940374, 8.121217, 19.194279], [0.063097, 5.480325, 20.037755], [3.918271, 6.126367, 0.905091], [5.879419, 7.930737, 1.814945], [5.868746, 5.268868, 2.796554], [3.914305, 6.989539, 3.371389], [3.89638, 4.35018, 4.591259], [3.835954, 7.138162, 14.166258], [5.840148, 8.810968, 13.611403], [1.898957, 6.162067, 12.599769], [3.852666, 7.950294, 11.683426], [3.850588, 5.323137, 10.853331], [1.90469, 7.086098, 9.980638], [3.864873, 8.847032, 9.094848], [3.867549, 6.219888, 8.281928], [5.825826, 8.019301, 7.36794], [1.923758, 5.350459, 6.374901], [3.875163, 7.070323, 5.818723], [3.937363, 1.080781, 15.437975], [5.930748, 2.885097, 16.670597], [3.958706, 4.624015, 17.353594], [4.008565, 1.963411, 18.290068], [5.932707, 3.753295, 19.177715], [2.0116, 1.109426, 20.051641], [5.893437, 1.755834, 0.897694], [0.019759, 3.564425, 1.807193], [0.012778, 0.899114, 2.776508], [5.878695, 2.613688, 3.368382], [5.852306, 8.722459, 4.585367], [5.792669, 2.697992, 14.187048], [-0.047227, 4.438214, 13.582501], [3.849359, 1.757012, 12.629788], [5.815363, 3.576336, 11.699151], [5.815001, 0.947368, 10.896944], [3.862863, 2.707965, 10.003466], [5.819192, 4.474949, 9.097221], [5.8184, 1.846063, 8.295129], [-0.036689, 3.645866, 7.373749], [3.879294, 0.983722, 6.377325], [5.828175, 2.701911, 5.820982], [5.584449, 5.295745, 15.201331], [0.254021, 7.483578, 16.607614], [5.902956, 8.981199, 17.301565], [5.838998, 6.376753, 18.343836], [0.0649, 8.101343, 19.18726], [3.940114, 5.477933, 20.081188], [0.008546, 6.128304, 0.907557], [1.964222, 7.932377, 1.809394], [1.95943, 5.2679, 2.788799], [0.01223, 6.99297, 3.374834], [-0.0113, 4.3489, 4.590755], [-0.047984, 7.076263, 14.170116], [1.881053, 8.829274, 13.645758], [5.800239, 6.174501, 12.575669], [-0.045116, 7.95222, 11.69281], [-0.045507, 5.318441, 10.878411], [5.820732, 7.086718, 9.982582], [-0.04214, 8.846372, 9.096321], [-0.040916, 6.216526, 8.288952], [1.9188, 8.021437, 7.366663], [5.831105, 5.352022, 6.378742], [-0.031806, 7.067525, 5.824635], [-1.00824, 5.927585, 16.642797]]}}, {"cell": "Σ5(210) tilt boundary with one O", "site": "in place of one Pd, 1.2 Å from site 1, 4 neighbours at 2.01–2.11 Å and the next at 2.86", "energy_from_the_grain_eV": -0.632, "k_mesh": [4, 4, 2], "energy_eV": -608316.4511616895, "stress_GPa": [[3.0261, -0.0042, 0.0599], [-0.0042, 2.6389, 0.0123], [0.0599, 0.0123, 0.3356]], "total_site_moment_bohr_magnetons": 0.0, "start_made_by": "relaxation in the learned potential PET-OMat", "start_angstrom": {"symbols": ["Pd", "Pd", "Pd", "Pd", "Pd", "Pd", "Pd", "Pd", "Pd", "Pd", "Pd", "Pd", "Pd", "Pd", "Pd", "Pd", "Pd", "Pd", "Pd", "Pd", "Pd", "Pd", "Pd", "Pd", "Pd", "Pd", "Pd", "Pd", "Pd", "Pd", "Pd", "Pd", "Pd", "Pd", "Pd", "Pd", "Pd", "Pd", "Pd", "Pd", "Pd", "Pd", "Pd", "O", "Pd", "Pd", "Pd", "Pd", "Pd", "Pd", "Pd", "Pd", "Pd", "Pd", "Pd", "Pd", "Pd", "Pd", "Pd", "Pd", "Pd", "Pd", "Pd", "Pd", "Pd", "Pd", "Pd", "Pd", "Pd", "Pd", "Pd", "Pd", "Pd", "Pd", "Pd", "Pd", "Pd", "Pd", "Pd", "Pd", "Pd", "Pd", "Pd", "Pd", "Pd", "Pd", "Pd", "Pd"], "cell": [[7.8162, 0.0, 0.0], [0.0, 8.738777, 0.0], [-1.921483, 1.092347, 19.982565]], "positions": [[0.001006, 1.13324, 15.439548], [1.964051, 2.858863, 16.651331], [0.009551, 4.581918, 17.284469], [0.012847, 1.902499, 18.229241], [1.965893, 3.703041, 19.136613], [5.875044, 1.063636, 20.009642], [1.936087, 1.710129, 0.854312], [3.889066, 3.489743, 1.746102], [3.890905, 0.86619, 2.805136], [1.892213, 2.575036, 3.336398], [1.863925, 8.782271, 4.599274], [1.948667, 2.807179, 14.196739], [3.904034, 4.525923, 13.612822], [-0.005336, 1.854178, 12.635062], [1.940676, 3.651466, 11.708087], [1.945092, 1.013851, 10.900896], [-0.007172, 2.771158, 9.979287], [1.953424, 4.517603, 9.089393], [1.938419, 1.86077, 8.286876], [3.898227, 3.58867, 7.40076], [-0.011294, 0.987787, 6.444802], [1.906379, 2.715935, 5.809406], [1.957274, 5.511199, 15.456154], [3.917009, 7.233647, 16.691935], [1.963364, 8.948531, 17.279427], [1.964676, 6.29447, 18.278352], [3.900184, 8.084298, 19.2007], [0.02118, 5.458995, 20.017366], [3.889306, 6.122152, 0.993902], [5.777433, 7.891397, 1.863047], [5.812738, 5.256517, 2.757357], [3.890467, 7.071015, 3.785175], [3.891089, 4.106433, 4.445828], [3.905319, 7.172349, 14.226991], [5.859621, 8.889816, 13.620424], [1.949441, 6.226477, 12.640769], [3.902808, 8.014445, 11.723761], [3.902706, 5.382607, 10.894056], [1.960994, 7.138973, 9.986213], [3.899935, 8.892205, 9.090744], [3.898924, 6.277698, 8.262948], [5.788989, 8.030394, 7.31519], [2.077029, 5.434502, 6.368058], [3.897138, 5.888921, 5.392268], [3.913653, 1.133861, 15.439781], [5.871778, 2.858251, 16.661087], [3.916948, 4.581995, 17.284615], [3.916215, 1.902641, 18.229463], [5.874343, 3.705059, 19.153139], [1.967067, 1.084306, 20.019191], [5.841326, 1.710232, 0.854277], [-0.018427, 3.551771, 1.769909], [-0.018366, 0.846653, 2.67841], [5.887979, 2.575367, 3.336002], [5.921659, 8.780383, 4.600125], [5.859483, 2.809599, 14.203157], [-0.002136, 4.528004, 13.614147], [3.90489, 1.855648, 12.64005], [5.864867, 3.650777, 11.710292], [5.85958, 1.013325, 10.899947], [3.901832, 2.757228, 10.016026], [5.847082, 4.518359, 9.088601], [5.861036, 1.861001, 8.286799], [-0.010477, 3.762215, 7.325454], [3.89543, 0.941458, 6.286038], [5.884171, 2.71458, 5.808651], [5.865477, 5.506802, 15.452609], [0.010837, 7.23384, 16.692069], [5.87143, 8.945842, 17.293693], [5.872632, 6.290227, 18.267611], [0.03264, 8.084304, 19.201307], [3.912413, 5.45879, 20.017808], [-0.01939, 6.119708, 0.898024], [2.002437, 7.891585, 1.863529], [1.966973, 5.256493, 2.756063], [-0.017703, 6.967982, 3.368289], [-0.014898, 4.40623, 4.577509], [-0.004167, 7.173758, 14.226194], [1.951128, 8.888931, 13.621667], [5.858371, 6.226416, 12.640161], [-0.004799, 8.008496, 11.719123], [-0.006368, 5.393395, 10.880381], [5.841954, 7.139243, 9.985724], [-0.007588, 8.867033, 9.110647], [-0.008092, 6.269056, 8.274709], [2.006554, 8.029661, 7.315021], [5.715203, 5.435099, 6.364159], [-0.011563, 7.069149, 5.820324]]}, "relaxed_by_dft_angstrom": {"symbols": ["Pd", "Pd", "Pd", "Pd", "Pd", "Pd", "Pd", "Pd", "Pd", "Pd", "Pd", "Pd", "Pd", "Pd", "Pd", "Pd", "Pd", "Pd", "Pd", "Pd", "Pd", "Pd", "Pd", "Pd", "Pd", "Pd", "Pd", "Pd", "Pd", "Pd", "Pd", "Pd", "Pd", "Pd", "Pd", "Pd", "Pd", "Pd", "Pd", "Pd", "Pd", "Pd", "Pd", "O", "Pd", "Pd", "Pd", "Pd", "Pd", "Pd", "Pd", "Pd", "Pd", "Pd", "Pd", "Pd", "Pd", "Pd", "Pd", "Pd", "Pd", "Pd", "Pd", "Pd", "Pd", "Pd", "Pd", "Pd", "Pd", "Pd", "Pd", "Pd", "Pd", "Pd", "Pd", "Pd", "Pd", "Pd", "Pd", "Pd", "Pd", "Pd", "Pd", "Pd", "Pd", "Pd", "Pd", "Pd"], "cell": [[7.8162, 0.0, 0.0], [0.0, 8.738777, 0.0], [-1.921483, 1.092347, 19.982565]], "positions": [[0.000491, 1.129725, 15.440711], [1.963596, 2.864207, 16.654407], [0.007993, 4.582078, 17.274856], [0.015001, 1.904197, 18.228007], [1.964921, 3.703857, 19.137873], [5.87403, 1.065731, 20.001786], [1.937024, 1.710255, 0.858263], [3.889127, 3.48822, 1.747743], [3.889759, 0.865506, 2.813678], [1.888056, 2.580343, 3.337502], [1.859954, 8.777626, 4.596599], [1.947936, 2.80417, 14.197171], [3.904132, 4.521168, 13.623992], [-0.005826, 1.845928, 12.636913], [1.940717, 3.644073, 11.711236], [1.945487, 1.006889, 10.905363], [-0.007257, 2.773093, 9.982207], [1.953935, 4.523389, 9.097566], [1.943422, 1.866323, 8.289255], [3.899282, 3.594323, 7.402952], [-0.010484, 0.992182, 6.44876], [1.910475, 2.71679, 5.812209], [1.956707, 5.510808, 15.453002], [3.914412, 7.233762, 16.68891], [1.962531, 8.948421, 17.273269], [1.964298, 6.289145, 18.275535], [3.895799, 8.083445, 19.194897], [0.019435, 5.457395, 20.014684], [3.888657, 6.122447, 0.993035], [5.775251, 7.889321, 1.854166], [5.814273, 5.258588, 2.751763], [3.89176, 7.078481, 3.81037], [3.894002, 4.122408, 4.441146], [3.905665, 7.16778, 14.219835], [5.856676, 8.887325, 13.631834], [1.947931, 6.223464, 12.636376], [3.902023, 8.011937, 11.721418], [3.902, 5.37795, 10.901985], [1.962946, 7.141172, 9.980677], [3.900278, 8.89755, 9.082616], [3.900212, 6.28104, 8.262893], [5.79137, 8.032959, 7.311665], [2.073636, 5.426877, 6.379039], [3.895333, 5.894144, 5.430278], [3.912387, 1.133602, 15.442227], [5.871978, 2.856741, 16.664159], [3.917826, 4.582297, 17.274661], [3.913438, 1.904609, 18.228408], [5.873894, 3.704484, 19.150416], [1.966048, 1.087241, 20.017705], [5.839028, 1.710362, 0.857446], [-0.019125, 3.553961, 1.766435], [-0.017651, 0.84559, 2.666661], [5.891458, 2.578264, 3.336346], [5.927793, 8.776301, 4.597243], [5.860271, 2.807167, 14.203517], [-0.002593, 4.524656, 13.623318], [3.90456, 1.850791, 12.641476], [5.86398, 3.643587, 11.713049], [5.858207, 1.00675, 10.904408], [3.90157, 2.756971, 10.019457], [5.847044, 4.523477, 9.097424], [5.856599, 1.866548, 8.288602], [-0.009573, 3.757911, 7.335813], [3.897604, 0.938364, 6.262712], [5.885603, 2.716765, 5.810905], [5.865041, 5.506516, 15.450643], [0.01338, 7.232563, 16.687378], [5.871356, 8.941891, 17.291629], [5.872747, 6.286272, 18.262751], [0.035375, 8.083269, 19.195125], [3.912674, 5.457042, 20.013809], [-0.020157, 6.122199, 0.888466], [2.003347, 7.888712, 1.854444], [1.966577, 5.259248, 2.752142], [-0.018662, 6.975742, 3.360574], [-0.014238, 4.417014, 4.576823], [-0.005215, 7.173118, 14.216244], [1.953149, 8.886358, 13.633645], [5.859214, 6.222634, 12.635388], [-0.005416, 8.001956, 11.712066], [-0.006306, 5.387788, 10.880701], [5.839268, 7.141151, 9.981035], [-0.007533, 8.879669, 9.111844], [-0.008013, 6.277614, 8.278382], [2.006615, 8.033244, 7.310988], [5.721929, 5.42634, 6.376867], [-0.009702, 7.069608, 5.816874]]}}, {"cell": "clean Σ9(221) tilt boundary", "k_mesh": [4, 4, 2], "energy_eV": -670623.1949823946, "stress_GPa": [[1.4037, -0.0, 0.0], [-0.0, 0.1951, 0.0384], [0.0, 0.0384, -0.5038]], "total_site_moment_bohr_magnetons": 0.0, "start_made_by": "relaxation in the learned potential PET-OMat", "start_angstrom": {"symbols": ["Pd", "Pd", "Pd", "Pd", "Pd", "Pd", "Pd", "Pd", "Pd", "Pd", "Pd", "Pd", "Pd", "Pd", "Pd", "Pd", "Pd", "Pd", "Pd", "Pd", "Pd", "Pd", "Pd", "Pd", "Pd", "Pd", "Pd", "Pd", "Pd", "Pd", "Pd", "Pd", "Pd", "Pd", "Pd", "Pd", "Pd", "Pd", "Pd", "Pd", "Pd", "Pd", "Pd", "Pd", "Pd", "Pd", "Pd", "Pd", "Pd", "Pd", "Pd", "Pd", "Pd", "Pd", "Pd", "Pd", "Pd", "Pd", "Pd", "Pd", "Pd", "Pd", "Pd", "Pd", "Pd", "Pd", "Pd", "Pd", "Pd", "Pd", "Pd", "Pd", "Pd", "Pd", "Pd", "Pd", "Pd", "Pd", "Pd", "Pd", "Pd", "Pd", "Pd", "Pd", "Pd", "Pd", "Pd", "Pd", "Pd", "Pd", "Pd", "Pd", "Pd", "Pd", "Pd", "Pd"], "cell": [[8.290332, -0.0, -0.0], [0.0, 8.290332, -0.0], [-0.0, -0.829033, 21.45435]], "positions": [[0.69527, 4.89909, 16.166344], [2.076992, 0.810396, 17.327598], [0.69527, 3.049759, 17.936848], [2.076992, 5.432188, 18.452861], [0.69527, -0.615009, 19.150473], [2.076992, 1.679706, 19.903802], [0.69527, 4.024888, 20.475578], [2.076992, 6.334565, 21.094363], [0.69527, 1.134048, 0.386601], [2.076992, 3.443725, 1.005386], [0.69527, 5.788907, 1.577162], [2.076992, 8.083622, 2.330491], [0.69527, 2.036425, 3.028103], [2.076992, 4.418855, 3.544117], [0.69527, 6.658217, 4.153366], [2.076992, 2.569524, 5.31462], [2.076992, 7.167087, 15.620691], [0.69527, 1.235042, 15.027738], [2.076992, 3.478372, 14.340976], [0.69527, 5.801239, 13.632337], [2.076992, -0.168265, 13.031997], [0.69527, 2.124905, 12.386437], [2.076992, 4.421318, 11.703993], [0.69527, 6.730437, 11.05559], [2.076992, 0.738176, 10.425375], [0.69527, 3.047296, 9.776971], [2.076992, 5.343708, 9.094527], [0.69527, 7.636878, 8.448967], [2.076992, 1.667375, 7.848627], [0.69527, 3.990242, 7.139988], [2.076992, 6.233572, 6.453226], [0.69527, 0.301526, 5.860273], [3.458714, 4.89909, 16.166344], [4.840436, 0.810396, 17.327598], [3.458714, 3.049759, 17.936848], [4.840436, 5.432188, 18.452861], [3.458714, -0.615009, 19.150473], [4.840436, 1.679706, 19.903802], [3.458714, 4.024888, 20.475578], [4.840436, 6.334565, 21.094363], [3.458714, 1.134048, 0.386601], [4.840436, 3.443725, 1.005386], [3.458714, 5.788907, 1.577162], [4.840436, 8.083622, 2.330491], [3.458714, 2.036425, 3.028103], [4.840436, 4.418855, 3.544117], [3.458714, 6.658217, 4.153366], [4.840436, 2.569524, 5.31462], [4.840436, 7.167087, 15.620691], [3.458714, 1.235042, 15.027738], [4.840436, 3.478372, 14.340976], [3.458714, 5.801239, 13.632337], [4.840436, -0.168265, 13.031997], [3.458714, 2.124905, 12.386437], [4.840436, 4.421318, 11.703993], [3.458714, 6.730437, 11.05559], [4.840436, 0.738176, 10.425375], [3.458714, 3.047296, 9.776971], [4.840436, 5.343708, 9.094527], [3.458714, 7.636878, 8.448967], [4.840436, 1.667375, 7.848627], [3.458714, 3.990242, 7.139988], [4.840436, 6.233572, 6.453226], [3.458714, 0.301526, 5.860273], [6.222158, 4.89909, 16.166344], [7.60388, 0.810396, 17.327598], [6.222158, 3.049759, 17.936848], [7.60388, 5.432188, 18.452861], [6.222158, -0.615009, 19.150473], [7.60388, 1.679706, 19.903802], [6.222158, 4.024888, 20.475578], [7.60388, 6.334565, 21.094363], [6.222158, 1.134048, 0.386601], [7.60388, 3.443725, 1.005386], [6.222158, 5.788907, 1.577162], [7.60388, 8.083622, 2.330491], [6.222158, 2.036425, 3.028103], [7.60388, 4.418855, 3.544117], [6.222158, 6.658217, 4.153366], [7.60388, 2.569524, 5.31462], [7.60388, 7.167087, 15.620691], [6.222158, 1.235042, 15.027738], [7.60388, 3.478372, 14.340976], [6.222158, 5.801239, 13.632337], [7.60388, -0.168265, 13.031997], [6.222158, 2.124905, 12.386437], [7.60388, 4.421318, 11.703993], [6.222158, 6.730437, 11.05559], [7.60388, 0.738176, 10.425375], [6.222158, 3.047296, 9.776971], [7.60388, 5.343708, 9.094527], [6.222158, 7.636878, 8.448967], [7.60388, 1.667375, 7.848627], [6.222158, 3.990242, 7.139988], [7.60388, 6.233572, 6.453226], [6.222158, 0.301526, 5.860273]]}, "relaxed_by_dft_angstrom": {"symbols": ["Pd", "Pd", "Pd", "Pd", "Pd", "Pd", "Pd", "Pd", "Pd", "Pd", "Pd", "Pd", "Pd", "Pd", "Pd", "Pd", "Pd", "Pd", "Pd", "Pd", "Pd", "Pd", "Pd", "Pd", "Pd", "Pd", "Pd", "Pd", "Pd", "Pd", "Pd", "Pd", "Pd", "Pd", "Pd", "Pd", "Pd", "Pd", "Pd", "Pd", "Pd", "Pd", "Pd", "Pd", "Pd", "Pd", "Pd", "Pd", "Pd", "Pd", "Pd", "Pd", "Pd", "Pd", "Pd", "Pd", "Pd", "Pd", "Pd", "Pd", "Pd", "Pd", "Pd", "Pd", "Pd", "Pd", "Pd", "Pd", "Pd", "Pd", "Pd", "Pd", "Pd", "Pd", "Pd", "Pd", "Pd", "Pd", "Pd", "Pd", "Pd", "Pd", "Pd", "Pd", "Pd", "Pd", "Pd", "Pd", "Pd", "Pd", "Pd", "Pd", "Pd", "Pd", "Pd", "Pd"], "cell": [[8.290332, 0.0, 0.0], [0.0, 8.290332, 0.0], [0.0, -0.829033, 21.45435]], "positions": [[0.69527, 4.89909, 16.166344], [2.076992, 0.810396, 17.327598], [0.69527, 3.049759, 17.936848], [2.076992, 5.432188, 18.452861], [0.69527, -0.615009, 19.150473], [2.076992, 1.679706, 19.903802], [0.69527, 4.024888, 20.475578], [2.076992, 6.334565, 21.094363], [0.69527, 1.134048, 0.386601], [2.076992, 3.443725, 1.005386], [0.69527, 5.788907, 1.577162], [2.076992, 8.083622, 2.330491], [0.69527, 2.036425, 3.028103], [2.076992, 4.418855, 3.544117], [0.69527, 6.658217, 4.153366], [2.076992, 2.569524, 5.31462], [2.076992, 7.167087, 15.620691], [0.69527, 1.235042, 15.027738], [2.076992, 3.478372, 14.340976], [0.69527, 5.801239, 13.632337], [2.076992, -0.168265, 13.031997], [0.69527, 2.124905, 12.386437], [2.076992, 4.421318, 11.703993], [0.69527, 6.730437, 11.05559], [2.076992, 0.738176, 10.425375], [0.69527, 3.047296, 9.776971], [2.076992, 5.343708, 9.094527], [0.69527, 7.636878, 8.448967], [2.076992, 1.667375, 7.848627], [0.69527, 3.990242, 7.139988], [2.076992, 6.233572, 6.453226], [0.69527, 0.301526, 5.860273], [3.458714, 4.89909, 16.166344], [4.840436, 0.810396, 17.327598], [3.458714, 3.049759, 17.936848], [4.840436, 5.432188, 18.452861], [3.458714, -0.615009, 19.150473], [4.840436, 1.679706, 19.903802], [3.458714, 4.024888, 20.475578], [4.840436, 6.334565, 21.094363], [3.458714, 1.134048, 0.386601], [4.840436, 3.443725, 1.005386], [3.458714, 5.788907, 1.577162], [4.840436, 8.083622, 2.330491], [3.458714, 2.036425, 3.028103], [4.840436, 4.418855, 3.544117], [3.458714, 6.658217, 4.153366], [4.840436, 2.569524, 5.31462], [4.840436, 7.167087, 15.620691], [3.458714, 1.235042, 15.027738], [4.840436, 3.478372, 14.340976], [3.458714, 5.801239, 13.632337], [4.840436, -0.168265, 13.031997], [3.458714, 2.124905, 12.386437], [4.840436, 4.421318, 11.703993], [3.458714, 6.730437, 11.05559], [4.840436, 0.738176, 10.425375], [3.458714, 3.047296, 9.776971], [4.840436, 5.343708, 9.094527], [3.458714, 7.636878, 8.448967], [4.840436, 1.667375, 7.848627], [3.458714, 3.990242, 7.139988], [4.840436, 6.233572, 6.453226], [3.458714, 0.301526, 5.860273], [6.222158, 4.89909, 16.166344], [7.60388, 0.810396, 17.327598], [6.222158, 3.049759, 17.936848], [7.60388, 5.432188, 18.452861], [6.222158, -0.615009, 19.150473], [7.60388, 1.679706, 19.903802], [6.222158, 4.024888, 20.475578], [7.60388, 6.334565, 21.094363], [6.222158, 1.134048, 0.386601], [7.60388, 3.443725, 1.005386], [6.222158, 5.788907, 1.577162], [7.60388, 8.083622, 2.330491], [6.222158, 2.036425, 3.028103], [7.60388, 4.418855, 3.544117], [6.222158, 6.658217, 4.153366], [7.60388, 2.569524, 5.31462], [7.60388, 7.167087, 15.620691], [6.222158, 1.235042, 15.027738], [7.60388, 3.478372, 14.340976], [6.222158, 5.801239, 13.632337], [7.60388, -0.168265, 13.031997], [6.222158, 2.124905, 12.386437], [7.60388, 4.421318, 11.703993], [6.222158, 6.730437, 11.05559], [7.60388, 0.738176, 10.425375], [6.222158, 3.047296, 9.776971], [7.60388, 5.343708, 9.094527], [6.222158, 7.636878, 8.448967], [7.60388, 1.667375, 7.848627], [6.222158, 3.990242, 7.139988], [7.60388, 6.233572, 6.453226], [6.222158, 0.301526, 5.860273]]}}, {"cell": "Σ9(221) tilt boundary with one O", "site": "interstitial, with like sites only 2.75 Å apart, 4 neighbours at 2.02–2.14 Å and the next at 2.66", "energy_from_the_grain_eV": -0.598, "k_mesh": [4, 4, 2], "energy_eV": -671189.2760217516, "stress_GPa": [[0.4218, -0.0, -0.0], [-0.0, -0.6755, 0.1491], [-0.0, 0.1491, -1.4419]], "total_site_moment_bohr_magnetons": 0.0, "start_made_by": "relaxation in the learned potential PET-OMat", "start_angstrom": {"symbols": ["Pd", "Pd", "Pd", "Pd", "Pd", "Pd", "Pd", "Pd", "Pd", "Pd", "Pd", "Pd", "Pd", "Pd", "Pd", "Pd", "Pd", "Pd", "Pd", "Pd", "Pd", "Pd", "Pd", "Pd", "Pd", "Pd", "Pd", "Pd", "Pd", "Pd", "Pd", "Pd", "Pd", "Pd", "Pd", "Pd", "Pd", "Pd", "Pd", "Pd", "Pd", "Pd", "Pd", "Pd", "Pd", "Pd", "Pd", "Pd", "Pd", "Pd", "Pd", "Pd", "Pd", "Pd", "Pd", "Pd", "Pd", "Pd", "Pd", "Pd", "Pd", "Pd", "Pd", "Pd", "Pd", "Pd", "Pd", "Pd", "Pd", "Pd", "Pd", "Pd", "Pd", "Pd", "Pd", "Pd", "Pd", "Pd", "Pd", "Pd", "Pd", "Pd", "Pd", "Pd", "Pd", "Pd", "Pd", "Pd", "Pd", "Pd", "Pd", "Pd", "Pd", "Pd", "Pd", "Pd", "O"], "cell": [[8.290332, 0.0, 0.0], [0.0, 8.290332, 0.0], [0.0, -0.829033, 21.45435]], "positions": [[0.695744, 4.901227, 16.169521], [2.076425, 0.803088, 17.335482], [0.695744, 3.048635, 17.929689], [2.076771, 5.43535, 18.447411], [0.695744, -0.617351, 19.157284], [2.075348, 1.683044, 19.893261], [0.695744, 4.02409, 20.468278], [2.075955, 6.32648, 21.092355], [0.695744, 1.133922, 0.38136], [2.07089, 3.442462, 1.000248], [0.695744, 5.786499, 1.578476], [2.073307, 8.067501, 2.313957], [0.695744, 2.030405, 3.02934], [2.050292, 4.435744, 3.556725], [0.695744, 6.68401, 4.172454], [2.078835, 2.570974, 5.327136], [2.077004, 7.167923, 15.62968], [0.695744, 1.239686, 15.042662], [2.077209, 3.480128, 14.352734], [0.695744, 5.803925, 13.644121], [2.077464, -0.164975, 13.050204], [0.695744, 2.12616, 12.404464], [2.07626, 4.421515, 11.722523], [0.695744, 6.73413, 11.077799], [2.077698, 0.73953, 10.449758], [0.695744, 3.046031, 9.79766], [2.073611, 5.343019, 9.121644], [0.695744, 7.637973, 8.475087], [2.07615, 1.669573, 7.875358], [0.695744, 3.98495, 7.162071], [2.069603, 6.224254, 6.48136], [0.695744, 0.306667, 5.892546], [3.458471, 4.904738, 16.16846], [4.84091, 0.800881, 17.330085], [3.457375, 3.045776, 17.918924], [4.84091, 5.427314, 18.448467], [3.460752, -0.625068, 19.149332], [4.84091, 1.680343, 19.876318], [3.453929, 4.026247, 20.453473], [4.84091, 6.320643, 21.108964], [3.461341, 1.128416, 0.350286], [4.84091, 3.461381, 0.945727], [3.44907, 5.767684, 1.571983], [4.84091, 8.017106, 2.312361], [3.382727, 2.125462, 2.928223], [4.84091, 4.427902, 3.522584], [3.440453, 6.621744, 4.181845], [4.84091, 2.622511, 5.388015], [4.84091, 7.166596, 15.626644], [3.458376, 1.239855, 15.042366], [4.84091, 3.480209, 14.354151], [3.458539, 5.803531, 13.643426], [4.84091, -0.165651, 13.050301], [3.458846, 2.12641, 12.406954], [4.84091, 4.421389, 11.725149], [3.458635, 6.730754, 11.077586], [4.84091, 0.737881, 10.455727], [3.457738, 3.047552, 9.805117], [4.84091, 5.340911, 9.124641], [3.457881, 7.630289, 8.484028], [4.84091, 1.664768, 7.895537], [3.454296, 3.994232, 7.178308], [4.84091, 6.221502, 6.476975], [3.443474, 0.271326, 5.931098], [6.223349, 4.904738, 16.16846], [7.605395, 0.803088, 17.335482], [6.224444, 3.045776, 17.918924], [7.605048, 5.43535, 18.447411], [6.221067, -0.625068, 19.149332], [7.606472, 1.683044, 19.893261], [6.227891, 4.026247, 20.453473], [7.605864, 6.32648, 21.092355], [6.220478, 1.128416, 0.350286], [7.61093, 3.442462, 1.000248], [6.23275, 5.767684, 1.571983], [7.608513, 8.067501, 2.313957], [6.299093, 2.125462, 2.928223], [7.631528, 4.435744, 3.556725], [6.241367, 6.621744, 4.181845], [7.602984, 2.570974, 5.327136], [7.604816, 7.167923, 15.62968], [6.223444, 1.239855, 15.042366], [7.60461, 3.480128, 14.352734], [6.223281, 5.803531, 13.643426], [7.604355, -0.164975, 13.050204], [6.222974, 2.12641, 12.406954], [7.60556, 4.421515, 11.722523], [6.223184, 6.730754, 11.077586], [7.604122, 0.73953, 10.449758], [6.224082, 3.047552, 9.805117], [7.608209, 5.343019, 9.121644], [6.223938, 7.630289, 8.484028], [7.60567, 1.669573, 7.875358], [6.227524, 3.994232, 7.178308], [7.612217, 6.224254, 6.48136], [6.238346, 0.271326, 5.931098], [4.84091, 1.103109, 3.91279]]}, "relaxed_by_dft_angstrom": {"symbols": ["Pd", "Pd", "Pd", "Pd", "Pd", "Pd", "Pd", "Pd", "Pd", "Pd", "Pd", "Pd", "Pd", "Pd", "Pd", "Pd", "Pd", "Pd", "Pd", "Pd", "Pd", "Pd", "Pd", "Pd", "Pd", "Pd", "Pd", "Pd", "Pd", "Pd", "Pd", "Pd", "Pd", "Pd", "Pd", "Pd", "Pd", "Pd", "Pd", "Pd", "Pd", "Pd", "Pd", "Pd", "Pd", "Pd", "Pd", "Pd", "Pd", "Pd", "Pd", "Pd", "Pd", "Pd", "Pd", "Pd", "Pd", "Pd", "Pd", "Pd", "Pd", "Pd", "Pd", "Pd", "Pd", "Pd", "Pd", "Pd", "Pd", "Pd", "Pd", "Pd", "Pd", "Pd", "Pd", "Pd", "Pd", "Pd", "Pd", "Pd", "Pd", "Pd", "Pd", "Pd", "Pd", "Pd", "Pd", "Pd", "Pd", "Pd", "Pd", "Pd", "Pd", "Pd", "Pd", "Pd", "O"], "cell": [[8.290332, 0.0, 0.0], [0.0, 8.290332, 0.0], [0.0, -0.829033, 21.45435]], "positions": [[0.695744, 4.907557, 16.172067], [2.076176, 0.786542, 17.339801], [0.695744, 3.036823, 17.920282], [2.078536, 5.420311, 18.448902], [0.695744, -0.628517, 19.15886], [2.073531, 1.683307, 19.893762], [0.695744, 4.023497, 20.463346], [2.076599, 6.323732, 21.097426], [0.695744, 1.136584, 0.376092], [2.06548, 3.449214, 1.004579], [0.695744, 5.787971, 1.582286], [2.07163, 8.0809, 2.306785], [0.695744, 2.056711, 3.030422], [2.050008, 4.458628, 3.574562], [0.695744, 6.721416, 4.16583], [2.083705, 2.560426, 5.321218], [2.078259, 7.16669, 15.61816], [0.695744, 1.238028, 15.05157], [2.076233, 3.481475, 14.357986], [0.695744, 5.805367, 13.638744], [2.077185, -0.163868, 13.045217], [0.695744, 2.131397, 12.414637], [2.07655, 4.422352, 11.726108], [0.695744, 6.728425, 11.066213], [2.076603, 0.744988, 10.461599], [0.695744, 3.048975, 9.797057], [2.073264, 5.337153, 9.111165], [0.695744, 7.636236, 8.48098], [2.077049, 1.672566, 7.886198], [0.695744, 3.978094, 7.154774], [2.06989, 6.21625, 6.468316], [0.695744, 0.308362, 5.916313], [3.456812, 4.904324, 16.167321], [4.84091, 0.782643, 17.333961], [3.459873, 3.034747, 17.913891], [4.84091, 5.417522, 18.442408], [3.459806, -0.634312, 19.150174], [4.84091, 1.678219, 19.874056], [3.453908, 4.021772, 20.454308], [4.84091, 6.315585, 21.101096], [3.461877, 1.135058, 0.339444], [4.84091, 3.460247, 0.951023], [3.451652, 5.763956, 1.570992], [4.84091, 8.012526, 2.290777], [3.370583, 2.135577, 2.925538], [4.84091, 4.438743, 3.540585], [3.443873, 6.65717, 4.174931], [4.84091, 2.604664, 5.385836], [4.84091, 7.162151, 15.616905], [3.459034, 1.239071, 15.049385], [4.84091, 3.481987, 14.358211], [3.458033, 5.805969, 13.637736], [4.84091, -0.165466, 13.046748], [3.458399, 2.130941, 12.41685], [4.84091, 4.421655, 11.730073], [3.459188, 6.725494, 11.066295], [4.84091, 0.74284, 10.469623], [3.457103, 3.04867, 9.807972], [4.84091, 5.330764, 9.114274], [3.458266, 7.625993, 8.495624], [4.84091, 1.668894, 7.911264], [3.453647, 3.987488, 7.174493], [4.84091, 6.215846, 6.46835], [3.443151, 0.267307, 5.961779], [6.225008, 4.904324, 16.167321], [7.605643, 0.786542, 17.339801], [6.221947, 3.034747, 17.913891], [7.603284, 5.420311, 18.448902], [6.222014, -0.634312, 19.150174], [7.608289, 1.683307, 19.893762], [6.227911, 4.021772, 20.454308], [7.60522, 6.323732, 21.097426], [6.219942, 1.135058, 0.339444], [7.61634, 3.449214, 1.004579], [6.230168, 5.763956, 1.570992], [7.61019, 8.0809, 2.306785], [6.311237, 2.135577, 2.925538], [7.631812, 4.458628, 3.574562], [6.237946, 6.65717, 4.174931], [7.598115, 2.560426, 5.321218], [7.603561, 7.16669, 15.61816], [6.222785, 1.239071, 15.049385], [7.605587, 3.481475, 14.357986], [6.223787, 5.805969, 13.637736], [7.604635, -0.163868, 13.045217], [6.223421, 2.130941, 12.41685], [7.60527, 4.422352, 11.726108], [6.222632, 6.725494, 11.066295], [7.605216, 0.744988, 10.461599], [6.224717, 3.04867, 9.807972], [7.608556, 5.337153, 9.111165], [6.223554, 7.625993, 8.495624], [7.604771, 1.672566, 7.886198], [6.228172, 3.987488, 7.174493], [7.611929, 6.21625, 6.468316], [6.238669, 0.267307, 5.961779], [4.84091, 1.103345, 3.858037]]}}, {"cell": "Σ9(221) tilt boundary with one O", "site": "interstitial, with like sites only 2.75 Å apart, 5 neighbours at 2.08–2.19 Å and the next at 2.85", "energy_from_the_grain_eV": -0.517, "k_mesh": [4, 4, 2], "energy_eV": -671189.1934140183, "stress_GPa": [[0.614, -0.0, -0.0], [-0.0, -0.7154, 0.0794], [-0.0, 0.0794, -1.4827]], "total_site_moment_bohr_magnetons": 0.0, "start_made_by": "relaxation in the learned potential PET-OMat", "start_angstrom": {"symbols": ["Pd", "Pd", "Pd", "Pd", "Pd", "Pd", "Pd", "Pd", "Pd", "Pd", "Pd", "Pd", "Pd", "Pd", "Pd", "Pd", "Pd", "Pd", "Pd", "Pd", "Pd", "Pd", "Pd", "Pd", "Pd", "Pd", "Pd", "Pd", "Pd", "Pd", "Pd", "Pd", "Pd", "Pd", "Pd", "Pd", "Pd", "Pd", "Pd", "Pd", "Pd", "Pd", "Pd", "Pd", "Pd", "Pd", "Pd", "Pd", "Pd", "Pd", "Pd", "Pd", "Pd", "Pd", "Pd", "Pd", "Pd", "Pd", "Pd", "Pd", "Pd", "Pd", "Pd", "Pd", "Pd", "Pd", "Pd", "Pd", "Pd", "Pd", "Pd", "Pd", "Pd", "Pd", "Pd", "Pd", "Pd", "Pd", "Pd", "Pd", "Pd", "Pd", "Pd", "Pd", "Pd", "Pd", "Pd", "Pd", "Pd", "Pd", "Pd", "Pd", "Pd", "Pd", "Pd", "Pd", "O"], "cell": [[8.290332, 0.0, 0.0], [0.0, 8.290332, 0.0], [0.0, -0.829033, 21.45435]], "positions": [[0.695744, 4.905089, 16.163485], [2.076478, 0.820212, 17.327872], [0.695744, 3.060514, 17.927346], [2.076278, 5.448543, 18.441678], [0.695744, -0.60465, 19.146999], [2.074414, 1.692226, 19.887445], [0.695744, 4.041092, 20.458717], [2.07719, 6.344012, 21.085675], [0.695744, 1.141991, 0.380185], [2.068263, 3.452254, 0.974993], [0.695744, 5.799163, 1.564359], [2.074053, 8.077787, 2.31908], [0.695744, 2.019917, 3.031852], [2.065896, 4.413781, 3.511668], [0.695744, 6.638911, 4.176015], [2.077052, 2.601253, 5.314497], [2.077133, 7.173316, 15.633159], [0.695744, 1.2434, 15.034956], [2.077102, 3.48354, 14.347131], [0.695744, 5.809897, 13.642522], [2.076673, -0.16055, 13.049355], [0.695744, 2.130878, 12.396406], [2.076488, 4.425784, 11.720122], [0.695744, 6.739586, 11.076861], [2.07725, 0.744905, 10.444736], [0.695744, 3.045209, 9.786005], [2.074808, 5.349144, 9.126269], [0.695744, 7.652585, 8.476332], [2.078832, 1.664643, 7.852694], [0.695744, 3.99146, 7.164619], [2.063797, 6.243754, 6.509584], [0.695744, 0.313153, 5.856845], [3.458133, 4.906561, 16.164739], [4.84091, 0.818656, 17.325904], [3.458833, 3.059435, 17.923883], [4.84091, 5.445929, 18.443827], [3.459395, -0.608036, 19.142791], [4.84091, 1.688724, 19.87905], [3.458703, 4.040017, 20.45049], [4.84091, 6.350019, 21.102737], [3.448894, 1.148155, 0.355636], [4.84091, 3.445985, 0.95093], [3.456396, 5.781054, 1.55197], [4.84091, 8.106633, 2.270316], [3.443165, 2.079751, 2.98424], [4.84091, 4.38311, 3.469502], [3.39889, 6.539139, 4.181419], [4.84091, 2.650467, 5.333945], [4.84091, 7.171567, 15.634267], [3.45861, 1.24304, 15.037203], [4.84091, 3.482701, 14.351261], [3.458798, 5.808739, 13.645589], [4.84091, -0.161891, 13.05312], [3.458635, 2.128315, 12.403103], [4.84091, 4.423819, 11.726574], [3.458053, 6.73723, 11.084052], [4.84091, 0.741616, 10.452655], [3.455402, 3.046726, 9.80384], [4.84091, 5.342533, 9.139815], [3.460032, 7.642743, 8.487147], [4.84091, 1.687813, 7.884304], [3.446183, 3.988833, 7.181842], [4.84091, 6.198821, 6.537403], [3.438525, 0.338113, 5.917791], [6.223687, 4.906561, 16.164739], [7.605342, 0.820212, 17.327872], [6.222987, 3.059435, 17.923883], [7.605541, 5.448543, 18.441678], [6.222425, -0.608036, 19.142791], [7.607406, 1.692226, 19.887445], [6.223117, 4.040017, 20.45049], [7.60463, 6.344012, 21.085675], [6.232926, 1.148155, 0.355636], [7.613557, 3.452254, 0.974993], [6.225424, 5.781054, 1.55197], [7.607766, 8.077787, 2.31908], [6.238655, 2.079751, 2.98424], [7.615923, 4.413781, 3.511668], [6.28293, 6.539139, 4.181419], [7.604768, 2.601253, 5.314497], [7.604687, 7.173316, 15.633159], [6.22321, 1.24304, 15.037203], [7.604718, 3.48354, 14.347131], [6.223021, 5.808739, 13.645589], [7.605147, -0.16055, 13.049355], [6.223185, 2.128315, 12.403103], [7.605332, 4.425784, 11.720122], [6.223767, 6.73723, 11.084052], [7.604569, 0.744905, 10.444736], [6.226418, 3.046726, 9.80384], [7.607012, 5.349144, 9.126269], [6.221788, 7.642743, 8.487147], [7.602988, 1.664643, 7.852694], [6.235637, 3.988833, 7.181842], [7.618023, 6.243754, 6.509584], [6.243295, 0.338113, 5.917791], [4.84091, -0.263647, 4.375126]]}, "relaxed_by_dft_angstrom": {"symbols": ["Pd", "Pd", "Pd", "Pd", "Pd", "Pd", "Pd", "Pd", "Pd", "Pd", "Pd", "Pd", "Pd", "Pd", "Pd", "Pd", "Pd", "Pd", "Pd", "Pd", "Pd", "Pd", "Pd", "Pd", "Pd", "Pd", "Pd", "Pd", "Pd", "Pd", "Pd", "Pd", "Pd", "Pd", "Pd", "Pd", "Pd", "Pd", "Pd", "Pd", "Pd", "Pd", "Pd", "Pd", "Pd", "Pd", "Pd", "Pd", "Pd", "Pd", "Pd", "Pd", "Pd", "Pd", "Pd", "Pd", "Pd", "Pd", "Pd", "Pd", "Pd", "Pd", "Pd", "Pd", "Pd", "Pd", "Pd", "Pd", "Pd", "Pd", "Pd", "Pd", "Pd", "Pd", "Pd", "Pd", "Pd", "Pd", "Pd", "Pd", "Pd", "Pd", "Pd", "Pd", "Pd", "Pd", "Pd", "Pd", "Pd", "Pd", "Pd", "Pd", "Pd", "Pd", "Pd", "Pd", "O"], "cell": [[8.290332, 0.0, 0.0], [0.0, 8.290332, 0.0], [0.0, -0.829033, 21.45435]], "positions": [[0.695744, 4.911199, 16.163859], [2.076042, 0.797593, 17.334634], [0.695744, 3.049601, 17.916646], [2.075956, 5.433973, 18.442907], [0.695744, -0.614939, 19.154942], [2.072667, 1.69156, 19.886674], [0.695744, 4.035579, 20.458685], [2.076977, 6.341204, 21.09161], [0.695744, 1.144929, 0.381443], [2.06834, 3.454645, 0.983503], [0.695744, 5.802228, 1.56722], [2.075791, 8.081947, 2.324875], [0.695744, 2.023537, 3.046074], [2.063741, 4.424519, 3.52079], [0.695744, 6.648872, 4.176235], [2.078745, 2.606285, 5.315737], [2.077431, 7.171702, 15.619464], [0.695744, 1.24302, 15.043151], [2.076348, 3.485044, 14.351243], [0.695744, 5.810983, 13.635045], [2.076619, -0.15905, 13.044637], [0.695744, 2.134226, 12.403814], [2.076699, 4.425491, 11.722478], [0.695744, 6.736565, 11.065361], [2.077834, 0.750161, 10.453473], [0.695744, 3.045325, 9.78491], [2.073704, 5.346245, 9.118379], [0.695744, 7.657883, 8.478857], [2.077514, 1.669939, 7.860081], [0.695744, 3.995644, 7.162318], [2.064792, 6.248946, 6.501552], [0.695744, 0.323072, 5.86018], [3.458638, 4.910624, 16.164774], [4.84091, 0.79984, 17.331198], [3.458253, 3.04704, 17.912801], [4.84091, 5.43027, 18.445071], [3.459641, -0.619617, 19.147047], [4.84091, 1.689107, 19.876023], [3.456703, 4.033405, 20.447181], [4.84091, 6.343357, 21.097112], [3.445421, 1.151676, 0.345461], [4.84091, 3.441755, 0.95315], [3.457817, 5.780245, 1.546904], [4.84091, 8.116843, 2.250429], [3.442689, 2.07858, 2.988317], [4.84091, 4.380377, 3.470641], [3.408185, 6.549956, 4.175671], [4.84091, 2.644532, 5.332607], [4.84091, 7.170957, 15.621465], [3.458121, 1.243273, 15.045752], [4.84091, 3.483943, 14.354266], [3.458523, 5.810395, 13.639801], [4.84091, -0.161171, 13.048258], [3.458957, 2.131813, 12.411097], [4.84091, 4.425089, 11.730858], [3.457224, 6.733469, 11.073092], [4.84091, 0.745059, 10.462369], [3.455114, 3.049432, 9.804738], [4.84091, 5.338625, 9.134805], [3.459573, 7.642968, 8.491193], [4.84091, 1.690066, 7.899108], [3.44995, 3.988509, 7.181078], [4.84091, 6.207169, 6.526988], [3.436362, 0.347779, 5.929468], [6.223182, 4.910624, 16.164774], [7.605778, 0.797593, 17.334634], [6.223567, 3.04704, 17.912801], [7.605864, 5.433973, 18.442907], [6.222179, -0.619617, 19.147047], [7.609153, 1.69156, 19.886674], [6.225117, 4.033405, 20.447181], [7.604843, 6.341204, 21.09161], [6.236398, 1.151676, 0.345461], [7.61348, 3.454645, 0.983503], [6.224003, 5.780245, 1.546904], [7.606029, 8.081947, 2.324875], [6.23913, 2.07858, 2.988317], [7.618079, 4.424519, 3.52079], [6.273635, 6.549956, 4.175671], [7.603075, 2.606285, 5.315737], [7.604389, 7.171702, 15.619464], [6.223698, 1.243273, 15.045752], [7.605472, 3.485044, 14.351243], [6.223297, 5.810395, 13.639801], [7.605201, -0.15905, 13.044637], [6.222862, 2.131813, 12.411097], [7.605121, 4.425491, 11.722478], [6.224596, 6.733469, 11.073092], [7.603986, 0.750161, 10.453473], [6.226706, 3.049432, 9.804738], [7.608116, 5.346245, 9.118379], [6.222247, 7.642968, 8.491193], [7.604306, 1.669939, 7.860081], [6.23187, 3.988509, 7.181078], [7.617028, 6.248946, 6.501552], [6.245458, 0.347779, 5.929468], [4.84091, -0.243158, 4.351711]]}}, {"cell": "Σ9(221) tilt boundary with one O", "site": "interstitial, with like sites only 2.75 Å apart, 5 neighbours at 2.07–2.15 Å and the next at 3.15", "energy_from_the_grain_eV": -0.44, "k_mesh": [4, 4, 2], "energy_eV": -671189.1217389005, "stress_GPa": [[0.4469, -0.0, -0.0], [-0.0, -0.8028, -0.0722], [-0.0, -0.0722, -1.353]], "total_site_moment_bohr_magnetons": 0.0, "start_made_by": "relaxation in the learned potential PET-OMat", "start_angstrom": {"symbols": ["Pd", "Pd", "Pd", "Pd", "Pd", "Pd", "Pd", "Pd", "Pd", "Pd", "Pd", "Pd", "Pd", "Pd", "Pd", "Pd", "Pd", "Pd", "Pd", "Pd", "Pd", "Pd", "Pd", "Pd", "Pd", "Pd", "Pd", "Pd", "Pd", "Pd", "Pd", "Pd", "Pd", "Pd", "Pd", "Pd", "Pd", "Pd", "Pd", "Pd", "Pd", "Pd", "Pd", "Pd", "Pd", "Pd", "Pd", "Pd", "Pd", "Pd", "Pd", "Pd", "Pd", "Pd", "Pd", "Pd", "Pd", "Pd", "Pd", "Pd", "Pd", "Pd", "Pd", "Pd", "Pd", "Pd", "Pd", "Pd", "Pd", "Pd", "Pd", "Pd", "Pd", "Pd", "Pd", "Pd", "Pd", "Pd", "Pd", "Pd", "Pd", "Pd", "Pd", "Pd", "Pd", "Pd", "Pd", "Pd", "Pd", "Pd", "Pd", "Pd", "Pd", "Pd", "Pd", "Pd", "O"], "cell": [[8.290332, 0.0, 0.0], [0.0, 8.290332, 0.0], [0.0, -0.829033, 21.45435]], "positions": [[0.698403, 4.912289, 16.168163], [2.080729, 0.799557, 17.33425], [0.699363, 3.042419, 17.917707], [2.080729, 5.424446, 18.446192], [0.69789, -0.630116, 19.148093], [2.080729, 1.667133, 19.891471], [0.699905, 4.009176, 20.456003], [2.080729, 6.315209, 21.081862], [0.704294, 1.110149, 0.378647], [2.080729, 3.41735, 0.98178], [0.708596, 5.763354, 1.559083], [2.080729, 8.044542, 2.330886], [0.718114, 2.011286, 3.032782], [2.080729, 4.386045, 3.511278], [0.718295, 6.605795, 4.186331], [2.080729, 2.60381, 5.336037], [2.080729, 7.177072, 15.621863], [0.699133, 1.257051, 15.043022], [2.080729, 3.497324, 14.348121], [0.698997, 5.821656, 13.639446], [2.080729, -0.142636, 13.048138], [0.698737, 2.148448, 12.400696], [2.080729, 4.446225, 11.718737], [0.699407, 6.762038, 11.075474], [2.080729, 0.76977, 10.444143], [0.700146, 3.075749, 9.796615], [2.080729, 5.379344, 9.123098], [0.700542, 7.677669, 8.47412], [2.080729, 1.698429, 7.861262], [0.704507, 4.024637, 7.175231], [2.080729, 6.269609, 6.497822], [0.71174, 0.321299, 5.863505], [3.463056, 4.912289, 16.168163], [4.844523, 0.798969, 17.332249], [3.462096, 3.042419, 17.917707], [4.843571, 5.420643, 18.451098], [3.463569, -0.630116, 19.148093], [4.841712, 1.665007, 19.886355], [3.461554, 4.009176, 20.456003], [4.842548, 6.315165, 21.095653], [3.457165, 1.110149, 0.378647], [4.83657, 3.416573, 0.972705], [3.452863, 5.763354, 1.559083], [4.811677, 8.034185, 2.304965], [3.443345, 2.011286, 3.032782], [4.805578, 4.381673, 3.494208], [3.443164, 6.605795, 4.186331], [4.832815, 2.631836, 5.347151], [4.844098, 7.177215, 15.620264], [3.462326, 1.257051, 15.043022], [4.844364, 3.497133, 14.347809], [3.462462, 5.821656, 13.639446], [4.844339, -0.142925, 13.046677], [3.462722, 2.148448, 12.400696], [4.844694, 4.446742, 11.717814], [3.462052, 6.762038, 11.075474], [4.845181, 0.768036, 10.442723], [3.461313, 3.075749, 9.796615], [4.845036, 5.379422, 9.124845], [3.460917, 7.677669, 8.47412], [4.839841, 1.703324, 7.867818], [3.456952, 4.024637, 7.175231], [4.829385, 6.270899, 6.507792], [3.449719, 0.321299, 5.863505], [6.225895, 4.913149, 16.169301], [7.607268, 0.798969, 17.332249], [6.225895, 3.042126, 17.916405], [7.60822, 5.420643, 18.451098], [6.225895, -0.634542, 19.146852], [7.610079, 1.665007, 19.886355], [6.225895, 4.007288, 20.453027], [7.609243, 6.315165, 21.095653], [6.225895, 1.117145, 0.362801], [7.615221, 3.416573, 0.972705], [6.225895, 5.740079, 1.553229], [7.640114, 8.034185, 2.304965], [6.225895, 2.112858, 3.009638], [7.646213, 4.381673, 3.494208], [6.225895, 6.451816, 4.204731], [7.618976, 2.631836, 5.347151], [7.607693, 7.177215, 15.620264], [6.225895, 1.25656, 15.041844], [7.607427, 3.497133, 14.347809], [6.225895, 5.820811, 13.641188], [7.607451, -0.142925, 13.046677], [6.225895, 2.148623, 12.399639], [7.607097, 4.446742, 11.717814], [6.225895, 6.762496, 11.074587], [7.60661, 0.768036, 10.442723], [6.225895, 3.076338, 9.793798], [7.606755, 5.379422, 9.124845], [6.225895, 7.682964, 8.458649], [7.61195, 1.703324, 7.867818], [6.225895, 4.031097, 7.168172], [7.622406, 6.270899, 6.507792], [6.225895, 0.335889, 5.908214], [6.225895, 0.200017, 3.830864]]}, "relaxed_by_dft_angstrom": {"symbols": ["Pd", "Pd", "Pd", "Pd", "Pd", "Pd", "Pd", "Pd", "Pd", "Pd", "Pd", "Pd", "Pd", "Pd", "Pd", "Pd", "Pd", "Pd", "Pd", "Pd", "Pd", "Pd", "Pd", "Pd", "Pd", "Pd", "Pd", "Pd", "Pd", "Pd", "Pd", "Pd", "Pd", "Pd", "Pd", "Pd", "Pd", "Pd", "Pd", "Pd", "Pd", "Pd", "Pd", "Pd", "Pd", "Pd", "Pd", "Pd", "Pd", "Pd", "Pd", "Pd", "Pd", "Pd", "Pd", "Pd", "Pd", "Pd", "Pd", "Pd", "Pd", "Pd", "Pd", "Pd", "Pd", "Pd", "Pd", "Pd", "Pd", "Pd", "Pd", "Pd", "Pd", "Pd", "Pd", "Pd", "Pd", "Pd", "Pd", "Pd", "Pd", "Pd", "Pd", "Pd", "Pd", "Pd", "Pd", "Pd", "Pd", "Pd", "Pd", "Pd", "Pd", "Pd", "Pd", "Pd", "O"], "cell": [[8.290332, 0.0, 0.0], [0.0, 8.290332, 0.0], [0.0, -0.829033, 21.45435]], "positions": [[0.698077, 4.917895, 16.169318], [2.080729, 0.777858, 17.342091], [0.697913, 3.030127, 17.907075], [2.080729, 5.408426, 18.448345], [0.69834, -0.641385, 19.153291], [2.080729, 1.667885, 19.891891], [0.700324, 4.002934, 20.454381], [2.080729, 6.308728, 21.087449], [0.704666, 1.112032, 0.368453], [2.080729, 3.420928, 0.988598], [0.706999, 5.763337, 1.561183], [2.080729, 8.050088, 2.315728], [0.718797, 2.018797, 3.032586], [2.080729, 4.39728, 3.523594], [0.720988, 6.630601, 4.179834], [2.080729, 2.592663, 5.334119], [2.080729, 7.175969, 15.60993], [0.699385, 1.256419, 15.05197], [2.080729, 3.498553, 14.355406], [0.699383, 5.823938, 13.633721], [2.080729, -0.141347, 13.043447], [0.698596, 2.152628, 12.410685], [2.080729, 4.445654, 11.724381], [0.699816, 6.757418, 11.064926], [2.080729, 0.774916, 10.456602], [0.700718, 3.077533, 9.798899], [2.080729, 5.373354, 9.115674], [0.700889, 7.675883, 8.480918], [2.080729, 1.699493, 7.873686], [0.704832, 4.022077, 7.170877], [2.080729, 6.265695, 6.488879], [0.709805, 0.321461, 5.885523], [3.463381, 4.917895, 16.169318], [4.843945, 0.777885, 17.336521], [3.463545, 3.030127, 17.907075], [4.84539, 5.405531, 18.450911], [3.463119, -0.641385, 19.153291], [4.842717, 1.66229, 19.883289], [3.461135, 4.002934, 20.454381], [4.841967, 6.309483, 21.09415], [3.456793, 1.112032, 0.368453], [4.83505, 3.422599, 0.969912], [3.454459, 5.763337, 1.561183], [4.808684, 8.052007, 2.312578], [3.442661, 2.018797, 3.032586], [4.804007, 4.390619, 3.502436], [3.440471, 6.630601, 4.179834], [4.832114, 2.621678, 5.340214], [4.844961, 7.175509, 15.606453], [3.462073, 1.256419, 15.05197], [4.843342, 3.49919, 14.35155], [3.462075, 5.823938, 13.633721], [4.84475, -0.140792, 13.040517], [3.462862, 2.152628, 12.410685], [4.844912, 4.448529, 11.721276], [3.461643, 6.757418, 11.064926], [4.845653, 0.774083, 10.451985], [3.460741, 3.077533, 9.798899], [4.843628, 5.374747, 9.116342], [3.46057, 7.675883, 8.480918], [4.838495, 1.710476, 7.881471], [3.456626, 4.022077, 7.170877], [4.829804, 6.273042, 6.494239], [3.451654, 0.321461, 5.885523], [6.225895, 4.915275, 16.166711], [7.607845, 0.777885, 17.336521], [6.225895, 3.02826, 17.904006], [7.6064, 5.405531, 18.450911], [6.225895, -0.646671, 19.149024], [7.609074, 1.66229, 19.883289], [6.225895, 4.001827, 20.445703], [7.609823, 6.309483, 21.09415], [6.225895, 1.119584, 0.352414], [7.616741, 3.422599, 0.969912], [6.225895, 5.740784, 1.540929], [7.643106, 8.052007, 2.312578], [6.225895, 2.127707, 2.996658], [7.647784, 4.390619, 3.502436], [6.225895, 6.466491, 4.179779], [7.619676, 2.621678, 5.340214], [7.60683, 7.175509, 15.606453], [6.225895, 1.25702, 15.049654], [7.608449, 3.49919, 14.35155], [6.225895, 5.823574, 13.634222], [7.607041, -0.140792, 13.040517], [6.225895, 2.155041, 12.407774], [7.606879, 4.448529, 11.721276], [6.225895, 6.760419, 11.061056], [7.606138, 0.774083, 10.451985], [6.225895, 3.082534, 9.793942], [7.608162, 5.374747, 9.116342], [6.225895, 7.679453, 8.466425], [7.613296, 1.710476, 7.881471], [6.225895, 4.030238, 7.16026], [7.621987, 6.273042, 6.494239], [6.225895, 0.340583, 5.937915], [6.225895, 0.216134, 3.858704]]}}, {"cell": "Σ9(221) tilt boundary with one O", "site": "in place of one Pd, 1.0 Å from site 1, with like sites only 2.76 Å apart, 3 neighbours at 2.01–2.02 Å and the next at 2.68", "energy_from_the_grain_eV": -0.238, "k_mesh": [4, 4, 2], "energy_eV": -664203.1768036436, "stress_GPa": [[1.4674, -0.0, 0.0], [-0.0, 0.8419, -0.2424], [0.0, -0.2424, 0.6351]], "total_site_moment_bohr_magnetons": 0.0, "start_made_by": "relaxation in the learned potential PET-OMat", "start_angstrom": {"symbols": ["O", "Pd", "Pd", "Pd", "Pd", "Pd", "Pd", "Pd", "Pd", "Pd", "Pd", "Pd", "Pd", "Pd", "Pd", "Pd", "Pd", "Pd", "Pd", "Pd", "Pd", "Pd", "Pd", "Pd", "Pd", "Pd", "Pd", "Pd", "Pd", "Pd", "Pd", "Pd", "Pd", "Pd", "Pd", "Pd", "Pd", "Pd", "Pd", "Pd", "Pd", "Pd", "Pd", "Pd", "Pd", "Pd", "Pd", "Pd", "Pd", "Pd", "Pd", "Pd", "Pd", "Pd", "Pd", "Pd", "Pd", "Pd", "Pd", "Pd", "Pd", "Pd", "Pd", "Pd", "Pd", "Pd", "Pd", "Pd", "Pd", "Pd", "Pd", "Pd", "Pd", "Pd", "Pd", "Pd", "Pd", "Pd", "Pd", "Pd", "Pd", "Pd", "Pd", "Pd", "Pd", "Pd", "Pd", "Pd", "Pd", "Pd", "Pd", "Pd", "Pd", "Pd", "Pd", "Pd"], "cell": [[8.290332, 0.0, 0.0], [0.0, 8.290332, 0.0], [0.0, -0.829033, 21.45435]], "positions": [[0.696214, 3.853307, 15.806596], [2.06852, 0.907996, 17.311049], [0.696214, 3.276556, 17.710789], [2.077973, 5.566125, 18.344171], [0.696214, -0.528932, 19.129499], [2.053647, 1.787308, 19.862159], [0.696214, 4.121638, 20.342143], [2.07381, 6.408066, 21.067445], [0.696214, 1.213366, 0.353958], [2.071751, 3.536975, 0.967704], [0.696214, 5.85405, 1.546769], [2.074768, 8.154939, 2.31181], [0.696214, 2.118022, 2.988171], [2.076661, 4.47266, 3.550552], [0.696214, 6.722319, 4.138755], [2.073651, 2.56631, 5.304897], [2.043314, 7.046432, 15.801039], [0.696214, 1.015005, 14.994415], [2.085807, 3.381773, 14.447062], [0.696214, 5.752311, 13.77095], [2.083769, -0.262228, 13.059893], [0.696214, 2.056982, 12.413987], [2.070075, 4.385733, 11.778744], [0.696214, 6.674064, 11.095605], [2.079621, 0.695922, 10.448804], [0.696214, 3.022766, 9.822875], [2.076964, 5.311027, 9.118151], [0.696214, 7.604048, 8.473868], [2.076883, 1.659327, 7.876803], [0.696214, 3.971656, 7.156558], [2.076568, 6.215948, 6.447256], [0.696214, 0.300733, 5.905828], [3.489311, 4.863004, 16.161596], [4.84138, 0.892093, 17.32502], [3.466397, 3.119266, 17.983733], [4.84138, 5.532211, 18.43765], [3.45456, -0.520053, 19.149424], [4.84138, 1.761009, 19.924877], [3.457414, 4.129493, 20.469685], [4.84138, 6.426985, 21.093664], [3.45182, 1.220668, 0.377052], [4.84138, 3.535098, 1.012422], [3.460317, 5.865371, 1.580453], [4.84138, 8.163916, 2.327709], [3.456406, 2.117302, 3.005786], [4.84138, 4.478654, 3.578792], [3.455428, 6.728584, 4.146031], [4.84138, 2.560885, 5.309588], [4.84138, 7.141635, 15.697031], [3.46388, 1.122558, 15.018762], [4.84138, 3.409604, 14.353521], [3.462488, 5.767644, 13.679427], [4.84138, -0.218476, 13.034053], [3.440733, 2.092376, 12.42823], [4.84138, 4.386478, 11.734709], [3.460256, 6.684184, 11.073539], [4.84138, 0.709782, 10.446058], [3.455146, 3.024919, 9.813992], [4.84138, 5.312911, 9.103911], [3.459216, 7.607432, 8.463965], [4.84138, 1.660536, 7.876673], [3.457963, 3.971914, 7.149542], [4.84138, 6.214561, 6.441637], [3.458497, 0.306888, 5.904731], [6.19345, 4.863004, 16.161596], [7.61424, 0.907996, 17.311049], [6.216364, 3.119266, 17.983733], [7.604787, 5.566125, 18.344171], [6.2282, -0.520053, 19.149424], [7.629114, 1.787308, 19.862159], [6.225346, 4.129493, 20.469685], [7.608951, 6.408066, 21.067445], [6.23094, 1.220668, 0.377052], [7.611009, 3.536975, 0.967704], [6.222443, 5.865371, 1.580453], [7.607993, 8.154939, 2.31181], [6.226355, 2.117302, 3.005786], [7.606099, 4.47266, 3.550552], [6.227332, 6.728584, 4.146031], [7.609109, 2.56631, 5.304897], [7.639447, 7.046432, 15.801039], [6.218881, 1.122558, 15.018762], [7.596954, 3.381773, 14.447062], [6.220272, 5.767644, 13.679427], [7.598992, -0.262228, 13.059893], [6.242027, 2.092376, 12.42823], [7.612685, 4.385733, 11.778744], [6.222505, 6.684184, 11.073539], [7.603139, 0.695922, 10.448804], [6.227614, 3.024919, 9.813992], [7.605797, 5.311027, 9.118151], [6.223544, 7.607432, 8.463965], [7.605877, 1.659327, 7.876803], [6.224798, 3.971914, 7.149542], [7.606192, 6.215948, 6.447256], [6.224264, 0.306888, 5.904731]]}, "relaxed_by_dft_angstrom": {"symbols": ["O", "Pd", "Pd", "Pd", "Pd", "Pd", "Pd", "Pd", "Pd", "Pd", "Pd", "Pd", "Pd", "Pd", "Pd", "Pd", "Pd", "Pd", "Pd", "Pd", "Pd", "Pd", "Pd", "Pd", "Pd", "Pd", "Pd", "Pd", "Pd", "Pd", "Pd", "Pd", "Pd", "Pd", "Pd", "Pd", "Pd", "Pd", "Pd", "Pd", "Pd", "Pd", "Pd", "Pd", "Pd", "Pd", "Pd", "Pd", "Pd", "Pd", "Pd", "Pd", "Pd", "Pd", "Pd", "Pd", "Pd", "Pd", "Pd", "Pd", "Pd", "Pd", "Pd", "Pd", "Pd", "Pd", "Pd", "Pd", "Pd", "Pd", "Pd", "Pd", "Pd", "Pd", "Pd", "Pd", "Pd", "Pd", "Pd", "Pd", "Pd", "Pd", "Pd", "Pd", "Pd", "Pd", "Pd", "Pd", "Pd", "Pd", "Pd", "Pd", "Pd", "Pd", "Pd", "Pd"], "cell": [[8.290332, 0.0, 0.0], [0.0, 8.290332, 0.0], [0.0, -0.829033, 21.45435]], "positions": [[0.696214, 3.944324, 15.783881], [2.067217, 0.900172, 17.311605], [0.696214, 3.277998, 17.693567], [2.077373, 5.553908, 18.336033], [0.696214, -0.540206, 19.12561], [2.053988, 1.783111, 19.862581], [0.696214, 4.122369, 20.344932], [2.073894, 6.403897, 21.070879], [0.696214, 1.210473, 0.34797], [2.071318, 3.534248, 0.968984], [0.696214, 5.849836, 1.543015], [2.075069, 8.157776, 2.308342], [0.696214, 2.123085, 2.994114], [2.077179, 4.478091, 3.550694], [0.696214, 6.733083, 4.134198], [2.073167, 2.573894, 5.309247], [2.041487, 7.047145, 15.800679], [0.696214, 1.02081, 14.99442], [2.086763, 3.361518, 14.452233], [0.696214, 5.729353, 13.781385], [2.0817, -0.266316, 13.06405], [0.696214, 2.057464, 12.407846], [2.070503, 4.388071, 11.778781], [0.696214, 6.670516, 11.094067], [2.080715, 0.699149, 10.462603], [0.696214, 3.026059, 9.819312], [2.077188, 5.31015, 9.115198], [0.696214, 7.604885, 8.477542], [2.076852, 1.657043, 7.882907], [0.696214, 3.97417, 7.158543], [2.076191, 6.222161, 6.440951], [0.696214, 0.30722, 5.908518], [3.486724, 4.857926, 16.154663], [4.84138, 0.869292, 17.334764], [3.464616, 3.109597, 17.97423], [4.84138, 5.518083, 18.435264], [3.452054, -0.533305, 19.15212], [4.84138, 1.754613, 19.926319], [3.454186, 4.124323, 20.460304], [4.84138, 6.424197, 21.097078], [3.451808, 1.220435, 0.378494], [4.84138, 3.535259, 1.011296], [3.459535, 5.86409, 1.574592], [4.84138, 8.163844, 2.329221], [3.457955, 2.119534, 3.014664], [4.84138, 4.484414, 3.573017], [3.454705, 6.736939, 4.143227], [4.84138, 2.572579, 5.315167], [4.84138, 7.135388, 15.674136], [3.466806, 1.123694, 15.029262], [4.84138, 3.41901, 14.355582], [3.457837, 5.767386, 13.673309], [4.84138, -0.217376, 13.030224], [3.440897, 2.099999, 12.442557], [4.84138, 4.388969, 11.737242], [3.461578, 6.684263, 11.066632], [4.84138, 0.717652, 10.456455], [3.454748, 3.025038, 9.815731], [4.84138, 5.312776, 9.100793], [3.459572, 7.608018, 8.467791], [4.84138, 1.660042, 7.88329], [3.457495, 3.97394, 7.1545], [4.84138, 6.218238, 6.435368], [3.459574, 0.313643, 5.907621], [6.196036, 4.857926, 16.154663], [7.615543, 0.900172, 17.311605], [6.218144, 3.109597, 17.97423], [7.605387, 5.553908, 18.336033], [6.230707, -0.533305, 19.15212], [7.628772, 1.783111, 19.862581], [6.228575, 4.124323, 20.460304], [7.608866, 6.403897, 21.070879], [6.230952, 1.220435, 0.378494], [7.611443, 3.534248, 0.968984], [6.223225, 5.86409, 1.574592], [7.607691, 8.157776, 2.308342], [6.224805, 2.119534, 3.014664], [7.605581, 4.478091, 3.550694], [6.228056, 6.736939, 4.143227], [7.609593, 2.573894, 5.309247], [7.641273, 7.047145, 15.800679], [6.215954, 1.123694, 15.029262], [7.595998, 3.361518, 14.452233], [6.224924, 5.767386, 13.673309], [7.60106, -0.266316, 13.06405], [6.241864, 2.099999, 12.442557], [7.612258, 4.388071, 11.778781], [6.221183, 6.684263, 11.066632], [7.602046, 0.699149, 10.462603], [6.228012, 3.025038, 9.815731], [7.605572, 5.31015, 9.115198], [6.223188, 7.608018, 8.467791], [7.605908, 1.657043, 7.882907], [6.225266, 3.97394, 7.1545], [7.60657, 6.222161, 6.440951], [6.223187, 0.313643, 5.907621]]}}, {"cell": "clean Σ5(100) twist boundary", "k_mesh": [4, 4, 2], "energy_eV": -698565.9906423743, "stress_GPa": [[2.1605, 0.0, -0.0], [0.0, 2.1605, -0.0], [-0.0, -0.0, -0.3227]], "total_site_moment_bohr_magnetons": 0.0, "start_made_by": "relaxation in the learned potential PET-OMat", "start_angstrom": {"symbols": ["Pd", "Pd", "Pd", "Pd", "Pd", "Pd", "Pd", "Pd", "Pd", "Pd", "Pd", "Pd", "Pd", "Pd", "Pd", "Pd", "Pd", "Pd", "Pd", "Pd", "Pd", "Pd", "Pd", "Pd", "Pd", "Pd", "Pd", "Pd", "Pd", "Pd", "Pd", "Pd", "Pd", "Pd", "Pd", "Pd", "Pd", "Pd", "Pd", "Pd", "Pd", "Pd", "Pd", "Pd", "Pd", "Pd", "Pd", "Pd", "Pd", "Pd", "Pd", "Pd", "Pd", "Pd", "Pd", "Pd", "Pd", "Pd", "Pd", "Pd", "Pd", "Pd", "Pd", "Pd", "Pd", "Pd", "Pd", "Pd", "Pd", "Pd", "Pd", "Pd", "Pd", "Pd", "Pd", "Pd", "Pd", "Pd", "Pd", "Pd", "Pd", "Pd", "Pd", "Pd", "Pd", "Pd", "Pd", "Pd", "Pd", "Pd", "Pd", "Pd", "Pd", "Pd", "Pd", "Pd", "Pd", "Pd", "Pd", "Pd"], "cell": [[8.290332, -2.763444, 0.0], [2.763444, 8.290332, 0.0], [0.0, 0.0, 20.149965]], "positions": [[8.56476, 2.975949, 16.29639], [3.108449, 2.921573, 16.29639], [2.983496, 5.668816, 16.29639], [0.290629, 0.087552, 16.29639], [8.57286, 0.150028, 16.052648], [9.954582, 4.295194, 18.255777], [4.441888, 4.322598, 18.193083], [7.218542, 1.517556, 18.193083], [1.636847, 1.545944, 18.193083], [1.650056, 4.267791, 18.193083], [0.291042, 0.158407, 0.010565], [8.57286, 0.150028, 0.010565], [8.564347, 2.905094, 0.010565], [3.037594, 2.921986, 0.010565], [3.054351, 5.668403, 0.010565], [1.636847, 1.545944, 1.978013], [1.650056, 4.267791, 1.978013], [9.954582, 4.295194, 1.915319], [4.441888, 4.322598, 1.978013], [7.218542, 1.517556, 1.978013], [3.108449, 2.921573, 3.874706], [2.983496, 5.668816, 3.874706], [5.817517, 2.850996, 3.874706], [8.57286, 0.150028, 4.118448], [8.56476, 2.975949, 3.874706], [8.25255, 2.039318, 13.949689], [2.171818, 3.233783, 13.949689], [9.954582, 4.295194, 14.193431], [6.683571, -0.170282, 13.949689], [0.602839, 1.024183, 13.949689], [1.945682, 5.154667, 12.052995], [4.146263, 3.435722, 12.052995], [6.331666, 1.813182, 12.052995], [8.57286, 0.150028, 11.990302], [8.050611, 4.013763, 12.052995], [6.626639, -0.1281, 10.085548], [0.560657, 0.967251, 10.085548], [8.294732, 2.09625, 10.085548], [2.22875, 3.191601, 10.085548], [9.954582, 4.295194, 10.085548], [8.57286, 0.150028, 8.180794], [2.523723, 1.250319, 8.118101], [1.945682, 5.154667, 8.118101], [4.146263, 3.435722, 8.118101], [6.331666, 1.813182, 8.118101], [2.171818, 3.233783, 6.221407], [9.954582, 4.295194, 5.977665], [6.683571, -0.170282, 6.221407], [0.602839, 1.024183, 6.221407], [8.25255, 2.039318, 6.221407], [3.037872, 0.212505, 16.29639], [8.635337, 5.685017, 16.29639], [5.74694, 0.141928, 16.29639], [5.817517, 2.850996, 16.29639], [5.809416, 5.676916, 16.052648], [4.427694, 1.53175, 18.255777], [7.205332, -1.20429, 18.193083], [4.455098, 7.044445, 18.193083], [7.163735, 4.309388, 18.193083], [4.4135, -1.259097, 18.193083], [5.81793, 2.921851, 0.010565], [5.809416, 5.676916, 0.010565], [3.037459, 0.14165, 0.010565], [8.564482, 5.68543, 0.010565], [5.817795, 0.141515, 0.010565], [7.163735, 4.309388, 1.978013], [4.4135, -1.259097, 1.978013], [4.427694, 1.53175, 1.915319], [7.205332, -1.20429, 1.978013], [4.455098, 7.044445, 1.978013], [8.635337, 5.685017, 3.874706], [5.74694, 0.141928, 3.874706], [0.290629, 0.087552, 3.874706], [5.809416, 5.676916, 4.118448], [3.037872, 0.212505, 3.874706], [2.725662, -0.724126, 13.949689], [7.698706, 5.997227, 13.949689], [4.427694, 1.53175, 14.193431], [3.920127, 5.356606, 13.949689], [6.129727, 3.787627, 13.949689], [4.709126, -0.372221, 12.052995], [6.909707, -2.091166, 12.052995], [3.568222, 7.34007, 12.052995], [5.809416, 5.676916, 11.990302], [2.523723, 1.250319, 12.052995], [3.863195, 5.398788, 10.085548], [6.087545, 3.730695, 10.085548], [2.767844, -0.667194, 10.085548], [7.755638, 5.955045, 10.085548], [4.427694, 1.53175, 10.085548], [5.809416, 5.676916, 8.180794], [8.050611, 4.013763, 8.118101], [4.709126, -0.372221, 8.118101], [6.909707, -2.091166, 8.118101], [3.568222, 7.34007, 8.118101], [7.698706, 5.997227, 6.221407], [4.427694, 1.53175, 5.977665], [3.920127, 5.356606, 6.221407], [6.129727, 3.787627, 6.221407], [2.725662, -0.724126, 6.221407]]}, "relaxed_by_dft_angstrom": {"symbols": ["Pd", "Pd", "Pd", "Pd", "Pd", "Pd", "Pd", "Pd", "Pd", "Pd", "Pd", "Pd", "Pd", "Pd", "Pd", "Pd", "Pd", "Pd", "Pd", "Pd", "Pd", "Pd", "Pd", "Pd", "Pd", "Pd", "Pd", "Pd", "Pd", "Pd", "Pd", "Pd", "Pd", "Pd", "Pd", "Pd", "Pd", "Pd", "Pd", "Pd", "Pd", "Pd", "Pd", "Pd", "Pd", "Pd", "Pd", "Pd", "Pd", "Pd", "Pd", "Pd", "Pd", "Pd", "Pd", "Pd", "Pd", "Pd", "Pd", "Pd", "Pd", "Pd", "Pd", "Pd", "Pd", "Pd", "Pd", "Pd", "Pd", "Pd", "Pd", "Pd", "Pd", "Pd", "Pd", "Pd", "Pd", "Pd", "Pd", "Pd", "Pd", "Pd", "Pd", "Pd", "Pd", "Pd", "Pd", "Pd", "Pd", "Pd", "Pd", "Pd", "Pd", "Pd", "Pd", "Pd", "Pd", "Pd", "Pd", "Pd"], "cell": [[8.290332, -2.763444, 0.0], [2.763444, 8.290332, 0.0], [0.0, 0.0, 20.149965]], "positions": [[8.561936, 2.984952, 16.293233], [3.117452, 2.924397, 16.293233], [2.974493, 5.665992, 16.293233], [0.293453, 0.078549, 16.293233], [8.57286, 0.150028, 16.050389], [9.954582, 4.295194, 18.257148], [4.439693, 4.324836, 18.194437], [7.22078, 1.519752, 18.194437], [1.634609, 1.543749, 18.194437], [1.652252, 4.265553, 18.194437], [0.287101, 0.160391, 0.010565], [8.57286, 0.150028, 0.010565], [8.568288, 2.90311, 0.010565], [3.03561, 2.918045, 0.010565], [3.056334, 5.672344, 0.010565], [1.634609, 1.543749, 1.976659], [1.652252, 4.265553, 1.976659], [9.954582, 4.295194, 1.913948], [4.439693, 4.324836, 1.976659], [7.22078, 1.519752, 1.976659], [3.117452, 2.924397, 3.877863], [2.974493, 5.665992, 3.877863], [5.820341, 2.841993, 3.877863], [8.57286, 0.150028, 4.120707], [8.561936, 2.984952, 3.877863], [8.244889, 2.03381, 13.952845], [2.16631, 3.241444, 13.952845], [9.954582, 4.295194, 14.19569], [6.689079, -0.177943, 13.952845], [0.6105, 1.029691, 13.952845], [1.948781, 5.15514, 12.051642], [4.143164, 3.435249, 12.051642], [6.331193, 1.816281, 12.051642], [8.57286, 0.150028, 11.988931], [8.051084, 4.010664, 12.051642], [6.627417, -0.123757, 10.085548], [0.556313, 0.968029, 10.085548], [8.299075, 2.095472, 10.085548], [2.227972, 3.187257, 10.085548], [9.954582, 4.295194, 10.085548], [8.57286, 0.150028, 8.182165], [2.524196, 1.24722, 8.119454], [1.948781, 5.15514, 8.119454], [4.143164, 3.435249, 8.119454], [6.331193, 1.816281, 8.119454], [2.16631, 3.241444, 6.21825], [9.954582, 4.295194, 5.975406], [6.689079, -0.177943, 6.21825], [0.6105, 1.029691, 6.21825], [8.244889, 2.03381, 6.21825], [3.035048, 0.221508, 16.293233], [8.64434, 5.687841, 16.293233], [5.737937, 0.139104, 16.293233], [5.820341, 2.841993, 16.293233], [5.809416, 5.676916, 16.050389], [4.427694, 1.53175, 18.257148], [7.203137, -1.202052, 18.194437], [4.457336, 7.04664, 18.194437], [7.161497, 4.307193, 18.194437], [4.415696, -1.261335, 18.194437], [5.813989, 2.923835, 0.010565], [5.809416, 5.676916, 0.010565], [3.0414, 0.139666, 0.010565], [8.562498, 5.681489, 0.010565], [5.819778, 0.145456, 0.010565], [7.161497, 4.307193, 1.976659], [4.415696, -1.261335, 1.976659], [4.427694, 1.53175, 1.913948], [7.203137, -1.202052, 1.976659], [4.457336, 7.04664, 1.976659], [8.64434, 5.687841, 3.877863], [5.737937, 0.139104, 3.877863], [0.293453, 0.078549, 3.877863], [5.809416, 5.676916, 4.120707], [3.035048, 0.221508, 3.877863], [2.718001, -0.729634, 13.952845], [7.693198, 6.004888, 13.952845], [4.427694, 1.53175, 14.19569], [3.925635, 5.348945, 13.952845], [6.137388, 3.793135, 13.952845], [4.712225, -0.371748, 12.051642], [6.906608, -2.091639, 12.051642], [3.567749, 7.343169, 12.051642], [5.809416, 5.676916, 11.988931], [2.524196, 1.24722, 12.051642], [3.863973, 5.403131, 10.085548], [6.083201, 3.731473, 10.085548], [2.772187, -0.667972, 10.085548], [7.75486, 5.950701, 10.085548], [4.427694, 1.53175, 10.085548], [5.809416, 5.676916, 8.182165], [8.051084, 4.010664, 8.119454], [4.712225, -0.371748, 8.119454], [6.906608, -2.091639, 8.119454], [3.567749, 7.343169, 8.119454], [7.693198, 6.004888, 6.21825], [4.427694, 1.53175, 5.975406], [3.925635, 5.348945, 6.21825], [6.137388, 3.793135, 6.21825], [2.718001, -0.729634, 6.21825]]}}, {"cell": "Σ5(100) twist boundary with one O", "site": "interstitial, 4 neighbours at 1.99 Å and the next at 3.28", "energy_from_the_grain_eV": -0.789, "k_mesh": [4, 4, 2], "energy_eV": -699132.2593988316, "stress_GPa": [[0.8088, 0.1271, -0.0], [0.1271, 1.1476, -0.0], [-0.0, -0.0, -1.2789]], "total_site_moment_bohr_magnetons": 0.0, "start_made_by": "relaxation in the learned potential PET-OMat", "start_angstrom": {"symbols": ["Pd", "Pd", "Pd", "Pd", "Pd", "Pd", "Pd", "Pd", "Pd", "Pd", "Pd", "Pd", "Pd", "Pd", "Pd", "Pd", "Pd", "Pd", "Pd", "Pd", "Pd", "Pd", "Pd", "Pd", "Pd", "Pd", "Pd", "Pd", "Pd", "Pd", "Pd", "Pd", "Pd", "Pd", "Pd", "Pd", "Pd", "Pd", "Pd", "Pd", "Pd", "Pd", "Pd", "Pd", "Pd", "Pd", "Pd", "Pd", "Pd", "Pd", "Pd", "Pd", "Pd", "Pd", "Pd", "Pd", "Pd", "Pd", "Pd", "Pd", "Pd", "Pd", "Pd", "Pd", "Pd", "Pd", "Pd", "Pd", "Pd", "Pd", "Pd", "Pd", "Pd", "Pd", "Pd", "Pd", "Pd", "Pd", "Pd", "Pd", "Pd", "Pd", "Pd", "Pd", "Pd", "Pd", "Pd", "Pd", "Pd", "Pd", "Pd", "Pd", "Pd", "Pd", "Pd", "Pd", "Pd", "Pd", "Pd", "Pd", "O"], "cell": [[8.290332, -2.763444, 0.0], [2.763444, 8.290332, 0.0], [0.0, 0.0, 20.149965]], "positions": [[8.56367, 2.990348, 16.292472], [3.121089, 2.927049, 16.292543], [2.973912, 5.669043, 16.292543], [0.296185, 0.07952, 16.293513], [8.574703, 0.150073, 16.049884], [9.958348, 4.296002, 18.248669], [4.439606, 4.332687, 18.183561], [7.225267, 1.517552, 18.179718], [1.637827, 1.543319, 18.190247], [1.655395, 4.263405, 18.183561], [0.291481, 0.156759, 0.00835], [8.584961, 0.145024, -0.00312], [8.566555, 2.897718, -0.01995], [3.04056, 2.922196, -0.00272], [3.05444, 5.673896, -0.00272], [1.645945, 1.542793, 1.984509], [1.656522, 4.263511, 1.956555], [9.921871, 4.277646, 1.878917], [4.438479, 4.332581, 1.956555], [7.238019, 1.52948, 1.942631], [3.138422, 2.954655, 3.876334], [2.956579, 5.641437, 3.876334], [5.832885, 2.833037, 3.876406], [8.58551, 0.208503, 4.103255], [8.552448, 2.999611, 3.876406], [8.245056, 2.034502, 13.962339], [2.16603, 3.245401, 13.962269], [9.958046, 4.300103, 14.204927], [6.691032, -0.178131, 13.960724], [0.614119, 1.033325, 13.961298], [1.9546, 5.161023, 12.071251], [4.140401, 3.43507, 12.071251], [6.327322, 1.816866, 12.075094], [8.577405, 0.153173, 12.006143], [8.058011, 4.015782, 12.075094], [6.625876, -0.113612, 10.120419], [0.564012, 0.974356, 10.096496], [8.302941, 2.106875, 10.124796], [2.227542, 3.193201, 10.107567], [9.969282, 4.297988, 10.107967], [8.559237, 0.189743, 8.225929], [2.515594, 1.252911, 8.120336], [1.955439, 5.160262, 8.148291], [4.139562, 3.43583, 8.148291], [6.324278, 1.83406, 8.162214], [2.168728, 3.277885, 6.228511], [9.931634, 4.246875, 6.001591], [6.612019, -0.119274, 6.256869], [0.481348, 1.154422, 6.280523], [8.23052, 2.033824, 6.228439], [3.035372, 0.22624, 16.293513], [8.648032, 5.692869, 16.294087], [5.737301, 0.139779, 16.294087], [5.821663, 2.8423, 16.292472], [5.81063, 5.682575, 16.049884], [4.426985, 1.536646, 18.248669], [7.208969, -1.203183, 18.189114], [4.457174, 7.052773, 18.190247], [7.160066, 4.315096, 18.179718], [4.41292, -1.254501, 18.189114], [5.818778, 2.93493, -0.01995], [5.800372, 5.687624, -0.00312], [3.040076, 0.149001, 0.00835], [8.557195, 5.680348, -0.015573], [5.828137, 0.1523, -0.015573], [7.147314, 4.303168, 1.942631], [4.422572, -1.249546, 1.935899], [4.463462, 1.555002, 1.878917], [7.199317, -1.208138, 1.935899], [4.449056, 7.053299, 1.984509], [8.549507, 5.693192, 3.847977], [5.835826, 0.139457, 3.847977], [0.11731, 0.062305, 3.824322], [5.799823, 5.624145, 4.103255], [3.214247, 0.243455, 3.824322], [2.717438, -0.727565, 13.961298], [7.694301, 6.010779, 13.960724], [4.427287, 1.532545, 14.204927], [3.928971, 5.350691, 13.962269], [6.140277, 3.798146, 13.962339], [4.70792, -0.3695, 12.065699], [6.913969, -2.088184, 12.065699], [3.572598, 7.347631, 12.064565], [5.807928, 5.679475, 12.006143], [2.522403, 1.248461, 12.064565], [3.867459, 5.40289, 10.107567], [6.082391, 3.725773, 10.124796], [2.767544, -0.668596, 10.096496], [7.759457, 5.946259, 10.120419], [4.416051, 1.53466, 10.107967], [5.826096, 5.642905, 8.225929], [8.061055, 3.998588, 8.162214], [4.712668, -0.379254, 8.168946], [6.909221, -2.07843, 8.168946], [3.579407, 7.343181, 8.120336], [7.773314, 5.951922, 6.256869], [4.453699, 1.585773, 6.001591], [3.926273, 5.318207, 6.228511], [6.154813, 3.798824, 6.228439], [2.850209, -0.848662, 6.280523], [1.665779, 0.15288, 5.052423]]}, "relaxed_by_dft_angstrom": {"symbols": ["Pd", "Pd", "Pd", "Pd", "Pd", "Pd", "Pd", "Pd", "Pd", "Pd", "Pd", "Pd", "Pd", "Pd", "Pd", "Pd", "Pd", "Pd", "Pd", "Pd", "Pd", "Pd", "Pd", "Pd", "Pd", "Pd", "Pd", "Pd", "Pd", "Pd", "Pd", "Pd", "Pd", "Pd", "Pd", "Pd", "Pd", "Pd", "Pd", "Pd", "Pd", "Pd", "Pd", "Pd", "Pd", "Pd", "Pd", "Pd", "Pd", "Pd", "Pd", "Pd", "Pd", "Pd", "Pd", "Pd", "Pd", "Pd", "Pd", "Pd", "Pd", "Pd", "Pd", "Pd", "Pd", "Pd", "Pd", "Pd", "Pd", "Pd", "Pd", "Pd", "Pd", "Pd", "Pd", "Pd", "Pd", "Pd", "Pd", "Pd", "Pd", "Pd", "Pd", "Pd", "Pd", "Pd", "Pd", "Pd", "Pd", "Pd", "Pd", "Pd", "Pd", "Pd", "Pd", "Pd", "Pd", "Pd", "Pd", "Pd", "O"], "cell": [[8.290332, -2.763444, 0.0], [2.763444, 8.290332, 0.0], [0.0, 0.0, 20.149965]], "positions": [[8.563433, 2.989844, 16.292227], [3.121264, 2.926844, 16.292306], [2.973737, 5.669248, 16.292306], [0.293978, 0.079008, 16.293156], [8.576167, 0.15007, 16.050497], [9.957466, 4.29526, 18.249214], [4.439471, 4.332058, 18.182119], [7.22554, 1.515092, 18.179245], [1.639327, 1.542362, 18.188591], [1.655529, 4.264034, 18.182119], [0.29344, 0.154664, 0.012672], [8.589499, 0.14229, -0.005815], [8.565896, 2.896966, -0.020849], [3.043133, 2.922364, -0.00254], [3.051868, 5.673728, -0.00254], [1.649496, 1.541017, 1.993883], [1.658055, 4.260988, 1.956035], [9.915496, 4.274792, 1.87956], [4.436945, 4.335104, 1.956035], [7.239781, 1.529439, 1.938106], [3.141274, 2.951948, 3.879038], [2.953727, 5.644144, 3.879038], [5.832452, 2.838574, 3.875075], [8.590064, 0.210413, 4.096618], [8.552881, 2.994074, 3.875075], [8.245168, 2.035048, 13.962584], [2.165769, 3.245343, 13.962505], [9.959219, 4.299227, 14.204315], [6.689422, -0.176788, 13.959675], [0.612661, 1.035057, 13.961655], [1.954331, 5.160438, 12.072693], [4.14067, 3.435654, 12.072693], [6.325629, 1.815063, 12.075566], [8.577145, 0.154296, 12.005597], [8.059704, 4.017585, 12.075566], [6.623456, -0.114014, 10.121006], [0.566837, 0.974856, 10.092174], [8.302865, 2.107873, 10.125696], [2.225585, 3.194879, 10.107386], [9.974553, 4.297452, 10.110661], [8.555849, 0.195852, 8.225286], [2.511687, 1.25362, 8.110963], [1.958179, 5.161359, 8.148811], [4.136822, 3.434733, 8.148811], [6.322844, 1.835085, 8.166741], [2.164823, 3.277432, 6.225808], [9.934131, 4.242614, 6.008228], [6.600111, -0.106687, 6.263533], [0.466469, 1.164341, 6.274516], [8.234188, 2.037995, 6.229771], [3.037578, 0.226752, 16.293156], [8.645937, 5.69276, 16.295136], [5.739395, 0.139888, 16.295136], [5.821899, 2.842804, 16.292227], [5.809166, 5.682578, 16.050497], [4.427867, 1.537388, 18.249214], [7.210445, -1.206177, 18.189767], [4.455673, 7.05373, 18.188591], [7.159793, 4.317556, 18.179245], [4.411444, -1.251507, 18.189767], [5.819437, 2.935682, -0.020849], [5.795834, 5.690358, -0.005815], [3.038117, 0.151096, 0.012672], [8.555501, 5.682121, -0.01616], [5.829832, 0.150527, -0.01616], [7.145552, 4.303209, 1.938106], [4.421843, -1.245033, 1.932087], [4.469837, 1.557856, 1.87956], [7.200046, -1.212651, 1.932087], [4.445505, 7.055075, 1.993883], [8.532429, 5.690266, 3.841313], [5.852904, 0.142382, 3.841313], [0.099454, 0.063297, 3.83033], [5.795269, 5.622235, 4.096618], [3.232103, 0.242463, 3.83033], [2.718896, -0.729297, 13.961655], [7.695911, 6.009436, 13.959675], [4.426114, 1.533421, 14.204315], [3.929232, 5.350749, 13.962505], [6.140165, 3.7976, 13.962584], [4.704943, -0.37101, 12.065044], [6.916946, -2.086674, 12.065044], [3.574373, 7.347497, 12.06622], [5.808188, 5.678352, 12.005597], [2.520628, 1.248595, 12.06622], [3.869416, 5.401213, 10.107386], [6.082468, 3.724775, 10.125696], [2.76472, -0.669096, 10.092174], [7.761877, 5.946662, 10.121006], [4.41078, 1.535196, 10.110661], [5.829484, 5.636796, 8.225286], [8.062489, 3.997563, 8.166741], [4.709378, -0.382428, 8.172759], [6.912511, -2.075256, 8.172759], [3.583314, 7.342472, 8.110963], [7.785222, 5.939335, 6.263533], [4.451202, 1.590034, 6.008228], [3.930178, 5.31866, 6.225808], [6.151145, 3.794653, 6.229771], [2.865088, -0.858581, 6.274516], [1.665778, 0.15288, 5.052423]]}}, {"cell": "Σ5(100) twist boundary with one O", "site": "interstitial, with like sites only 2.14 Å apart, 4 neighbours at 2.01–2.02 Å and the next at 2.99", "energy_from_the_grain_eV": -0.682, "k_mesh": [4, 4, 2], "energy_eV": -699132.1491518285, "stress_GPa": [[1.1266, -0.0776, -0.4194], [-0.0776, 0.8927, -0.2411], [-0.4194, -0.2411, -1.3524]], "total_site_moment_bohr_magnetons": 0.0, "start_made_by": "relaxation in the learned potential PET-OMat", "start_angstrom": {"symbols": ["Pd", "Pd", "Pd", "Pd", "Pd", "Pd", "Pd", "Pd", "Pd", "Pd", "Pd", "Pd", "Pd", "Pd", "Pd", "Pd", "Pd", "Pd", "Pd", "Pd", "Pd", "Pd", "Pd", "Pd", "Pd", "Pd", "Pd", "Pd", "Pd", "Pd", "Pd", "Pd", "Pd", "Pd", "Pd", "Pd", "Pd", "Pd", "Pd", "Pd", "Pd", "Pd", "Pd", "Pd", "Pd", "Pd", "Pd", "Pd", "Pd", "Pd", "Pd", "Pd", "Pd", "Pd", "Pd", "Pd", "Pd", "Pd", "Pd", "Pd", "Pd", "Pd", "Pd", "Pd", "Pd", "Pd", "Pd", "Pd", "Pd", "Pd", "Pd", "Pd", "Pd", "Pd", "Pd", "Pd", "Pd", "Pd", "Pd", "Pd", "Pd", "Pd", "Pd", "Pd", "Pd", "Pd", "Pd", "Pd", "Pd", "Pd", "Pd", "Pd", "Pd", "Pd", "Pd", "Pd", "Pd", "Pd", "Pd", "Pd", "O"], "cell": [[8.290332, -2.763444, 0.0], [2.763444, 8.290332, 0.0], [0.0, 0.0, 20.149965]], "positions": [[8.482592, 2.958292, 16.30671], [3.05102, 2.873245, 16.323452], [2.902145, 5.616215, 16.280246], [0.221669, 0.053052, 16.304839], [8.534487, 0.135363, 16.06838], [9.88177, 4.251221, 18.257571], [4.361089, 4.288003, 18.197118], [7.139189, 1.473748, 18.190032], [1.557088, 1.502997, 18.208485], [1.573142, 4.229471, 18.198178], [0.196986, 0.115593, 0.000809], [8.482021, 0.107739, 0.004872], [8.474612, 2.854319, 0.005129], [2.953705, 2.875737, 0.007897], [2.964556, 5.629589, -0.001582], [1.538452, 1.502316, 1.946048], [1.552696, 4.237437, 1.956622], [9.860814, 4.241398, 1.906645], [4.329532, 4.290376, 1.963114], [7.118799, 1.443934, 1.978206], [2.989447, 2.894722, 3.829521], [2.8585, 5.630788, 3.905579], [5.687016, 2.787765, 3.857688], [8.52491, 0.113018, 4.090068], [8.439833, 2.905685, 3.868476], [8.321966, 2.058545, 13.952189], [2.239191, 3.292084, 13.968933], [9.987143, 4.317636, 14.214395], [6.750177, -0.131451, 13.974841], [0.69722, 1.062493, 14.004326], [2.030939, 5.202983, 12.078876], [4.230549, 3.477685, 12.080563], [6.407285, 1.861338, 12.073192], [8.654459, 0.174524, 12.02752], [8.121242, 4.061502, 12.079816], [6.734885, -0.088879, 10.133154], [0.650628, 0.997543, 10.127492], [8.399167, 2.140503, 10.138866], [2.318517, 3.229659, 10.136196], [10.031671, 4.357566, 10.125301], [8.713508, 0.161329, 8.229277], [2.604271, 1.258345, 8.139844], [2.014606, 5.217529, 8.178639], [4.162178, 3.540724, 8.195539], [6.541809, 1.826884, 8.223501], [2.233091, 3.250334, 6.232898], [9.976023, 4.368394, 5.998743], [6.862202, -0.053216, 6.235861], [0.702649, 1.039395, 6.195802], [8.443469, 2.088711, 6.268341], [2.958532, 0.195266, 16.31287], [8.576694, 5.63776, 16.324918], [5.664251, 0.089723, 16.279381], [5.746874, 2.816743, 16.3014], [5.770852, 5.660382, 16.072314], [4.361055, 1.488217, 18.262131], [7.125105, -1.237774, 18.194797], [4.37794, 7.002264, 18.192303], [7.078757, 4.262203, 18.208118], [4.339251, -1.298483, 18.203483], [5.72386, 2.871553, 0.011855], [5.717225, 5.633456, 0.009483], [2.95926, 0.098487, 0.006741], [8.475354, 5.628774, 0.006149], [5.737127, 0.093963, 0.009079], [7.053821, 4.236148, 1.95912], [4.32767, -1.307145, 1.956908], [4.348755, 1.477233, 1.917155], [7.106662, -1.269413, 1.970639], [4.343282, 7.013616, 1.955577], [8.509565, 5.560907, 3.850903], [5.684038, 0.004342, 3.905953], [0.184759, 0.058378, 3.869767], [5.675783, 5.705996, 4.020477], [2.923603, 0.186524, 3.844021], [2.79956, -0.70276, 13.959046], [7.757109, 6.05553, 13.973566], [4.464492, 1.555241, 14.205786], [3.993708, 5.393488, 13.977534], [6.219421, 3.821744, 13.995635], [4.793304, -0.333675, 12.067673], [6.988516, -2.054058, 12.095406], [3.643263, 7.388798, 12.088935], [5.883447, 5.714498, 12.01807], [2.604015, 1.284355, 12.079195], [3.945887, 5.461197, 10.120904], [6.174736, 3.796199, 10.111781], [2.855299, -0.635196, 10.108314], [7.837294, 6.008485, 10.110861], [4.514433, 1.573679, 10.113034], [5.905566, 5.722277, 8.16462], [8.143633, 4.114405, 8.141203], [4.809621, -0.30443, 8.156865], [7.014226, -2.012978, 8.145364], [3.637501, 7.378737, 8.143659], [7.863186, 6.277891, 6.193591], [4.303039, 1.375436, 5.803168], [3.946236, 5.381136, 6.220758], [6.556595, 4.078373, 5.948678], [2.731878, -0.769728, 6.210834], [5.386352, 2.698082, 6.845604]]}, "relaxed_by_dft_angstrom": {"symbols": ["Pd", "Pd", "Pd", "Pd", "Pd", "Pd", "Pd", "Pd", "Pd", "Pd", "Pd", "Pd", "Pd", "Pd", "Pd", "Pd", "Pd", "Pd", "Pd", "Pd", "Pd", "Pd", "Pd", "Pd", "Pd", "Pd", "Pd", "Pd", "Pd", "Pd", "Pd", "Pd", "Pd", "Pd", "Pd", "Pd", "Pd", "Pd", "Pd", "Pd", "Pd", "Pd", "Pd", "Pd", "Pd", "Pd", "Pd", "Pd", "Pd", "Pd", "Pd", "Pd", "Pd", "Pd", "Pd", "Pd", "Pd", "Pd", "Pd", "Pd", "Pd", "Pd", "Pd", "Pd", "Pd", "Pd", "Pd", "Pd", "Pd", "Pd", "Pd", "Pd", "Pd", "Pd", "Pd", "Pd", "Pd", "Pd", "Pd", "Pd", "Pd", "Pd", "Pd", "Pd", "Pd", "Pd", "Pd", "Pd", "Pd", "Pd", "Pd", "Pd", "Pd", "Pd", "Pd", "Pd", "Pd", "Pd", "Pd", "Pd", "O"], "cell": [[8.290332, -2.763444, 0.0], [2.763444, 8.290332, 0.0], [0.0, 0.0, 20.149965]], "positions": [[8.483118, 2.960318, 16.30621], [3.051637, 2.873562, 16.324804], [2.903808, 5.616095, 16.282339], [0.221737, 0.056334, 16.30736], [8.541176, 0.139527, 16.068726], [9.88214, 4.252256, 18.257133], [4.363944, 4.28935, 18.195436], [7.137994, 1.473683, 18.188726], [1.558667, 1.504649, 18.208939], [1.572148, 4.231966, 18.196818], [0.199266, 0.114549, -0.000802], [8.483621, 0.10662, 0.001874], [8.473008, 2.853406, 0.005132], [2.956977, 2.877492, 0.006389], [2.965074, 5.627418, -0.006612], [1.538906, 1.501267, 1.943685], [1.554241, 4.236493, 1.953501], [9.867258, 4.237748, 1.903431], [4.330444, 4.291968, 1.963244], [7.118247, 1.439393, 1.977435], [2.981868, 2.890635, 3.826668], [2.863731, 5.62551, 3.913562], [5.684281, 2.797469, 3.858658], [8.527478, 0.112141, 4.093107], [8.446655, 2.89301, 3.857837], [8.322604, 2.058232, 13.95162], [2.236835, 3.289522, 13.970752], [9.980793, 4.312316, 14.217998], [6.746729, -0.127496, 13.977953], [0.692615, 1.061331, 14.006312], [2.02944, 5.199887, 12.079596], [4.230491, 3.475378, 12.080243], [6.405486, 1.859982, 12.072796], [8.654036, 0.176174, 12.030243], [8.119423, 4.063743, 12.079882], [6.737371, -0.092501, 10.13721], [0.647703, 0.997885, 10.127781], [8.399422, 2.134952, 10.1418], [2.317289, 3.230179, 10.137044], [10.028172, 4.359232, 10.124838], [8.714047, 0.159146, 8.226075], [2.606307, 1.261869, 8.143478], [2.012728, 5.221015, 8.180617], [4.171611, 3.538687, 8.194886], [6.535046, 1.820433, 8.227458], [2.240554, 3.251352, 6.239456], [9.972805, 4.364583, 6.00485], [6.847168, -0.032122, 6.237337], [0.691766, 1.04481, 6.196083], [8.454921, 2.096162, 6.269771], [2.959532, 0.198259, 16.313129], [8.577352, 5.636748, 16.326418], [5.665472, 0.089658, 16.28257], [5.746784, 2.819591, 16.30045], [5.778655, 5.664097, 16.073151], [4.362274, 1.48937, 18.262207], [7.127183, -1.237245, 18.193405], [4.379509, 7.002853, 18.190423], [7.080205, 4.263005, 18.208629], [4.340015, -1.29593, 18.204706], [5.725046, 2.871739, 0.011544], [5.719195, 5.635795, 0.009896], [2.958727, 0.101751, 0.009353], [8.4783, 5.628052, 0.006545], [5.73702, 0.091493, 0.010172], [7.05668, 4.23353, 1.956838], [4.330508, -1.306199, 1.95431], [4.349627, 1.482029, 1.919975], [7.110272, -1.271304, 1.973791], [4.343898, 7.00951, 1.957207], [8.509473, 5.547242, 3.843162], [5.689346, 0.001308, 3.899776], [0.187066, 0.055628, 3.871089], [5.683829, 5.711683, 4.015309], [2.925768, 0.179662, 3.838233], [2.796861, -0.707015, 13.961116], [7.755165, 6.055728, 13.97564], [4.458407, 1.550948, 14.205401], [3.989795, 5.393386, 13.979377], [6.217075, 3.820806, 13.995165], [4.790672, -0.3349, 12.071482], [6.988959, -2.052507, 12.098921], [3.636232, 7.385964, 12.091581], [5.880744, 5.714996, 12.020062], [2.599462, 1.281719, 12.082479], [3.939908, 5.460331, 10.124691], [6.177179, 3.796539, 10.113125], [2.849194, -0.635541, 10.112582], [7.835296, 6.012936, 10.114192], [4.510705, 1.568921, 10.117839], [5.905662, 5.722398, 8.168127], [8.136584, 4.114441, 8.145127], [4.8069, -0.30353, 8.157525], [7.006039, -2.011523, 8.137016], [3.635804, 7.380073, 8.142264], [7.858204, 6.291254, 6.177849], [4.293601, 1.375281, 5.791904], [3.962889, 5.381107, 6.223612], [6.569168, 4.072326, 5.940674], [2.728681, -0.760622, 6.2155], [5.3936, 2.696579, 6.828615]]}}, {"cell": "Σ5(100) twist boundary with one O", "site": "interstitial, with like sites only 2.69 Å apart, 4 neighbours at 1.97–2.00 Å and the next at 3.11", "energy_from_the_grain_eV": -0.629, "k_mesh": [4, 4, 2], "energy_eV": -699132.0903633942, "stress_GPa": [[1.0708, 0.1178, 0.4209], [0.1178, 0.8607, -0.2108], [0.4209, -0.2108, -1.4554]], "total_site_moment_bohr_magnetons": 0.0, "start_made_by": "relaxation in the learned potential PET-OMat", "start_angstrom": {"symbols": ["Pd", "Pd", "Pd", "Pd", "Pd", "Pd", "Pd", "Pd", "Pd", "Pd", "Pd", "Pd", "Pd", "Pd", "Pd", "Pd", "Pd", "Pd", "Pd", "Pd", "Pd", "Pd", "Pd", "Pd", "Pd", "Pd", "Pd", "Pd", "Pd", "Pd", "Pd", "Pd", "Pd", "Pd", "Pd", "Pd", "Pd", "Pd", "Pd", "Pd", "Pd", "Pd", "Pd", "Pd", "Pd", "Pd", "Pd", "Pd", "Pd", "Pd", "Pd", "Pd", "Pd", "Pd", "Pd", "Pd", "Pd", "Pd", "Pd", "Pd", "Pd", "Pd", "Pd", "Pd", "Pd", "Pd", "Pd", "Pd", "Pd", "Pd", "Pd", "Pd", "Pd", "Pd", "Pd", "Pd", "Pd", "Pd", "Pd", "Pd", "Pd", "Pd", "Pd", "Pd", "Pd", "Pd", "Pd", "Pd", "Pd", "Pd", "Pd", "Pd", "Pd", "Pd", "Pd", "Pd", "Pd", "Pd", "Pd", "Pd", "O"], "cell": [[8.290332, -2.763444, 0.0], [2.763444, 8.290332, 0.0], [0.0, 0.0, 20.149965]], "positions": [[8.861982, 2.885874, 16.290446], [3.306325, 2.864335, 16.250991], [3.232294, 5.567872, 16.346343], [0.560097, -0.053809, 16.207356], [8.730296, 0.073892, 16.11152], [10.197058, 4.219688, 18.231502], [4.700557, 4.204631, 18.183014], [7.458412, 1.436314, 18.192352], [1.883106, 1.435697, 18.154852], [1.901434, 4.162104, 18.199027], [0.557963, 0.060294, -0.004707], [8.834974, 0.036908, -0.01551], [8.830049, 2.806094, -0.023128], [3.285739, 2.810136, -0.01888], [3.311719, 5.579815, -0.011767], [1.925361, 1.455651, 1.985443], [1.914911, 4.175976, 1.92744], [10.215566, 4.203873, 1.89895], [4.686373, 4.171673, 1.923306], [7.476996, 1.420113, 1.921996], [3.328809, 2.932442, 3.922366], [3.241252, 5.607696, 3.822992], [6.101773, 2.615416, 3.972573], [8.790941, 0.074214, 4.009837], [8.868752, 2.850759, 3.865371], [7.976835, 2.126752, 14.021759], [2.007237, 3.349008, 14.00991], [9.806532, 4.353914, 14.134353], [6.457565, -0.061548, 13.901919], [0.340878, 1.153294, 13.954692], [1.697847, 5.250793, 12.070915], [3.913283, 3.543048, 12.045855], [6.116231, 1.93635, 12.044415], [8.363478, 0.267291, 12.02216], [7.817094, 4.121717, 12.092474], [6.386831, -0.002592, 10.109693], [0.317663, 1.099985, 10.120407], [8.064251, 2.210813, 10.116412], [1.985422, 3.301585, 10.118567], [9.703457, 4.399831, 10.118765], [8.334129, 0.287794, 8.197296], [2.231578, 1.39106, 8.142707], [1.6879, 5.241984, 8.155652], [3.897477, 3.550741, 8.17684], [6.11126, 1.950407, 8.177766], [1.967265, 3.350147, 6.183099], [9.831526, 4.328405, 6.052208], [6.3875, 0.032656, 6.282234], [0.215822, 1.223606, 6.21378], [7.98978, 2.148605, 6.17284], [3.33431, 0.116503, 16.288653], [8.830724, 5.62869, 16.253206], [5.991311, 0.037034, 16.347154], [6.085274, 2.709645, 16.209704], [5.96958, 5.601164, 16.118226], [4.662677, 1.449404, 18.231658], [7.466572, -1.327704, 18.181778], [4.700034, 6.968618, 18.203289], [7.408687, 4.204099, 18.159221], [4.663977, -1.365311, 18.211962], [6.071453, 2.816101, -0.026296], [6.064182, 5.567282, 0.003973], [3.303721, 0.048612, 0.004755], [8.822772, 5.567566, -0.009064], [6.078594, 0.037949, -0.012248], [7.43706, 4.148987, 1.944146], [4.688331, -1.37854, 1.937816], [4.703996, 1.453542, 1.893113], [7.497615, -1.345329, 1.932437], [4.714448, 6.973026, 1.962743], [8.893716, 5.565115, 3.87527], [6.0957, -0.020643, 3.785589], [0.576801, -0.000623, 3.946178], [5.991523, 5.33648, 3.911547], [3.393358, 0.246297, 3.860878], [2.453082, -0.635752, 14.015811], [7.529006, 6.115567, 14.011793], [4.279104, 1.588094, 14.132452], [3.698585, 5.467344, 13.900756], [5.866246, 3.919132, 13.958015], [4.458139, -0.277507, 12.059842], [6.667087, -1.984058, 12.047628], [3.356014, 7.460698, 12.041912], [5.605213, 5.794639, 12.01055], [2.294585, 1.355456, 12.087582], [3.635672, 5.513688, 10.107626], [5.860495, 3.861421, 10.102306], [2.53185, -0.554525, 10.094646], [7.512362, 6.065921, 10.093535], [4.179384, 1.640254, 10.104328], [5.591888, 5.799338, 8.167899], [7.827607, 4.120497, 8.12197], [4.42723, -0.260373, 8.131063], [6.668081, -1.953821, 8.178901], [3.301909, 7.465613, 8.192803], [7.651793, 6.036627, 6.209701], [4.210124, 1.671327, 6.106424], [3.668114, 5.433815, 6.299334], [5.856747, 3.884798, 6.236061], [2.250476, -0.493329, 6.237483], [3.546312, -1.366235, 5.039525]]}, "relaxed_by_dft_angstrom": {"symbols": ["Pd", "Pd", "Pd", "Pd", "Pd", "Pd", "Pd", "Pd", "Pd", "Pd", "Pd", "Pd", "Pd", "Pd", "Pd", "Pd", "Pd", "Pd", "Pd", "Pd", "Pd", "Pd", "Pd", "Pd", "Pd", "Pd", "Pd", "Pd", "Pd", "Pd", "Pd", "Pd", "Pd", "Pd", "Pd", "Pd", "Pd", "Pd", "Pd", "Pd", "Pd", "Pd", "Pd", "Pd", "Pd", "Pd", "Pd", "Pd", "Pd", "Pd", "Pd", "Pd", "Pd", "Pd", "Pd", "Pd", "Pd", "Pd", "Pd", "Pd", "Pd", "Pd", "Pd", "Pd", "Pd", "Pd", "Pd", "Pd", "Pd", "Pd", "Pd", "Pd", "Pd", "Pd", "Pd", "Pd", "Pd", "Pd", "Pd", "Pd", "Pd", "Pd", "Pd", "Pd", "Pd", "Pd", "Pd", "Pd", "Pd", "Pd", "Pd", "Pd", "Pd", "Pd", "Pd", "Pd", "Pd", "Pd", "Pd", "Pd", "O"], "cell": [[8.290332, -2.763444, 0.0], [2.763444, 8.290332, 0.0], [0.0, 0.0, 20.149965]], "positions": [[8.861632, 2.877961, 16.290945], [3.298428, 2.863632, 16.25265], [3.225326, 5.568078, 16.346511], [0.556616, -0.050571, 16.210002], [8.717763, 0.0801, 16.112287], [10.190741, 4.219766, 18.231258], [4.697094, 4.203549, 18.182278], [7.454536, 1.433161, 18.194402], [1.880712, 1.437949, 18.149795], [1.896231, 4.163602, 18.199346], [0.559397, 0.057875, -0.00407], [8.834329, 0.034213, -0.016408], [8.823989, 2.809752, -0.022898], [3.284128, 2.812566, -0.022227], [3.307202, 5.579863, -0.013247], [1.928113, 1.463652, 1.987647], [1.910626, 4.176655, 1.926094], [10.210322, 4.204055, 1.900198], [4.685907, 4.167569, 1.919933], [7.476707, 1.41778, 1.91827], [3.32357, 2.93685, 3.921752], [3.246279, 5.614921, 3.816945], [6.099457, 2.624475, 3.96422], [8.781856, 0.073235, 4.010331], [8.875902, 2.841097, 3.86854], [7.983958, 2.131679, 14.016832], [2.011431, 3.348991, 14.011545], [9.820229, 4.350526, 14.134488], [6.463472, -0.055495, 13.89938], [0.33451, 1.15119, 13.955637], [1.699953, 5.247617, 12.069726], [3.9181, 3.538839, 12.046582], [6.11875, 1.936637, 12.043724], [8.366034, 0.267072, 12.021069], [7.821106, 4.125941, 12.096916], [6.38485, -0.006343, 10.112109], [0.326732, 1.100047, 10.12318], [8.062693, 2.211448, 10.116597], [1.989711, 3.300919, 10.118952], [9.707738, 4.400507, 10.123293], [8.336175, 0.288964, 8.199176], [2.226082, 1.39444, 8.136543], [1.687917, 5.237751, 8.158761], [3.903793, 3.550564, 8.175786], [6.113198, 1.946903, 8.178247], [1.976888, 3.35363, 6.178764], [9.841919, 4.323928, 6.052298], [6.379357, 0.036328, 6.287364], [0.201193, 1.221634, 6.216852], [7.991376, 2.149169, 6.176512], [3.338342, 0.109971, 16.290483], [8.823467, 5.628064, 16.25347], [5.9899, 0.036909, 16.350473], [6.082346, 2.713148, 16.214153], [5.95478, 5.608961, 16.117353], [4.659758, 1.450051, 18.232631], [7.464937, -1.333318, 18.182003], [4.694339, 6.967791, 18.200276], [7.405603, 4.208788, 18.15423], [4.657679, -1.364231, 18.211586], [6.072188, 2.816106, -0.030756], [6.058908, 5.569826, 0.00408], [3.296339, 0.051378, 0.006365], [8.818164, 5.570386, -0.006927], [6.072592, 0.031373, -0.012503], [7.431645, 4.148383, 1.945787], [4.67687, -1.376736, 1.940342], [4.704628, 1.460551, 1.889612], [7.496579, -1.34888, 1.932266], [4.712083, 6.972265, 1.967396], [8.874176, 5.564293, 3.873153], [6.099577, -0.018498, 3.778607], [0.575359, 0.007378, 3.94119], [5.96695, 5.33324, 3.924046], [3.413264, 0.242503, 3.861908], [2.457912, -0.632318, 14.01251], [7.534461, 6.117085, 14.011905], [4.292224, 1.585927, 14.134571], [3.704504, 5.469065, 13.897058], [5.861115, 3.915211, 13.958989], [4.457465, -0.278842, 12.060909], [6.672383, -1.984317, 12.048525], [3.359984, 7.458852, 12.040742], [5.608714, 5.793647, 12.011444], [2.298882, 1.358262, 12.093955], [3.641262, 5.50742, 10.108052], [5.867057, 3.861837, 10.101737], [2.530471, -0.555201, 10.091678], [7.514508, 6.068771, 10.092938], [4.179273, 1.638153, 10.101671], [5.598915, 5.800528, 8.16348], [7.836467, 4.120542, 8.126193], [4.422308, -0.267395, 8.125864], [6.678768, -1.956778, 8.186323], [3.301518, 7.462873, 8.193702], [7.681778, 6.030074, 6.209181], [4.21148, 1.669068, 6.114892], [3.675027, 5.440693, 6.304061], [5.857309, 3.885539, 6.235406], [2.241398, -0.498821, 6.222845], [3.565418, -1.364347, 5.041297]]}}, {"cell": "Σ5(100) twist boundary with one O", "site": "in place of one Pd, with the grains slid, 4 neighbours at 2.01–2.10 Å and the next at 2.96", "energy_from_the_grain_eV": -0.456, "k_mesh": [4, 4, 2], "energy_eV": -692146.2133218135, "stress_GPa": [[2.4908, -0.1442, 0.0783], [-0.1442, 2.4396, 0.5404], [0.0783, 0.5404, 0.1712]], "total_site_moment_bohr_magnetons": 0.0, "start_made_by": "relaxation in the learned potential PET-OMat", "start_angstrom": {"symbols": ["Pd", "Pd", "Pd", "Pd", "Pd", "Pd", "Pd", "Pd", "Pd", "Pd", "Pd", "Pd", "Pd", "Pd", "Pd", "Pd", "Pd", "Pd", "Pd", "Pd", "Pd", "Pd", "Pd", "Pd", "Pd", "Pd", "Pd", "Pd", "Pd", "Pd", "Pd", "Pd", "Pd", "Pd", "Pd", "Pd", "Pd", "Pd", "Pd", "Pd", "Pd", "Pd", "Pd", "Pd", "Pd", "Pd", "Pd", "Pd", "Pd", "Pd", "Pd", "O", "Pd", "Pd", "Pd", "Pd", "Pd", "Pd", "Pd", "Pd", "Pd", "Pd", "Pd", "Pd", "Pd", "Pd", "Pd", "Pd", "Pd", "Pd", "Pd", "Pd", "Pd", "Pd", "Pd", "Pd", "Pd", "Pd", "Pd", "Pd", "Pd", "Pd", "Pd", "Pd", "Pd", "Pd", "Pd", "Pd", "Pd", "Pd", "Pd", "Pd", "Pd", "Pd", "Pd", "Pd", "Pd", "Pd", "Pd", "Pd"], "cell": [[8.290332, -2.763444, 0.0], [2.763444, 8.290332, 0.0], [0.0, 0.0, 20.149965]], "positions": [[8.265479, 3.384272, 16.117397], [2.776259, 3.344395, 16.344119], [2.780544, 6.025376, 16.304221], [-0.291288, 0.515775, 16.284496], [8.347493, 0.532711, 16.255641], [9.617097, 4.654415, 18.213596], [4.168277, 4.670641, 18.231832], [6.908229, 1.912273, 18.178258], [1.360983, 1.88978, 18.196264], [1.347623, 4.687967, 18.215714], [-0.009767, 0.516749, 0.014052], [8.296429, 0.553588, 0.026603], [8.273339, 3.296932, 0.011967], [2.757069, 3.276382, -0.000867], [2.765401, 6.066312, 0.001969], [1.386226, 1.900533, 1.977286], [1.347409, 4.696332, 1.969789], [9.655545, 4.659653, 1.96636], [4.146456, 4.694125, 1.916331], [6.915918, 1.953787, 1.994397], [2.765604, 3.376742, 3.852028], [2.794138, 6.056342, 3.874986], [5.436049, 3.276169, 3.909924], [8.312155, 0.508389, 3.919394], [8.27349, 3.387149, 4.106136], [8.662202, 1.764287, 13.977638], [2.433653, 2.790524, 13.921294], [10.194588, 4.013375, 14.022418], [7.013234, -0.408326, 14.027309], [0.912135, 0.610438, 13.980773], [2.259721, 4.771122, 12.052486], [4.446366, 3.109474, 12.053283], [6.640902, 1.424718, 12.060922], [8.851346, -0.214267, 12.014889], [8.317884, 3.676844, 12.049368], [6.91313, -0.51097, 10.116397], [0.840401, 0.582404, 10.102256], [8.588867, 1.703929, 10.100237], [2.514717, 2.812587, 10.092001], [10.24962, 3.922642, 10.109301], [8.826993, -0.237049, 8.158059], [2.794905, 0.839606, 8.193992], [2.25777, 4.742596, 8.131177], [4.449652, 3.092955, 8.145462], [6.639078, 1.383571, 8.127532], [2.449267, 2.751251, 6.266461], [10.193385, 3.96055, 6.179607], [6.917098, -0.597553, 6.01106], [0.914083, 0.568395, 6.248838], [8.609917, 1.682399, 6.212327], [2.689939, 0.588367, 16.103887], [8.971228, 6.781457, 15.472423], [5.543917, 0.29586, 16.327504], [5.429489, 3.143849, 16.256957], [5.599582, 5.934457, 16.22705], [4.127964, 1.819919, 18.189796], [6.895509, -0.852245, 18.308997], [4.126227, 7.474552, 18.120578], [6.928798, 4.643188, 18.154902], [4.096823, -0.926589, 18.176289], [5.520659, 3.27427, 0.000732], [5.519248, 6.060402, -0.00721], [2.736809, 0.513403, -0.002095], [8.254222, 6.037419, 0.023561], [5.501588, 0.527963, 0.014082], [6.904931, 4.663262, 1.98411], [4.094089, -0.834823, 1.97239], [4.126228, 1.894359, 1.960214], [6.906175, -0.826769, 1.922102], [4.15077, 7.474754, 1.992149], [8.291591, 6.144415, 3.847058], [5.555765, 0.532952, 3.874726], [-0.087556, 0.514524, 3.910293], [5.544375, 6.031958, 3.923253], [2.744865, 0.624392, 4.103913], [3.035659, -1.037078, 13.996149], [7.87055, 5.52019, 14.35865], [4.631349, 1.259813, 14.078703], [4.143876, 4.934612, 14.172562], [6.445934, 3.344875, 13.944916], [5.011591, -0.791916, 12.133116], [7.183508, -2.417387, 12.092973], [3.875461, 6.935853, 12.08345], [6.104795, 5.316577, 12.112972], [2.800571, 0.860148, 12.014269], [4.170622, 5.031363, 10.10872], [6.37042, 3.369767, 10.110821], [3.073329, -1.082673, 10.119939], [8.029003, 5.58079, 10.11102], [4.732034, 1.142532, 10.104607], [6.066426, 5.295521, 8.147715], [8.316545, 3.612735, 8.189313], [5.021601, -0.790868, 8.128301], [7.205407, -2.435702, 8.145374], [3.876803, 6.911842, 8.125138], [7.976132, 5.514623, 6.256962], [4.665818, 1.196994, 6.181028], [4.152501, 4.928038, 6.014561], [6.442003, 3.327711, 6.244959], [3.082029, -1.076405, 6.208349]]}, "relaxed_by_dft_angstrom": {"symbols": ["Pd", "Pd", "Pd", "Pd", "Pd", "Pd", "Pd", "Pd", "Pd", "Pd", "Pd", "Pd", "Pd", "Pd", "Pd", "Pd", "Pd", "Pd", "Pd", "Pd", "Pd", "Pd", "Pd", "Pd", "Pd", "Pd", "Pd", "Pd", "Pd", "Pd", "Pd", "Pd", "Pd", "Pd", "Pd", "Pd", "Pd", "Pd", "Pd", "Pd", "Pd", "Pd", "Pd", "Pd", "Pd", "Pd", "Pd", "Pd", "Pd", "Pd", "Pd", "O", "Pd", "Pd", "Pd", "Pd", "Pd", "Pd", "Pd", "Pd", "Pd", "Pd", "Pd", "Pd", "Pd", "Pd", "Pd", "Pd", "Pd", "Pd", "Pd", "Pd", "Pd", "Pd", "Pd", "Pd", "Pd", "Pd", "Pd", "Pd", "Pd", "Pd", "Pd", "Pd", "Pd", "Pd", "Pd", "Pd", "Pd", "Pd", "Pd", "Pd", "Pd", "Pd", "Pd", "Pd", "Pd", "Pd", "Pd", "Pd"], "cell": [[8.290332, -2.763444, 0.0], [2.763444, 8.290332, 0.0], [0.0, 0.0, 20.149965]], "positions": [[8.260873, 3.378321, 16.119479], [2.761897, 3.35008, 16.34794], [2.783567, 6.024629, 16.298326], [-0.276701, 0.5253, 16.295945], [8.343927, 0.524931, 16.256361], [9.62006, 4.653007, 18.205959], [4.172254, 4.667848, 18.229659], [6.904165, 1.918164, 18.178391], [1.366993, 1.901845, 18.202078], [1.343249, 4.69624, 18.219057], [-0.010772, 0.519537, 0.007842], [8.292434, 0.56202, 0.028194], [8.27021, 3.309114, 0.011972], [2.761682, 3.284508, 0.002763], [2.765375, 6.061964, 0.003783], [1.387369, 1.908148, 1.976891], [1.339901, 4.706167, 1.972434], [9.657707, 4.665767, 1.96722], [4.152742, 4.693924, 1.917918], [6.911064, 1.957743, 1.996126], [2.752902, 3.388661, 3.849106], [2.810212, 6.066527, 3.875325], [5.423269, 3.284974, 3.911121], [8.312812, 0.507619, 3.917889], [8.280766, 3.391066, 4.111212], [8.679506, 1.772665, 13.980997], [2.431421, 2.757616, 13.920922], [10.178847, 4.024399, 14.016412], [7.014247, -0.406821, 14.022], [0.88695, 0.594619, 13.97324], [2.257698, 4.75988, 12.057284], [4.456685, 3.107177, 12.060262], [6.649306, 1.42338, 12.063093], [8.851044, -0.210727, 12.010293], [8.320114, 3.677091, 12.044534], [6.91082, -0.517265, 10.115927], [0.845638, 0.580355, 10.099487], [8.580613, 1.701431, 10.097118], [2.520422, 2.813894, 10.092465], [10.250671, 3.914854, 10.106763], [8.827647, -0.239649, 8.155578], [2.794806, 0.841974, 8.193601], [2.253533, 4.734865, 8.130006], [4.456191, 3.090864, 8.14587], [6.63939, 1.374224, 8.126286], [2.449459, 2.729125, 6.263589], [10.191915, 3.960119, 6.184729], [6.914598, -0.604033, 6.009718], [0.912739, 0.546765, 6.248919], [8.625653, 1.687574, 6.213154], [2.696122, 0.590812, 16.095975], [8.972976, 6.783197, 15.49702], [5.55636, 0.309187, 16.334301], [5.412155, 3.147792, 16.24957], [5.609538, 5.925921, 16.223166], [4.125371, 1.821273, 18.194502], [6.896671, -0.849478, 18.300723], [4.121232, 7.47301, 18.114157], [6.930639, 4.646348, 18.15253], [4.083251, -0.921204, 18.165114], [5.526784, 3.274119, 0.002532], [5.519073, 6.064625, -0.010838], [2.726425, 0.51681, -0.002202], [8.256519, 6.045138, 0.015488], [5.496473, 0.517889, 0.010313], [6.911636, 4.669879, 1.986949], [4.08613, -0.832561, 1.971554], [4.127567, 1.892487, 1.96025], [6.905857, -0.824359, 1.920272], [4.145189, 7.477751, 1.991876], [8.280457, 6.158491, 3.847514], [5.568781, 0.539498, 3.875287], [-0.101528, 0.527616, 3.909774], [5.548599, 6.028976, 3.922276], [2.749309, 0.62384, 4.1035], [3.03807, -1.029283, 13.994763], [7.875611, 5.522491, 14.373945], [4.644899, 1.256728, 14.071634], [4.137517, 4.929322, 14.179401], [6.454151, 3.348439, 13.94215], [5.007161, -0.791259, 12.139529], [7.188377, -2.417586, 12.084239], [3.869547, 6.925204, 12.085076], [6.101747, 5.321051, 12.114914], [2.794959, 0.859209, 12.016104], [4.169552, 5.02303, 10.111086], [6.37663, 3.370972, 10.110989], [3.064394, -1.082068, 10.121838], [8.031367, 5.586962, 10.115364], [4.732735, 1.137049, 10.106972], [6.06708, 5.296102, 8.148798], [8.314321, 3.614002, 8.191351], [5.017673, -0.796398, 8.126792], [7.210595, -2.438864, 8.144897], [3.879376, 6.901792, 8.123677], [7.977038, 5.49081, 6.257702], [4.663941, 1.200246, 6.183729], [4.148393, 4.922972, 6.011441], [6.438233, 3.310994, 6.246972], [3.101448, -1.071916, 6.209]]}}], "run_times": ["r²SCAN equation of state in the DFT code (1 atoms): 6 s on 16 vCPUs (AMD EPYC).", "vibrations with the learned potential PET-OMat (108 atoms): 68 s on 16 vCPUs (Intel Xeon).", "search for sites, and vibrations, with the learned potential PET-OMat, 4 runs (88 to 108 atoms): 271 to 372 s each on 16 vCPUs (AMD EPYC, Intel Xeon).", "r²SCAN relaxation, 17 runs (88 to 109 atoms): 31 to 681 s each on 16 vCPUs (AMD EPYC, Intel Xeon).", "r²SCAN relaxation (108 atoms): 679 s on 60 vCPUs (AMD EPYC).", "search for the boundary's structure with the learned potential PET-OMat, 3 runs (88 to 100 atoms): 54 to 67 s each on 16 vCPUs (AMD EPYC, Intel Xeon)."]}